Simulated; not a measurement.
{"material": "B in Au at 500 K", "family": "solutes at the grain boundaries of liners, plugs and other chip metals", "design": {"metal": "Au", "solute": "B", "kelvin": 500}, "subject": "A solute's segregation to high-angle grain boundaries of a metal", "method": "The DFT code: r²SCAN with PAW at 420 eV and Gaussian smearing of 0.2 eV, extrapolated to none, with spin where the host is Co, and a starting spin on solutes that may keep one. One solute lies in a crystal of 96 to 128 atoms, or at one of three high-angle boundaries in a periodic bicrystal of 80 to 112. The learned potential PET-OMat (or PET-MAD, for Ti, and for O and F in Co, Mo and W) picks up to four sites at each, and DFT relaxes them. The boundaries' widths, the harmonic vibrations and the thermal expansion come from such a potential. White and Coghlan's isotherm combines the sites. Each energy is corrected, from DFT's stress, for the strain that the cell would release if the grain could swell or the boundary widen. The boundary's stiffness is the potential's.", "check_against_measurements": {"summary": "No usable free energy of one solute was found measured in any of these metals, so the checks are on others. On fourteen pairs in Cu, Ni, Al, Pt and Nb, the change between two solutes was 0.28 eV off, against 0.46 for predicting no change, and on ten in Fe it was 0.55 against 0.35, mostly since P and S were 1.1 and 0.7 eV too strong, with nearly every large change in the right direction. The measured values were about 0.6 of ours, so the error grows with the strength. Four pairs in hcp metals were checked, which is too few for a verdict. Ca and Y in Mg (−0.37 and −0.25 eV) were near the −0.32 and −0.27 that we derived from single boundaries' profiles (Mouhib 2024, whose own value from the peak is about −0.16, and Robson 2016). Co and Cr in Zr were too strong by 1.2 and 0.5 eV, against tracer diffusion's −0.07 and 0 (Corvalán Moya 2007), and the cause is unchecked. In an as-grown Ru film, which needn't be at equilibrium, one impurity that segregates in our calculation wasn't enriched at the boundaries (Wang and co-workers). Nothing checks the deepest site or the added volume, and the clean boundaries' energies, which the reports print, failed a check against hot metals, by threefold in W and Mo.", "properties": {"free energy of segregation to the boundaries": {"bar": "unchecked", "least_change_taken_as_resolved": "0.7 eV"}}, "failed": {"a clean boundary's energy": "an error in a change of 0.60 in the logarithm, against a bar of 0.30 and 0.50 for predicting no change"}}, "limits": "Three ordered boundaries stand for a polycrystal's. The sites fill independently, so solutes neither attract nor repel one another, beyond their own images 5 to 10 Å away. Whether the solute would dissolve or precipitate isn't tested. A site is set aside if the boundary rebuilds around it and stays so without the solute. In the small cell one grain can slide about 1 Å towards a solute. Such sites are kept, and their number is rough. A solute with no preference comes out near −0.05 eV, since the sites that are counted can make several monolayers. The boundaries in Ti, hcp Co and Au include twins or other boundaries of low energy, since some that are more general rebuild in the potential. r²SCAN in the DFT code gives hcp Co a fault of −75 mJ/m², against a measured 27 (Korner 1983), and magnetises Pd, which is held nonmagnetic here. The causes are unchecked. A solute with spin starts from one state in each cell, and no lower one is sought. In test cells of non-magnetic metals, of which only Cu's had a grain boundary, other starts lowered none by more than 0.13 eV, except Co in Au (0.7 eV). At the twist boundaries of Ti and hcp Co, the k-mesh lacks some of the cell's symmetry along its long axis, which the DFT code may warn of. The effect wasn't measured.", "values": [{"property": "volume that one dissolved atom adds", "value": 11.519, "unit": "Å³"}, {"property": "free energy of segregation to the boundaries", "value": -0.182, "unit": "eV"}, {"property": "segregation energy at the deepest site that was calculated", "value": -0.482, "unit": "eV"}], "free_energy_of_segregation_eV_by_kelvin": {"400": -0.231, "500": -0.182, "600": -0.135, "700": -0.091, "800": -0.05, "900": -0.011}, "report": "Au is fcc here, with a = 4.124 Å and a bulk modulus of 153 GPa.\nIn the grain, B (interstitial, 6 neighbours at 2.17 Å and the next at 3.60) changes the volume by +11.52 Å³, or +66% of one Au atom's. The learned potential PET-OMat relaxed that cell, and r²SCAN relaxed it further.\nAnother site there (in place of one Au, 6 neighbours at 2.16–2.18 Å and the next at 3.57) is 0.39 eV higher.\nAnother site there (interstitial, 4 neighbours at 2.05 Å and the next at 3.43) is 0.46 eV higher.\nThe energy to move one B from the grain to each site, without vibrations, so that a negative one attracts it. The learned potential PET-OMat picked and first relaxed these sites, and r²SCAN in the DFT code relaxed them further wherever its forces asked for that. A site's number names a place in that clean boundary, and is the same for every solute in this metal. Its count can take in other sites that are nearly alike.\n  Σ9(221) tilt, clean 0.28 J/m² at 0 K:\n    -0.22 eV, counted as 7.8 sites/nm² (interstitial, with like sites only 2.91 Å apart, 6 neighbours at 2.16–2.62 Å and the next at 3.34)\n    -0.20 eV, counted as 3.9 sites/nm² (interstitial, with like sites only 2.91 Å apart, 6 neighbours at 2.21–2.25 Å and the next at 3.28)\n    -0.11 eV, counted as 7.8 sites/nm² (interstitial, with like sites only 2.91 Å apart, 6 neighbours at 2.16–2.21 Å and the next at 3.36)\n    +0.07 eV, counted as 7.8 sites/nm² (in place of one Au, 1.1 Å from site 1, with like sites only 2.92 Å apart, 5 neighbours at 2.16–2.20 Å and the next at 3.21)\n  Σ11(113) tilt, clean 0.12 J/m² at 0 K:\n    -0.28 eV, counted as 7.1 sites/nm² (interstitial, with like sites only 2.92 Å apart, 6 neighbours at 2.25 Å and the next at 2.89)\n    -0.21 eV, counted as 7.1 sites/nm² (interstitial, with like sites only 2.92 Å apart, 5 neighbours at 2.12–2.14 Å and the next at 3.41)\n    -0.10 eV, counted as 14.2 sites/nm² (interstitial, with like sites only 2.92 Å apart, 6 neighbours at 2.15–2.25 Å and the next at 3.59)\n    +0.14 eV, counted as 7.1 sites/nm² (in place of one Au, 2.1 Å from site 3, with like sites only 2.92 Å apart, 6 neighbours at 2.24–2.27 Å and the next at 2.87)\n  Σ5(100) twist, clean 0.32 J/m² at 0 K:\n    -0.48 eV, counted as 9.4 sites/nm² (interstitial, with like sites only 3.18 Å apart, 6 neighbours at 2.20–2.30 Å and the next at 3.06)\n    -0.40 eV, counted as 18.8 sites/nm² (interstitial, with like sites only 3.03 Å apart, 6 neighbours at 2.19–2.39 Å and the next at 3.10)\n    -0.12 eV, counted as 4.7 sites/nm² (interstitial, 6 neighbours at 2.16–2.41 Å and the next at 3.45)\n    -0.05 eV, counted as 4.7 sites/nm² (in place of one Au, 1.4 Å from site 4, with like sites only 2.85 Å apart, 5 neighbours at 2.11–2.21 Å and the next at 3.42)\n    Sites set aside, since the metal stayed rebuilt in the potential once the solute was gone: 2.\nTo the three boundaries together, at 500 K and a quarter of a monolayer, the free energy of segregation is -0.18 eV. It would be -0.41 without the vibrations and thermal expansion, which are the learned potential's, on the structures that it relaxed.\nThe isotherm gives every solute a lone atom's energy, even on neighbouring sites. If only every second one could fill where like sites are marked as close, and no site but those listed, the free energy would be -0.15 eV.", "cells": [{"cell": "clean grain", "k_mesh": [3, 3, 3], "energy_eV": -1421658.6467192245, "stress_GPa": [[0.0945, -0.0, -0.0], [-0.0, 0.0945, 0.0], [-0.0, 0.0, 0.0945]], "total_site_moment_bohr_magnetons": 0.0, "start_made_by": "the ideal lattice", "start_angstrom": {"symbols": ["Au", "Au", "Au", "Au", "Au", "Au", "Au", "Au", "Au", "Au", "Au", "Au", "Au", "Au", "Au", "Au", "Au", "Au", "Au", "Au", "Au", "Au", "Au", "Au", "Au", "Au", "Au", "Au", "Au", "Au", "Au", "Au", "Au", "Au", "Au", "Au", "Au", "Au", "Au", "Au", "Au", "Au", "Au", "Au", "Au", "Au", "Au", "Au", "Au", "Au", "Au", "Au", "Au", "Au", "Au", "Au", "Au", "Au", "Au", "Au", "Au", "Au", "Au", "Au", "Au", "Au", "Au", "Au", "Au", "Au", "Au", "Au", "Au", "Au", "Au", "Au", "Au", "Au", "Au", "Au", "Au", "Au", "Au", "Au", "Au", "Au", "Au", "Au", "Au", "Au", "Au", "Au", "Au", "Au", "Au", "Au", "Au", "Au", "Au", "Au", "Au", "Au", "Au", "Au", "Au", "Au", "Au", "Au"], "cell": [[12.3729, 0.0, 0.0], [0.0, 12.3729, 0.0], [0.0, 0.0, 12.3729]], "positions": [[0.0, 0.0, 0.0], [0.0, 2.06215, 2.06215], [2.06215, 0.0, 2.06215], [2.06215, 2.06215, 0.0], [0.0, 0.0, 4.1243], [0.0, 2.06215, 6.18645], [2.06215, 0.0, 6.18645], [2.06215, 2.06215, 4.1243], [0.0, 0.0, 8.2486], [0.0, 2.06215, 10.31075], [2.06215, 0.0, 10.31075], [2.06215, 2.06215, 8.2486], [0.0, 4.1243, 0.0], [0.0, 6.18645, 2.06215], [2.06215, 4.1243, 2.06215], [2.06215, 6.18645, 0.0], [0.0, 4.1243, 4.1243], [0.0, 6.18645, 6.18645], [2.06215, 4.1243, 6.18645], [2.06215, 6.18645, 4.1243], [0.0, 4.1243, 8.2486], [0.0, 6.18645, 10.31075], [2.06215, 4.1243, 10.31075], [2.06215, 6.18645, 8.2486], [0.0, 8.2486, 0.0], [0.0, 10.31075, 2.06215], [2.06215, 8.2486, 2.06215], [2.06215, 10.31075, 0.0], [0.0, 8.2486, 4.1243], [0.0, 10.31075, 6.18645], [2.06215, 8.2486, 6.18645], [2.06215, 10.31075, 4.1243], [0.0, 8.2486, 8.2486], [0.0, 10.31075, 10.31075], [2.06215, 8.2486, 10.31075], [2.06215, 10.31075, 8.2486], [4.1243, 0.0, 0.0], [4.1243, 2.06215, 2.06215], [6.18645, 0.0, 2.06215], [6.18645, 2.06215, 0.0], [4.1243, 0.0, 4.1243], [4.1243, 2.06215, 6.18645], [6.18645, 0.0, 6.18645], [6.18645, 2.06215, 4.1243], [4.1243, 0.0, 8.2486], [4.1243, 2.06215, 10.31075], [6.18645, 0.0, 10.31075], [6.18645, 2.06215, 8.2486], [4.1243, 4.1243, 0.0], [4.1243, 6.18645, 2.06215], [6.18645, 4.1243, 2.06215], [6.18645, 6.18645, 0.0], [4.1243, 4.1243, 4.1243], [4.1243, 6.18645, 6.18645], [6.18645, 4.1243, 6.18645], [6.18645, 6.18645, 4.1243], [4.1243, 4.1243, 8.2486], [4.1243, 6.18645, 10.31075], [6.18645, 4.1243, 10.31075], [6.18645, 6.18645, 8.2486], [4.1243, 8.2486, 0.0], [4.1243, 10.31075, 2.06215], [6.18645, 8.2486, 2.06215], [6.18645, 10.31075, 0.0], [4.1243, 8.2486, 4.1243], [4.1243, 10.31075, 6.18645], [6.18645, 8.2486, 6.18645], [6.18645, 10.31075, 4.1243], [4.1243, 8.2486, 8.2486], [4.1243, 10.31075, 10.31075], [6.18645, 8.2486, 10.31075], [6.18645, 10.31075, 8.2486], [8.2486, 0.0, 0.0], [8.2486, 2.06215, 2.06215], [10.31075, 0.0, 2.06215], [10.31075, 2.06215, 0.0], [8.2486, 0.0, 4.1243], [8.2486, 2.06215, 6.18645], [10.31075, 0.0, 6.18645], [10.31075, 2.06215, 4.1243], [8.2486, 0.0, 8.2486], [8.2486, 2.06215, 10.31075], [10.31075, 0.0, 10.31075], [10.31075, 2.06215, 8.2486], [8.2486, 4.1243, 0.0], [8.2486, 6.18645, 2.06215], [10.31075, 4.1243, 2.06215], [10.31075, 6.18645, 0.0], [8.2486, 4.1243, 4.1243], [8.2486, 6.18645, 6.18645], [10.31075, 4.1243, 6.18645], [10.31075, 6.18645, 4.1243], [8.2486, 4.1243, 8.2486], [8.2486, 6.18645, 10.31075], [10.31075, 4.1243, 10.31075], [10.31075, 6.18645, 8.2486], [8.2486, 8.2486, 0.0], [8.2486, 10.31075, 2.06215], [10.31075, 8.2486, 2.06215], [10.31075, 10.31075, 0.0], [8.2486, 8.2486, 4.1243], [8.2486, 10.31075, 6.18645], [10.31075, 8.2486, 6.18645], [10.31075, 10.31075, 4.1243], [8.2486, 8.2486, 8.2486], [8.2486, 10.31075, 10.31075], [10.31075, 8.2486, 10.31075], [10.31075, 10.31075, 8.2486]]}, "relaxed_by_dft_angstrom": {"symbols": ["Au", "Au", "Au", "Au", "Au", "Au", "Au", "Au", "Au", "Au", "Au", "Au", "Au", "Au", "Au", "Au", "Au", "Au", "Au", "Au", "Au", "Au", "Au", "Au", "Au", "Au", "Au", "Au", "Au", "Au", "Au", "Au", "Au", "Au", "Au", "Au", "Au", "Au", "Au", "Au", "Au", "Au", "Au", "Au", "Au", "Au", "Au", "Au", "Au", "Au", "Au", "Au", "Au", "Au", "Au", "Au", "Au", "Au", "Au", "Au", "Au", "Au", "Au", "Au", "Au", "Au", "Au", "Au", "Au", "Au", "Au", "Au", "Au", "Au", "Au", "Au", "Au", "Au", "Au", "Au", "Au", "Au", "Au", "Au", "Au", "Au", "Au", "Au", "Au", "Au", "Au", "Au", "Au", "Au", "Au", "Au", "Au", "Au", "Au", "Au", "Au", "Au", "Au", "Au", "Au", "Au", "Au", "Au"], "cell": [[12.3729, 0.0, 0.0], [0.0, 12.3729, 0.0], [0.0, 0.0, 12.3729]], "positions": [[0.0, 0.0, 0.0], [0.0, 2.06215, 2.06215], [2.06215, 0.0, 2.06215], [2.06215, 2.06215, 0.0], [0.0, 0.0, 4.1243], [0.0, 2.06215, 6.18645], [2.06215, 0.0, 6.18645], [2.06215, 2.06215, 4.1243], [0.0, 0.0, 8.2486], [0.0, 2.06215, 10.31075], [2.06215, 0.0, 10.31075], [2.06215, 2.06215, 8.2486], [0.0, 4.1243, 0.0], [0.0, 6.18645, 2.06215], [2.06215, 4.1243, 2.06215], [2.06215, 6.18645, 0.0], [0.0, 4.1243, 4.1243], [0.0, 6.18645, 6.18645], [2.06215, 4.1243, 6.18645], [2.06215, 6.18645, 4.1243], [0.0, 4.1243, 8.2486], [0.0, 6.18645, 10.31075], [2.06215, 4.1243, 10.31075], [2.06215, 6.18645, 8.2486], [0.0, 8.2486, 0.0], [0.0, 10.31075, 2.06215], [2.06215, 8.2486, 2.06215], [2.06215, 10.31075, 0.0], [0.0, 8.2486, 4.1243], [0.0, 10.31075, 6.18645], [2.06215, 8.2486, 6.18645], [2.06215, 10.31075, 4.1243], [0.0, 8.2486, 8.2486], [0.0, 10.31075, 10.31075], [2.06215, 8.2486, 10.31075], [2.06215, 10.31075, 8.2486], [4.1243, 0.0, 0.0], [4.1243, 2.06215, 2.06215], [6.18645, 0.0, 2.06215], [6.18645, 2.06215, 0.0], [4.1243, 0.0, 4.1243], [4.1243, 2.06215, 6.18645], [6.18645, 0.0, 6.18645], [6.18645, 2.06215, 4.1243], [4.1243, 0.0, 8.2486], [4.1243, 2.06215, 10.31075], [6.18645, 0.0, 10.31075], [6.18645, 2.06215, 8.2486], [4.1243, 4.1243, 0.0], [4.1243, 6.18645, 2.06215], [6.18645, 4.1243, 2.06215], [6.18645, 6.18645, 0.0], [4.1243, 4.1243, 4.1243], [4.1243, 6.18645, 6.18645], [6.18645, 4.1243, 6.18645], [6.18645, 6.18645, 4.1243], [4.1243, 4.1243, 8.2486], [4.1243, 6.18645, 10.31075], [6.18645, 4.1243, 10.31075], [6.18645, 6.18645, 8.2486], [4.1243, 8.2486, 0.0], [4.1243, 10.31075, 2.06215], [6.18645, 8.2486, 2.06215], [6.18645, 10.31075, 0.0], [4.1243, 8.2486, 4.1243], [4.1243, 10.31075, 6.18645], [6.18645, 8.2486, 6.18645], [6.18645, 10.31075, 4.1243], [4.1243, 8.2486, 8.2486], [4.1243, 10.31075, 10.31075], [6.18645, 8.2486, 10.31075], [6.18645, 10.31075, 8.2486], [8.2486, 0.0, 0.0], [8.2486, 2.06215, 2.06215], [10.31075, 0.0, 2.06215], [10.31075, 2.06215, 0.0], [8.2486, 0.0, 4.1243], [8.2486, 2.06215, 6.18645], [10.31075, 0.0, 6.18645], [10.31075, 2.06215, 4.1243], [8.2486, 0.0, 8.2486], [8.2486, 2.06215, 10.31075], [10.31075, 0.0, 10.31075], [10.31075, 2.06215, 8.2486], [8.2486, 4.1243, 0.0], [8.2486, 6.18645, 2.06215], [10.31075, 4.1243, 2.06215], [10.31075, 6.18645, 0.0], [8.2486, 4.1243, 4.1243], [8.2486, 6.18645, 6.18645], [10.31075, 4.1243, 6.18645], [10.31075, 6.18645, 4.1243], [8.2486, 4.1243, 8.2486], [8.2486, 6.18645, 10.31075], [10.31075, 4.1243, 10.31075], [10.31075, 6.18645, 8.2486], [8.2486, 8.2486, 0.0], [8.2486, 10.31075, 2.06215], [10.31075, 8.2486, 2.06215], [10.31075, 10.31075, 0.0], [8.2486, 8.2486, 4.1243], [8.2486, 10.31075, 6.18645], [10.31075, 8.2486, 6.18645], [10.31075, 10.31075, 4.1243], [8.2486, 8.2486, 8.2486], [8.2486, 10.31075, 10.31075], [10.31075, 8.2486, 10.31075], [10.31075, 10.31075, 8.2486]]}}, {"cell": "grain with one B", "site": "interstitial, 6 neighbours at 2.17 Å and the next at 3.60", "energy_from_the_grain_eV": 0.0, "k_mesh": [3, 3, 3], "energy_eV": -1421813.5218630657, "stress_GPa": [[-0.8347, -0.0, -0.0], [-0.0, -0.8347, -0.0], [-0.0, -0.0, -0.8347]], "total_site_moment_bohr_magnetons": 0.0, "start_made_by": "relaxation in the learned potential PET-OMat", "start_angstrom": {"symbols": ["Au", "Au", "Au", "Au", "Au", "Au", "Au", "Au", "Au", "Au", "Au", "Au", "Au", "Au", "Au", "Au", "Au", "Au", "Au", "Au", "Au", "Au", "Au", "Au", "Au", "Au", "Au", "Au", "Au", "Au", "Au", "Au", "Au", "Au", "Au", "Au", "Au", "Au", "Au", "Au", "Au", "Au", "Au", "Au", "Au", "Au", "Au", "Au", "Au", "Au", "Au", "Au", "Au", "Au", "Au", "Au", "Au", "Au", "Au", "Au", "Au", "Au", "Au", "Au", "Au", "Au", "Au", "Au", "Au", "Au", "Au", "Au", "Au", "Au", "Au", "Au", "Au", "Au", "Au", "Au", "Au", "Au", "Au", "Au", "Au", "Au", "Au", "Au", "Au", "Au", "Au", "Au", "Au", "Au", "Au", "Au", "Au", "Au", "Au", "Au", "Au", "Au", "Au", "Au", "Au", "Au", "Au", "Au", "B"], "cell": [[12.3729, 0.0, 0.0], [0.0, 12.3729, 0.0], [0.0, 0.0, 12.3729]], "positions": [[-0.100066, 0.002831, 0.005463], [-0.019798, 2.086138, 2.08877], [2.063509, 0.002831, 2.169038], [2.063509, 2.166406, 0.005463], [-0.013704, 0.002831, 4.155054], [-0.008191, 2.074531, 6.191913], [2.063509, 0.002831, 6.191913], [2.063509, 2.080044, 4.155054], [-0.013704, 0.002831, 8.228772], [-0.019798, 2.086138, 10.295056], [2.063509, 0.002831, 10.214788], [2.063509, 2.080044, 8.228772], [-0.013704, 4.152422, 0.005463], [-0.008191, 6.189281, 2.077163], [2.063509, 4.152422, 2.082676], [2.063509, 6.189281, 0.005463], [-0.002346, 4.133715, 4.136347], [-0.005061, 6.189281, 6.191913], [2.063509, 4.136095, 6.191913], [2.063509, 6.189281, 4.138727], [-0.002346, 4.133715, 8.247479], [-0.008191, 6.189281, 10.306663], [2.063509, 4.152422, 10.30115], [2.063509, 6.189281, 8.245099], [-0.013704, 8.22614, 0.005463], [-0.019798, 10.292424, 2.08877], [2.063509, 8.22614, 2.082676], [2.063509, 10.212156, 0.005463], [-0.002346, 8.244847, 4.136347], [-0.008191, 10.304031, 6.191913], [2.063509, 8.242467, 6.191913], [2.063509, 10.298518, 4.155054], [-0.002346, 8.244847, 8.247479], [-0.019798, 10.292424, 10.295056], [2.063509, 8.22614, 10.30115], [2.063509, 10.298518, 8.228772], [4.227084, 0.002831, 0.005463], [4.146816, 2.086138, 2.08877], [6.2131, 0.002831, 2.082676], [6.2131, 2.080044, 0.005463], [4.140722, 0.002831, 4.155054], [4.135209, 2.074531, 6.191913], [6.196773, 0.002831, 6.191913], [6.194393, 2.068686, 4.136347], [4.140722, 0.002831, 8.228772], [4.146816, 2.086138, 10.295056], [6.2131, 0.002831, 10.30115], [6.194393, 2.068686, 8.247479], [4.140722, 4.152422, 0.005463], [4.135209, 6.189281, 2.077163], [6.194393, 4.133715, 2.071318], [6.196773, 6.189281, 0.005463], [4.129364, 4.133715, 4.136347], [4.132078, 6.189281, 6.191913], [6.191532, 4.130854, 6.191913], [6.191532, 6.189281, 4.133486], [4.129364, 4.133715, 8.247479], [4.135209, 6.189281, 10.306663], [6.194393, 4.133715, 10.312508], [6.191532, 6.189281, 8.25034], [4.140722, 8.22614, 0.005463], [4.146816, 10.292424, 2.08877], [6.194393, 8.244847, 2.071318], [6.2131, 10.298518, 0.005463], [4.129364, 8.244847, 4.136347], [4.135209, 10.304031, 6.191913], [6.191532, 8.247708, 6.191913], [6.194393, 10.309876, 4.136347], [4.129364, 8.244847, 8.247479], [4.146816, 10.292424, 10.295056], [6.194393, 8.244847, 10.312508], [6.194393, 10.309876, 8.247479], [8.249959, 0.002831, 0.005463], [8.249959, 2.074531, 2.077163], [10.286818, 0.002831, 2.082676], [10.286818, 2.080044, 0.005463], [8.249959, 0.002831, 4.138727], [8.249959, 2.071401, 6.191913], [10.303145, 0.002831, 6.191913], [10.305525, 2.068686, 4.136347], [8.249959, 0.002831, 8.245099], [8.249959, 2.074531, 10.306663], [10.286818, 0.002831, 10.30115], [10.305525, 2.068686, 8.247479], [8.249959, 4.136095, 0.005463], [8.249959, 6.189281, 2.074033], [10.305525, 4.133715, 2.071318], [10.303145, 6.189281, 0.005463], [8.249959, 4.130854, 4.133486], [8.249959, 6.189281, 6.191913], [10.308386, 4.130854, 6.191913], [10.308386, 6.189281, 4.133486], [8.249959, 4.130854, 8.25034], [8.249959, 6.189281, 10.309794], [10.305525, 4.133715, 10.312508], [10.308386, 6.189281, 8.25034], [8.249959, 8.242467, 0.005463], [8.249959, 10.304031, 2.077163], [10.305525, 8.244847, 2.071318], [10.286818, 10.298518, 0.005463], [8.249959, 8.247708, 4.133486], [8.249959, 10.307162, 6.191913], [10.308386, 8.247708, 6.191913], [10.305525, 10.309876, 4.136347], [8.249959, 8.247708, 8.25034], [8.249959, 10.304031, 10.306663], [10.305525, 8.244847, 10.312508], [10.305525, 10.309876, 8.247479], [2.063509, 0.002831, 0.005463]]}, "relaxed_by_dft_angstrom": {"symbols": ["Au", "Au", "Au", "Au", "Au", "Au", "Au", "Au", "Au", "Au", "Au", "Au", "Au", "Au", "Au", "Au", "Au", "Au", "Au", "Au", "Au", "Au", "Au", "Au", "Au", "Au", "Au", "Au", "Au", "Au", "Au", "Au", "Au", "Au", "Au", "Au", "Au", "Au", "Au", "Au", "Au", "Au", "Au", "Au", "Au", "Au", "Au", "Au", "Au", "Au", "Au", "Au", "Au", "Au", "Au", "Au", "Au", "Au", "Au", "Au", "Au", "Au", "Au", "Au", "Au", "Au", "Au", "Au", "Au", "Au", "Au", "Au", "Au", "Au", "Au", "Au", "Au", "Au", "Au", "Au", "Au", "Au", "Au", "Au", "Au", "Au", "Au", "Au", "Au", "Au", "Au", "Au", "Au", "Au", "Au", "Au", "Au", "Au", "Au", "Au", "Au", "Au", "Au", "Au", "Au", "Au", "Au", "Au", "B"], "cell": [[12.3729, 0.0, 0.0], [0.0, 12.3729, 0.0], [0.0, 0.0, 12.3729]], "positions": [[-0.108559, 0.002831, 0.005463], [-0.017606, 2.083946, 2.086578], [2.063509, 0.002831, 2.177531], [2.063509, 2.174899, 0.005463], [-0.018261, 0.002831, 4.156683], [-0.009097, 2.075437, 6.191913], [2.063509, 0.002831, 6.191913], [2.063509, 2.084601, 4.156683], [-0.018261, 0.002831, 8.227143], [-0.017606, 2.083946, 10.297248], [2.063509, 0.002831, 10.206295], [2.063509, 2.084601, 8.227143], [-0.018261, 4.154051, 0.005463], [-0.009097, 6.189281, 2.078069], [2.063509, 4.154051, 2.087233], [2.063509, 6.189281, 0.005463], [-0.004009, 4.134115, 4.136747], [-0.008847, 6.189281, 6.191913], [2.063509, 4.140384, 6.191913], [2.063509, 6.189281, 4.143016], [-0.004009, 4.134115, 8.247079], [-0.009097, 6.189281, 10.305757], [2.063509, 4.154051, 10.296593], [2.063509, 6.189281, 8.24081], [-0.018261, 8.224511, 0.005463], [-0.017606, 10.294616, 2.086578], [2.063509, 8.224511, 2.087233], [2.063509, 10.203663, 0.005463], [-0.004009, 8.244447, 4.136747], [-0.009097, 10.303125, 6.191913], [2.063509, 8.238178, 6.191913], [2.063509, 10.293961, 4.156683], [-0.004009, 8.244447, 8.247079], [-0.017606, 10.294616, 10.297248], [2.063509, 8.224511, 10.296593], [2.063509, 10.293961, 8.227143], [4.235577, 0.002831, 0.005463], [4.144624, 2.083946, 2.086578], [6.214729, 0.002831, 2.087233], [6.214729, 2.084601, 0.005463], [4.145279, 0.002831, 4.156683], [4.136115, 2.075437, 6.191913], [6.201062, 0.002831, 6.191913], [6.194793, 2.070349, 4.136747], [4.145279, 0.002831, 8.227143], [4.144624, 2.083946, 10.297248], [6.214729, 0.002831, 10.296593], [6.194793, 2.070349, 8.247079], [4.145279, 4.154051, 0.005463], [4.136115, 6.189281, 2.078069], [6.194793, 4.134115, 2.072981], [6.201062, 6.189281, 0.005463], [4.131027, 4.134115, 4.136747], [4.135864, 6.189281, 6.191913], [6.191733, 4.131055, 6.191913], [6.191733, 6.189281, 4.133687], [4.131027, 4.134115, 8.247079], [4.136115, 6.189281, 10.305757], [6.194793, 4.134115, 10.310845], [6.191733, 6.189281, 8.250139], [4.145279, 8.224511, 0.005463], [4.144624, 10.294616, 2.086578], [6.194793, 8.244447, 2.072981], [6.214729, 10.293961, 0.005463], [4.131027, 8.244447, 4.136747], [4.136115, 10.303125, 6.191913], [6.191733, 8.247507, 6.191913], [6.194793, 10.308213, 4.136747], [4.131027, 8.244447, 8.247079], [4.144624, 10.294616, 10.297248], [6.194793, 8.244447, 10.310845], [6.194793, 10.308213, 8.247079], [8.249959, 0.002831, 0.005463], [8.249959, 2.075437, 2.078069], [10.285189, 0.002831, 2.087233], [10.285189, 2.084601, 0.005463], [8.249959, 0.002831, 4.143016], [8.249959, 2.075187, 6.191913], [10.298856, 0.002831, 6.191913], [10.305125, 2.070349, 4.136747], [8.249959, 0.002831, 8.24081], [8.249959, 2.075437, 10.305757], [10.285189, 0.002831, 10.296593], [10.305125, 2.070349, 8.247079], [8.249959, 4.140384, 0.005463], [8.249959, 6.189281, 2.077819], [10.305125, 4.134115, 2.072981], [10.298856, 6.189281, 0.005463], [8.249959, 4.131055, 4.133687], [8.249959, 6.189281, 6.191913], [10.308185, 4.131055, 6.191913], [10.308185, 6.189281, 4.133687], [8.249959, 4.131055, 8.250139], [8.249959, 6.189281, 10.306008], [10.305125, 4.134115, 10.310845], [10.308185, 6.189281, 8.250139], [8.249959, 8.238178, 0.005463], [8.249959, 10.303125, 2.078069], [10.305125, 8.244447, 2.072981], [10.285189, 10.293961, 0.005463], [8.249959, 8.247507, 4.133687], [8.249959, 10.303376, 6.191913], [10.308185, 8.247507, 6.191913], [10.305125, 10.308213, 4.136747], [8.249959, 8.247507, 8.250139], [8.249959, 10.303125, 10.305757], [10.305125, 8.244447, 10.310845], [10.305125, 10.308213, 8.247079], [2.063509, 0.002831, 0.005463]]}}, {"cell": "grain with one B", "site": "in place of one Au, 6 neighbours at 2.16–2.18 Å and the next at 3.57", "energy_from_the_grain_eV": 0.386, "k_mesh": [3, 3, 3], "energy_eV": -1408649.6613419263, "stress_GPa": [[-0.2477, 0.0364, -0.0364], [0.0364, -0.2477, 0.0364], [-0.0364, 0.0364, -0.2477]], "total_site_moment_bohr_magnetons": 0.0, "start_made_by": "relaxation in the learned potential PET-OMat", "start_angstrom": {"symbols": ["B", "Au", "Au", "Au", "Au", "Au", "Au", "Au", "Au", "Au", "Au", "Au", "Au", "Au", "Au", "Au", "Au", "Au", "Au", "Au", "Au", "Au", "Au", "Au", "Au", "Au", "Au", "Au", "Au", "Au", "Au", "Au", "Au", "Au", "Au", "Au", "Au", "Au", "Au", "Au", "Au", "Au", "Au", "Au", "Au", "Au", "Au", "Au", "Au", "Au", "Au", "Au", "Au", "Au", "Au", "Au", "Au", "Au", "Au", "Au", "Au", "Au", "Au", "Au", "Au", "Au", "Au", "Au", "Au", "Au", "Au", "Au", "Au", "Au", "Au", "Au", "Au", "Au", "Au", "Au", "Au", "Au", "Au", "Au", "Au", "Au", "Au", "Au", "Au", "Au", "Au", "Au", "Au", "Au", "Au", "Au", "Au", "Au", "Au", "Au", "Au", "Au", "Au", "Au", "Au", "Au", "Au", "Au"], "cell": [[12.3729, 0.0, 0.0], [0.0, 12.3729, 0.0], [0.0, 0.0, 12.3729]], "positions": [[0.032776, -0.029131, -2.024741], [0.031077, 2.043238, 2.100625], [2.104371, -0.056794, 2.079848], [2.09868, 2.044456, 0.041163], [0.029582, -0.025937, 4.131054], [0.017853, 2.060426, 6.176963], [2.093633, -0.021987, 6.191175], [2.094299, 2.052403, 4.151451], [0.009843, -0.006198, 8.179496], [0.009843, 2.139532, 10.325226], [2.182811, -0.062554, 10.381582], [2.096471, 2.061921, 8.257107], [0.025632, 4.127853, 0.036116], [0.03411, 6.181679, 2.090425], [2.088982, 4.109022, 2.08804], [2.093871, 6.181541, 0.036354], [0.025038, 4.117453, 4.139704], [0.025038, 6.179324, 6.201575], [2.085971, 4.109739, 6.20929], [2.092757, 6.167363, 4.151665], [0.017853, 4.142066, 8.258602], [0.029582, 6.187975, 10.344965], [2.093633, 4.127853, 10.341015], [2.094299, 6.167577, 8.266625], [0.060439, 8.239181, 0.046854], [0.060439, 10.272174, 2.079848], [2.089451, 8.270511, 2.048518], [0.066199, 12.310346, 0.125294], [0.03411, 8.228603, 4.13735], [0.025632, 10.282912, 6.191175], [2.088982, 8.230989, 6.210007], [2.093871, 10.282674, 4.137487], [0.031077, 8.218404, 8.27579], [0.066199, 10.193734, 10.381582], [2.104371, 8.239181, 10.375822], [2.09868, 10.277865, 8.274572], [4.137365, -0.056794, 0.046854], [4.146109, 2.032598, 2.088592], [6.194867, -0.030465, 2.090425], [6.208968, 2.052403, 0.036782], [4.147942, -0.030465, 4.13735], [4.146685, 2.040092, 6.207623], [6.197221, -0.021393, 6.201575], [6.2024, 2.046822, 4.144883], [4.158142, -0.027431, 8.27579], [4.158142, 2.043238, 10.34646], [6.188571, -0.025937, 10.344965], [6.196493, 2.052345, 8.266684], [4.145557, 4.109022, 0.031465], [4.140595, 6.184716, 2.083078], [6.20236, 4.110052, 2.089387], [6.209182, 6.167363, 0.03524], [4.146904, 4.110052, 4.144843], [4.146904, 6.174185, 6.208976], [6.200331, 4.112218, 6.206811], [6.202706, 6.17384, 4.145189], [4.146685, 4.111406, 8.278937], [4.147942, 6.181679, 10.349493], [6.197221, 4.117453, 10.340421], [6.2024, 6.174145, 8.272207], [4.106035, 8.270511, 0.031934], [4.106035, 10.287094, 2.048518], [6.191829, 8.23595, 2.083078], [6.195004, 10.282674, 0.036354], [4.140595, 8.23595, 4.134312], [4.145557, 10.287563, 6.210007], [6.20236, 8.229641, 6.208976], [6.209182, 10.283788, 4.151665], [4.146109, 8.230436, 8.28643], [4.137365, 10.272174, 10.375822], [6.194867, 8.228603, 10.349493], [6.208968, 10.282247, 8.266625], [8.248692, -0.021987, 0.036116], [8.265139, 2.040092, 2.089168], [10.333307, -0.027431, 2.100625], [10.314624, 2.061921, 0.038954], [8.259092, -0.021393, 4.139704], [8.255009, 2.04903, 6.197493], [10.316119, -0.014208, 6.176963], [10.3242, 2.052345, 4.138977], [8.23448, -0.014208, 8.258602], [8.23448, 2.060426, 10.333236], [10.237013, -0.006198, 10.325226], [10.297661, 2.078884, 8.240144], [8.266807, 4.109739, 0.028454], [8.266493, 6.174185, 2.089387], [10.336453, 4.111406, 2.089168], [10.324142, 6.167577, 0.036782], [8.264328, 4.112218, 4.142814], [8.264328, 6.176214, 6.206811], [10.327515, 4.121536, 6.197493], [10.329724, 6.174145, 4.144883], [8.255009, 4.121536, 8.269999], [8.259092, 6.179324, 10.340421], [10.316119, 4.142066, 10.333236], [10.3242, 6.180052, 8.266684], [8.267524, 8.230989, 0.031465], [8.267524, 10.287563, 2.08804], [10.343947, 8.230436, 2.088592], [10.332089, 10.277865, 0.041163], [8.266493, 8.229641, 4.144843], [8.266807, 10.290575, 6.20929], [10.336453, 8.22986, 6.207623], [10.324142, 10.282247, 4.151451], [8.265139, 8.22986, 8.278937], [8.248692, 10.282912, 10.341015], [10.333307, 8.218404, 10.34646], [10.314624, 10.280074, 8.257107]]}, "relaxed_by_dft_angstrom": {"symbols": ["B", "Au", "Au", "Au", "Au", "Au", "Au", "Au", "Au", "Au", "Au", "Au", "Au", "Au", "Au", "Au", "Au", "Au", "Au", "Au", "Au", "Au", "Au", "Au", "Au", "Au", "Au", "Au", "Au", "Au", "Au", "Au", "Au", "Au", "Au", "Au", "Au", "Au", "Au", "Au", "Au", "Au", "Au", "Au", "Au", "Au", "Au", "Au", "Au", "Au", "Au", "Au", "Au", "Au", "Au", "Au", "Au", "Au", "Au", "Au", "Au", "Au", "Au", "Au", "Au", "Au", "Au", "Au", "Au", "Au", "Au", "Au", "Au", "Au", "Au", "Au", "Au", "Au", "Au", "Au", "Au", "Au", "Au", "Au", "Au", "Au", "Au", "Au", "Au", "Au", "Au", "Au", "Au", "Au", "Au", "Au", "Au", "Au", "Au", "Au", "Au", "Au", "Au", "Au", "Au", "Au", "Au", "Au"], "cell": [[12.3729, 0.0, 0.0], [0.0, 12.3729, 0.0], [0.0, 0.0, 12.3729]], "positions": [[0.041657, -0.038012, -2.01586], [0.027825, 2.045819, 2.102165], [2.108649, -0.06007, 2.083991], [2.098232, 2.039936, 0.040715], [0.027489, -0.023844, 4.138519], [0.0206, 2.064775, 6.18031], [2.09773, -0.019273, 6.191839], [2.092308, 2.055599, 4.147826], [0.015081, -0.011435, 8.177603], [0.015081, 2.141425, 10.330464], [2.196738, -0.071367, 10.390395], [2.097577, 2.062039, 8.256989], [0.022919, 4.127189, 0.040213], [0.030019, 6.181485, 2.092393], [2.086232, 4.110185, 2.085397], [2.0935, 6.180177, 0.035983], [0.022429, 4.121629, 4.139348], [0.022429, 6.179681, 6.197399], [2.08829, 4.115658, 6.203371], [2.092671, 6.171158, 4.14787], [0.0206, 4.138718, 8.254253], [0.027489, 6.180509, 10.342872], [2.09773, 4.127189, 10.338302], [2.092308, 6.171202, 8.26343], [0.063715, 8.235037, 0.051132], [0.063715, 10.267896, 2.083991], [2.091604, 8.268486, 2.050543], [0.075012, 12.301533, 0.139221], [0.030019, 8.226635, 4.137543], [0.022919, 10.278816, 6.191839], [2.086232, 8.233632, 6.208843], [2.0935, 10.283046, 4.138852], [0.027825, 8.216863, 8.27321], [0.075012, 10.179808, 10.390395], [2.108649, 8.235037, 10.379098], [2.098232, 10.278314, 8.279093], [4.141508, -0.06007, 0.051132], [4.144505, 2.035601, 2.086988], [6.19506, -0.026374, 2.092393], [6.205343, 2.055599, 0.034791], [4.14991, -0.026374, 4.137543], [4.148088, 2.046204, 6.204212], [6.196865, -0.018784, 6.197399], [6.202047, 2.051031, 4.14453], [4.159682, -0.02418, 8.27321], [4.159682, 2.045819, 10.343209], [6.196036, -0.023844, 10.342872], [6.200457, 2.052435, 8.266594], [4.142914, 4.110185, 0.028715], [4.139737, 6.182881, 2.08222], [6.199896, 4.112259, 2.088338], [6.205387, 6.171158, 0.035154], [4.145855, 4.112259, 4.142379], [4.145855, 6.176649, 6.206769], [6.202541, 4.112568, 6.20646], [6.201552, 6.174993, 4.144035], [4.148088, 4.114816, 8.272825], [4.14991, 6.181485, 10.345402], [6.196865, 4.121629, 10.337812], [6.202047, 6.174498, 8.267997], [4.108059, 8.268486, 0.034088], [4.108059, 10.284941, 2.050543], [6.193664, 8.236808, 2.08222], [6.196369, 10.283046, 0.035983], [4.139737, 8.236808, 4.136147], [4.142914, 10.290313, 6.208843], [6.199896, 8.23069, 6.206769], [6.205387, 10.283874, 4.14787], [4.144505, 8.23204, 8.283427], [4.141508, 10.267896, 10.379098], [6.19506, 8.226635, 10.345402], [6.205343, 10.284237, 8.26343], [8.249356, -0.019273, 0.040213], [8.261729, 2.046204, 2.090571], [10.330726, -0.02418, 2.102165], [10.314506, 2.062039, 0.04006], [8.254916, -0.018784, 4.139348], [8.258055, 2.049227, 6.200538], [10.31177, -0.016955, 6.18031], [10.32411, 2.052435, 4.14294], [8.237827, -0.016955, 8.254253], [8.237827, 2.064775, 10.335983], [10.23512, -0.011435, 10.330464], [10.306375, 2.070171, 8.248858], [8.260888, 4.115658, 0.030773], [8.264286, 6.176649, 2.088338], [10.330342, 4.114816, 2.090571], [10.320947, 6.171202, 0.034791], [8.263977, 4.112568, 4.145024], [8.263977, 6.174004, 6.20646], [10.327319, 4.118491, 6.200538], [10.325514, 6.174498, 4.14453], [8.258055, 4.118491, 8.269802], [8.254916, 6.179681, 10.337812], [10.31177, 4.138718, 10.335983], [10.32411, 6.176089, 8.266594], [8.26636, 8.233632, 0.028715], [8.26636, 10.290313, 2.085397], [10.340944, 8.23204, 2.086988], [10.33661, 10.278314, 0.040715], [8.264286, 8.23069, 4.142379], [8.260888, 10.288255, 6.203371], [10.330342, 8.228457, 6.204212], [10.320947, 10.284237, 4.147826], [8.261729, 8.228457, 8.272825], [8.249356, 10.278816, 10.338302], [10.330726, 8.216863, 10.343209], [10.314506, 10.278968, 8.256989]]}}, {"cell": "grain with one B", "site": "interstitial, 4 neighbours at 2.05 Å and the next at 3.43", "energy_from_the_grain_eV": 0.457, "k_mesh": [3, 3, 3], "energy_eV": -1421813.0382995235, "stress_GPa": [[-1.147, -0.0, 0.0], [-0.0, -1.147, -0.0], [0.0, -0.0, -1.147]], "total_site_moment_bohr_magnetons": 0.0, "start_made_by": "relaxation in the learned potential PET-OMat", "start_angstrom": {"symbols": ["Au", "Au", "Au", "Au", "Au", "Au", "Au", "Au", "Au", "Au", "Au", "Au", "Au", "Au", "Au", "Au", "Au", "Au", "Au", "Au", "Au", "Au", "Au", "Au", "Au", "Au", "Au", "Au", "Au", "Au", "Au", "Au", "Au", "Au", "Au", "Au", "Au", "Au", "Au", "Au", "Au", "Au", "Au", "Au", "Au", "Au", "Au", "Au", "Au", "Au", "Au", "Au", "Au", "Au", "Au", "Au", "Au", "Au", "Au", "Au", "Au", "Au", "Au", "Au", "Au", "Au", "Au", "Au", "Au", "Au", "Au", "Au", "Au", "Au", "Au", "Au", "Au", "Au", "Au", "Au", "Au", "Au", "Au", "Au", "Au", "Au", "Au", "Au", "Au", "Au", "Au", "Au", "Au", "Au", "Au", "Au", "Au", "Au", "Au", "Au", "Au", "Au", "Au", "Au", "Au", "Au", "Au", "Au", "B"], "cell": [[12.3729, 0.0, 0.0], [0.0, 12.3729, 0.0], [0.0, 0.0, 12.3729]], "positions": [[-0.151264, -0.149791, -0.147159], [-0.151264, 2.217603, 2.220236], [2.216131, -0.149791, 2.220236], [2.216131, 2.217603, -0.147159], [0.002711, 0.004183, 4.145486], [-0.003657, 2.069997, 6.199102], [2.068525, -0.002185, 6.199102], [2.062157, 2.063629, 4.145486], [-0.003657, -0.002185, 8.246874], [0.002711, 2.063629, 10.30049], [2.062157, 0.004183, 10.30049], [2.068525, 2.069997, 8.246874], [0.002711, 4.142854, 0.006815], [-0.003657, 6.19647, 2.072629], [2.062157, 4.142854, 2.066261], [2.068525, 6.19647, 0.000447], [-0.031492, 4.198749, 4.201381], [-0.003933, 6.206672, 6.209304], [2.062166, 4.126536, 6.191581], [2.062166, 6.188949, 4.129168], [0.002702, 4.126536, 8.254395], [0.002702, 6.188949, 10.316808], [2.09636, 4.198749, 10.244595], [2.068801, 6.206672, 8.236672], [-0.003657, 8.244242, 0.000447], [0.002711, 10.297858, 2.066261], [2.068525, 8.244242, 2.072629], [2.062157, 10.297858, 0.006815], [0.002702, 8.251763, 4.129168], [0.002702, 10.314176, 6.191581], [2.068801, 8.23404, 6.209304], [2.09636, 10.241963, 4.201381], [-0.003933, 8.23404, 8.236672], [-0.031492, 10.241963, 10.244595], [2.062166, 8.251763, 10.316808], [2.062166, 10.314176, 8.254395], [4.141382, 0.004183, 0.006815], [4.141382, 2.063629, 2.066261], [6.194998, -0.002185, 2.072629], [6.194998, 2.069997, 0.000447], [4.197277, -0.03002, 4.201381], [4.125064, 2.063638, 6.191581], [6.2052, -0.002461, 6.209304], [6.187477, 2.063638, 4.129168], [4.125064, 0.004174, 8.254395], [4.197277, 2.097832, 10.244595], [6.187477, 0.004174, 10.316808], [6.2052, 2.070273, 8.236672], [4.197277, 4.198749, -0.027388], [4.125064, 6.188949, 2.06627], [6.187477, 4.126536, 2.06627], [6.2052, 6.206672, 0.000171], [4.111883, 4.113355, 4.115987], [4.126914, 6.181142, 6.183774], [6.17967, 4.128386, 6.183774], [6.17967, 6.181142, 4.131018], [4.145381, 4.146853, 8.220394], [4.145381, 6.22295, 10.296491], [6.221478, 4.146853, 10.296491], [6.195138, 6.19661, 8.246734], [4.125064, 8.251763, 0.006806], [4.197277, 10.241963, 2.100464], [6.2052, 8.23404, 2.072905], [6.187477, 10.314176, 0.006806], [4.145381, 8.217762, 4.149485], [4.145381, 10.293859, 6.225582], [6.195138, 8.244102, 6.199242], [6.221478, 10.293859, 4.149485], [4.126914, 8.25957, 8.262202], [4.111883, 10.327357, 10.329989], [6.17967, 8.25957, 10.314958], [6.17967, 10.312326, 8.262202], [8.24277, -0.002185, 0.000447], [8.24277, 2.069997, 2.072629], [10.296386, 0.004183, 2.066261], [10.296386, 2.063629, 0.006815], [8.250291, 0.004174, 4.129168], [8.232568, 2.070273, 6.209304], [10.312704, 0.004174, 6.191581], [10.240491, 2.097832, 4.201381], [8.232568, -0.002461, 8.236672], [8.250291, 2.063638, 10.316808], [10.240491, -0.03002, 10.244595], [10.312704, 2.063638, 8.254395], [8.250291, 4.126536, 0.006806], [8.232568, 6.206672, 2.072905], [10.240491, 4.198749, 2.100464], [10.312704, 6.188949, 0.006806], [8.21629, 4.146853, 4.149485], [8.24263, 6.19661, 6.199242], [10.292387, 4.146853, 6.225582], [10.292387, 6.22295, 4.149485], [8.258098, 4.128386, 8.262202], [8.258098, 6.181142, 10.314958], [10.325885, 4.113355, 10.329989], [10.310854, 6.181142, 8.262202], [8.232568, 8.23404, 0.000171], [8.250291, 10.314176, 2.06627], [10.312704, 8.251763, 2.06627], [10.240491, 10.241963, -0.027388], [8.258098, 8.25957, 4.131018], [8.258098, 10.312326, 6.183774], [10.310854, 8.25957, 6.183774], [10.325885, 10.327357, 4.115987], [8.24263, 8.244102, 8.246734], [8.21629, 10.293859, 10.296491], [10.292387, 8.217762, 10.296491], [10.292387, 10.293859, 8.220394], [1.032434, 1.033906, 1.036538]]}, "relaxed_by_dft_angstrom": {"symbols": ["Au", "Au", "Au", "Au", "Au", "Au", "Au", "Au", "Au", "Au", "Au", "Au", "Au", "Au", "Au", "Au", "Au", "Au", "Au", "Au", "Au", "Au", "Au", "Au", "Au", "Au", "Au", "Au", "Au", "Au", "Au", "Au", "Au", "Au", "Au", "Au", "Au", "Au", "Au", "Au", "Au", "Au", "Au", "Au", "Au", "Au", "Au", "Au", "Au", "Au", "Au", "Au", "Au", "Au", "Au", "Au", "Au", "Au", "Au", "Au", "Au", "Au", "Au", "Au", "Au", "Au", "Au", "Au", "Au", "Au", "Au", "Au", "Au", "Au", "Au", "Au", "Au", "Au", "Au", "Au", "Au", "Au", "Au", "Au", "Au", "Au", "Au", "Au", "Au", "Au", "Au", "Au", "Au", "Au", "Au", "Au", "Au", "Au", "Au", "Au", "Au", "Au", "Au", "Au", "Au", "Au", "Au", "Au", "B"], "cell": [[12.3729, 0.0, 0.0], [0.0, 12.3729, 0.0], [0.0, 0.0, 12.3729]], "positions": [[-0.151263, -0.149791, -0.147159], [-0.151263, 2.217603, 2.220235], [2.216131, -0.149791, 2.220235], [2.216131, 2.217603, -0.147159], [0.002711, 0.004183, 4.145486], [-0.003657, 2.069997, 6.199102], [2.068525, -0.002185, 6.199102], [2.062157, 2.063629, 4.145486], [-0.003657, -0.002185, 8.246874], [0.002711, 2.063629, 10.30049], [2.062157, 0.004183, 10.30049], [2.068525, 2.069997, 8.246874], [0.002711, 4.142854, 0.006815], [-0.003657, 6.19647, 2.072629], [2.062157, 4.142854, 2.066261], [2.068525, 6.19647, 0.000447], [-0.031492, 4.198749, 4.201381], [-0.003933, 6.206672, 6.209304], [2.062166, 4.126536, 6.191581], [2.062166, 6.188949, 4.129168], [0.002702, 4.126536, 8.254395], [0.002702, 6.188949, 10.316808], [2.09636, 4.198749, 10.244595], [2.068801, 6.206672, 8.236672], [-0.003657, 8.244242, 0.000447], [0.002711, 10.297858, 2.066261], [2.068525, 8.244242, 2.072629], [2.062157, 10.297858, 0.006815], [0.002702, 8.251763, 4.129168], [0.002702, 10.314176, 6.191581], [2.068801, 8.23404, 6.209304], [2.09636, 10.241963, 4.201381], [-0.003933, 8.23404, 8.236672], [-0.031492, 10.241963, 10.244595], [2.062166, 8.251763, 10.316808], [2.062166, 10.314176, 8.254395], [4.141382, 0.004183, 0.006815], [4.141382, 2.063629, 2.066261], [6.194998, -0.002185, 2.072629], [6.194998, 2.069997, 0.000447], [4.197277, -0.03002, 4.201381], [4.125064, 2.063638, 6.191581], [6.2052, -0.002461, 6.209304], [6.187477, 2.063638, 4.129168], [4.125064, 0.004174, 8.254395], [4.197277, 2.097832, 10.244595], [6.187477, 0.004174, 10.316808], [6.2052, 2.070273, 8.236672], [4.197277, 4.198749, -0.027388], [4.125064, 6.188949, 2.06627], [6.187477, 4.126536, 2.06627], [6.2052, 6.206672, 0.000171], [4.111883, 4.113355, 4.115987], [4.126914, 6.181142, 6.183774], [6.17967, 4.128386, 6.183774], [6.17967, 6.181142, 4.131018], [4.145381, 4.146853, 8.220394], [4.145381, 6.22295, 10.296491], [6.221478, 4.146853, 10.296491], [6.195138, 6.19661, 8.246734], [4.125064, 8.251763, 0.006806], [4.197277, 10.241963, 2.100464], [6.2052, 8.23404, 2.072905], [6.187477, 10.314176, 0.006806], [4.145381, 8.217762, 4.149485], [4.145381, 10.293859, 6.225582], [6.195138, 8.244102, 6.199242], [6.221478, 10.293859, 4.149485], [4.126914, 8.25957, 8.262202], [4.111883, 10.327357, 10.329989], [6.17967, 8.25957, 10.314958], [6.17967, 10.312326, 8.262202], [8.24277, -0.002185, 0.000447], [8.24277, 2.069997, 2.072629], [10.296386, 0.004183, 2.066261], [10.296386, 2.063629, 0.006815], [8.250291, 0.004174, 4.129168], [8.232568, 2.070273, 6.209304], [10.312704, 0.004174, 6.191581], [10.240491, 2.097832, 4.201381], [8.232568, -0.002461, 8.236672], [8.250291, 2.063638, 10.316808], [10.240491, -0.03002, 10.244595], [10.312704, 2.063638, 8.254395], [8.250291, 4.126536, 0.006806], [8.232568, 6.206672, 2.072905], [10.240491, 4.198749, 2.100464], [10.312704, 6.188949, 0.006806], [8.21629, 4.146853, 4.149485], [8.24263, 6.19661, 6.199242], [10.292387, 4.146853, 6.225582], [10.292387, 6.22295, 4.149485], [8.258098, 4.128386, 8.262202], [8.258098, 6.181142, 10.314958], [10.325885, 4.113355, 10.329989], [10.310854, 6.181142, 8.262202], [8.232568, 8.23404, 0.000171], [8.250291, 10.314176, 2.06627], [10.312704, 8.251763, 2.06627], [10.240491, 10.241963, -0.027388], [8.258098, 8.25957, 4.131018], [8.258098, 10.312326, 6.183774], [10.310854, 8.25957, 6.183774], [10.325885, 10.327357, 4.115987], [8.24263, 8.244102, 8.246734], [8.21629, 10.293859, 10.296491], [10.292387, 8.217762, 10.296491], [10.292387, 10.293859, 8.220394], [1.032434, 1.033906, 1.036538]]}}, {"cell": "clean Σ9(221) tilt boundary", "k_mesh": [4, 4, 2], "energy_eV": -1263693.6479817806, "stress_GPa": [[1.8215, -0.0, -0.0], [-0.0, 0.8446, -0.0224], [-0.0, -0.0224, 0.1522]], "total_site_moment_bohr_magnetons": 0.0, "start_made_by": "relaxation in the learned potential PET-OMat", "start_angstrom": {"symbols": ["Au", "Au", "Au", "Au", "Au", "Au", "Au", "Au", "Au", "Au", "Au", "Au", "Au", "Au", "Au", "Au", "Au", "Au", "Au", "Au", "Au", "Au", "Au", "Au", "Au", "Au", "Au", "Au", "Au", "Au", "Au", "Au", "Au", "Au", "Au", "Au", "Au", "Au", "Au", "Au", "Au", "Au", "Au", "Au", "Au", "Au", "Au", "Au", "Au", "Au", "Au", "Au", "Au", "Au", "Au", "Au", "Au", "Au", "Au", "Au", "Au", "Au", "Au", "Au", "Au", "Au", "Au", "Au", "Au", "Au", "Au", "Au", "Au", "Au", "Au", "Au", "Au", "Au", "Au", "Au", "Au", "Au", "Au", "Au", "Au", "Au", "Au", "Au", "Au", "Au", "Au", "Au", "Au", "Au", "Au", "Au"], "cell": [[8.748961, -0.0, -0.0], [-0.0, 8.748961, -0.0], [-0.0, 0.874896, 22.723757]], "positions": [[0.733412, 8.960013, 17.651786], [2.191572, 2.654693, 18.190773], [0.733412, 5.008933, 18.8799], [2.191572, 7.443583, 19.701152], [0.733412, 1.157521, 20.371398], [2.191572, 3.588873, 20.951993], [0.733412, 5.997183, 21.730097], [2.191572, 8.419217, 22.417087], [0.733412, 1.274692, 0.333305], [2.191572, 3.696726, 1.020296], [0.733412, 6.105035, 1.798399], [2.191572, 8.536388, 2.378995], [0.733412, 2.250326, 3.049241], [2.191572, 4.684976, 3.870492], [0.733412, 7.039216, 4.559619], [2.191572, 0.733896, 5.098607], [2.191572, 6.579051, 16.989356], [0.733412, 2.227644, 15.759791], [2.191572, 4.598527, 15.063931], [0.733412, 7.06246, 14.569688], [2.191572, 0.665099, 13.858661], [0.733412, 3.07793, 13.030464], [2.191572, 5.591557, 12.386317], [0.733412, 8.031318, 11.790418], [2.191572, 1.662591, 10.959975], [0.733412, 4.102352, 10.364076], [2.191572, 6.615979, 9.719929], [0.733412, 9.02881, 8.891731], [2.191572, 2.631449, 8.180705], [0.733412, 5.095382, 7.686462], [2.191572, 7.466265, 6.990602], [0.733412, 3.114858, 5.761037], [3.649732, 8.960013, 17.651786], [5.107893, 2.654693, 18.190773], [3.649732, 5.008933, 18.8799], [5.107893, 7.443583, 19.701152], [3.649732, 1.157521, 20.371398], [5.107893, 3.588873, 20.951993], [3.649732, 5.997183, 21.730097], [5.107893, 8.419217, 22.417087], [3.649732, 1.274692, 0.333305], [5.107893, 3.696726, 1.020296], [3.649732, 6.105035, 1.798399], [5.107893, 8.536388, 2.378995], [3.649732, 2.250326, 3.049241], [5.107893, 4.684976, 3.870492], [3.649732, 7.039216, 4.559619], [5.107893, 0.733896, 5.098607], [5.107893, 6.579051, 16.989356], [3.649732, 2.227644, 15.759791], [5.107893, 4.598527, 15.063931], [3.649732, 7.06246, 14.569688], [5.107893, 0.665099, 13.858661], [3.649732, 3.07793, 13.030464], [5.107893, 5.591557, 12.386317], [3.649732, 8.031318, 11.790418], [5.107893, 1.662591, 10.959975], [3.649732, 4.102352, 10.364076], [5.107893, 6.615979, 9.719929], [3.649732, 9.02881, 8.891731], [5.107893, 2.631449, 8.180705], [3.649732, 5.095382, 7.686462], [5.107893, 7.466265, 6.990602], [3.649732, 3.114858, 5.761037], [6.566053, 8.960013, 17.651786], [8.024213, 2.654693, 18.190773], [6.566053, 5.008933, 18.8799], [8.024213, 7.443583, 19.701152], [6.566053, 1.157521, 20.371398], [8.024213, 3.588873, 20.951993], [6.566053, 5.997183, 21.730097], [8.024213, 8.419217, 22.417087], [6.566053, 1.274692, 0.333305], [8.024213, 3.696726, 1.020296], [6.566053, 6.105035, 1.798399], [8.024213, 8.536388, 2.378995], [6.566053, 2.250326, 3.049241], [8.024213, 4.684976, 3.870492], [6.566053, 7.039216, 4.559619], [8.024213, 0.733896, 5.098607], [8.024213, 6.579051, 16.989356], [6.566053, 2.227644, 15.759791], [8.024213, 4.598527, 15.063931], [6.566053, 7.06246, 14.569688], [8.024213, 0.665099, 13.858661], [6.566053, 3.07793, 13.030464], [8.024213, 5.591557, 12.386317], [6.566053, 8.031318, 11.790418], [8.024213, 1.662591, 10.959975], [6.566053, 4.102352, 10.364076], [8.024213, 6.615979, 9.719929], [6.566053, 9.02881, 8.891731], [8.024213, 2.631449, 8.180705], [6.566053, 5.095382, 7.686462], [8.024213, 7.466265, 6.990602], [6.566053, 3.114858, 5.761037]]}, "relaxed_by_dft_angstrom": {"symbols": ["Au", "Au", "Au", "Au", "Au", "Au", "Au", "Au", "Au", "Au", "Au", "Au", "Au", "Au", "Au", "Au", "Au", "Au", "Au", "Au", "Au", "Au", "Au", "Au", "Au", "Au", "Au", "Au", "Au", "Au", "Au", "Au", "Au", "Au", "Au", "Au", "Au", "Au", "Au", "Au", "Au", "Au", "Au", "Au", "Au", "Au", "Au", "Au", "Au", "Au", "Au", "Au", "Au", "Au", "Au", "Au", "Au", "Au", "Au", "Au", "Au", "Au", "Au", "Au", "Au", "Au", "Au", "Au", "Au", "Au", "Au", "Au", "Au", "Au", "Au", "Au", "Au", "Au", "Au", "Au", "Au", "Au", "Au", "Au", "Au", "Au", "Au", "Au", "Au", "Au", "Au", "Au", "Au", "Au", "Au", "Au"], "cell": [[8.748961, 0.0, 0.0], [0.0, 8.748961, 0.0], [0.0, 0.874896, 22.723757]], "positions": [[0.733412, 8.955521, 17.629233], [2.191572, 2.656861, 18.177018], [0.733412, 5.007063, 18.882518], [2.191572, 7.455437, 19.694462], [0.733412, 1.166417, 20.348328], [2.191572, 3.591299, 20.96301], [0.733412, 6.002419, 21.722182], [2.191572, 8.431066, 22.413244], [0.733412, 1.262843, 0.337149], [2.191572, 3.69149, 1.02821], [0.733412, 6.10261, 1.787383], [2.191572, 8.527492, 2.402065], [0.733412, 2.238472, 3.055931], [2.191572, 4.686846, 3.867875], [0.733412, 7.037048, 4.573375], [2.191572, 0.738388, 5.12116], [2.191572, 6.568374, 16.993431], [0.733412, 2.22723, 15.748321], [2.191572, 4.59751, 15.075037], [0.733412, 7.068918, 14.577137], [2.191572, 0.666951, 13.856788], [0.733412, 3.088457, 13.025806], [2.191572, 5.590352, 12.39871], [0.733412, 8.030089, 11.785881], [2.191572, 1.66382, 10.964511], [0.733412, 4.103557, 10.351683], [2.191572, 6.605452, 9.724587], [0.733412, 9.026958, 8.893605], [2.191572, 2.624991, 8.173255], [0.733412, 5.096399, 7.675355], [2.191572, 7.466679, 7.002071], [0.733412, 3.125535, 5.756962], [3.649732, 8.955521, 17.629233], [5.107893, 2.656861, 18.177018], [3.649732, 5.007063, 18.882518], [5.107893, 7.455437, 19.694462], [3.649732, 1.166417, 20.348328], [5.107893, 3.591299, 20.96301], [3.649732, 6.002419, 21.722182], [5.107893, 8.431066, 22.413244], [3.649732, 1.262843, 0.337149], [5.107893, 3.69149, 1.02821], [3.649732, 6.10261, 1.787383], [5.107893, 8.527492, 2.402065], [3.649732, 2.238472, 3.055931], [5.107893, 4.686846, 3.867875], [3.649732, 7.037048, 4.573375], [5.107893, 0.738388, 5.12116], [5.107893, 6.568374, 16.993431], [3.649732, 2.22723, 15.748321], [5.107893, 4.59751, 15.075037], [3.649732, 7.068918, 14.577137], [5.107893, 0.666951, 13.856788], [3.649732, 3.088457, 13.025806], [5.107893, 5.590352, 12.39871], [3.649732, 8.030089, 11.785881], [5.107893, 1.66382, 10.964511], [3.649732, 4.103557, 10.351683], [5.107893, 6.605452, 9.724587], [3.649732, 9.026958, 8.893605], [5.107893, 2.624991, 8.173255], [3.649732, 5.096399, 7.675355], [5.107893, 7.466679, 7.002071], [3.649732, 3.125535, 5.756962], [6.566053, 8.955521, 17.629233], [8.024213, 2.656861, 18.177018], [6.566053, 5.007063, 18.882518], [8.024213, 7.455437, 19.694462], [6.566053, 1.166417, 20.348328], [8.024213, 3.591299, 20.96301], [6.566053, 6.002419, 21.722182], [8.024213, 8.431066, 22.413244], [6.566053, 1.262843, 0.337149], [8.024213, 3.69149, 1.02821], [6.566053, 6.10261, 1.787383], [8.024213, 8.527492, 2.402065], [6.566053, 2.238472, 3.055931], [8.024213, 4.686846, 3.867875], [6.566053, 7.037048, 4.573375], [8.024213, 0.738388, 5.12116], [8.024213, 6.568374, 16.993431], [6.566053, 2.22723, 15.748321], [8.024213, 4.59751, 15.075037], [6.566053, 7.068918, 14.577137], [8.024213, 0.666951, 13.856788], [6.566053, 3.088457, 13.025806], [8.024213, 5.590352, 12.39871], [6.566053, 8.030089, 11.785881], [8.024213, 1.66382, 10.964511], [6.566053, 4.103557, 10.351683], [8.024213, 6.605452, 9.724587], [6.566053, 9.026958, 8.893605], [8.024213, 2.624991, 8.173255], [6.566053, 5.096399, 7.675355], [8.024213, 7.466679, 7.002071], [6.566053, 3.125535, 5.756962]]}}, {"cell": "Σ9(221) tilt boundary with one B", "site": "interstitial, with like sites only 2.91 Å apart, 6 neighbours at 2.16–2.62 Å and the next at 3.34", "energy_from_the_grain_eV": -0.222, "k_mesh": [4, 4, 2], "energy_eV": -1263848.7677474392, "stress_GPa": [[1.0523, -0.0, -0.0], [-0.0, 0.0734, 0.0268], [-0.0, 0.0268, -0.3869]], "total_site_moment_bohr_magnetons": 0.0, "start_made_by": "relaxation in the learned potential PET-OMat", "start_angstrom": {"symbols": ["Au", "Au", "Au", "Au", "Au", "Au", "Au", "Au", "Au", "Au", "Au", "Au", "Au", "Au", "Au", "Au", "Au", "Au", "Au", "Au", "Au", "Au", "Au", "Au", "Au", "Au", "Au", "Au", "Au", "Au", "Au", "Au", "Au", "Au", "Au", "Au", "Au", "Au", "Au", "Au", "Au", "Au", "Au", "Au", "Au", "Au", "Au", "Au", "Au", "Au", "Au", "Au", "Au", "Au", "Au", "Au", "Au", "Au", "Au", "Au", "Au", "Au", "Au", "Au", "Au", "Au", "Au", "Au", "Au", "Au", "Au", "Au", "Au", "Au", "Au", "Au", "Au", "Au", "Au", "Au", "Au", "Au", "Au", "Au", "Au", "Au", "Au", "Au", "Au", "Au", "Au", "Au", "Au", "Au", "Au", "Au", "B"], "cell": [[8.748961, 0.0, 0.0], [0.0, 8.748961, 0.0], [0.0, 0.874896, 22.723757]], "positions": [[0.733886, 8.903794, 17.600339], [2.17366, 2.60218, 18.256463], [0.733886, 4.975151, 18.949375], [2.199617, 7.448824, 19.67966], [0.733886, 1.136197, 20.358807], [2.194627, 3.571616, 21.012012], [0.733886, 6.012075, 21.729272], [2.193216, 8.428571, 22.41426], [0.733886, 1.253555, 0.356738], [2.192215, 3.696334, 1.039756], [0.733886, 6.111646, 1.789488], [2.192932, 8.534858, 2.411901], [0.733886, 2.253077, 3.062278], [2.192508, 4.706332, 3.86753], [0.733886, 7.058494, 4.571021], [2.192977, 0.763587, 5.125462], [2.175163, 6.46163, 17.007681], [0.733886, 2.247904, 15.767553], [2.158377, 4.612238, 14.994789], [0.733886, 7.114136, 14.594745], [2.18153, 0.67594, 13.829227], [0.733886, 3.084348, 12.988982], [2.189566, 5.618181, 12.348465], [0.733886, 8.042363, 11.765844], [2.195759, 1.666514, 10.94899], [0.733886, 4.115778, 10.330212], [2.198993, 6.638185, 9.709997], [0.733886, 9.048876, 8.877583], [2.192526, 2.647838, 8.169121], [0.733886, 5.120442, 7.665323], [2.193045, 7.486463, 6.993498], [0.733886, 3.148652, 5.755534], [3.61268, 8.862857, 17.562979], [5.108367, 2.652632, 18.207337], [3.640849, 4.974476, 18.928095], [5.108367, 7.430933, 19.696743], [3.656469, 1.136062, 20.34214], [5.108367, 3.564281, 20.988182], [3.649675, 5.99811, 21.732709], [5.108367, 8.42707, 22.416691], [3.65183, 1.252283, 0.352538], [5.108367, 3.690803, 1.036421], [3.64989, 6.111083, 1.78584], [5.108367, 8.534609, 2.411536], [3.650983, 2.251763, 3.065905], [5.108367, 4.706207, 3.864651], [3.651242, 7.057695, 4.570612], [5.108367, 0.763264, 5.128067], [5.108367, 6.452339, 17.010033], [3.518657, 2.342734, 15.770702], [5.108367, 4.580375, 15.024259], [3.616975, 7.00925, 14.573854], [5.108367, 0.583165, 14.113288], [3.65914, 3.070425, 12.997258], [5.108367, 5.59779, 12.375477], [3.678006, 8.064315, 11.819732], [5.108367, 1.660267, 10.97607], [3.654952, 4.111285, 10.337829], [5.108367, 6.638727, 9.724594], [3.652858, 9.050706, 8.880387], [5.108367, 2.64688, 8.170548], [3.650268, 5.12189, 7.676856], [5.108367, 7.484882, 6.99712], [3.65074, 3.155339, 5.758365], [6.604054, 8.862857, 17.562979], [8.043073, 2.60218, 18.256463], [6.575885, 4.974476, 18.928095], [8.017117, 7.448824, 19.67966], [6.560264, 1.136062, 20.34214], [8.022106, 3.571616, 21.012012], [6.567059, 5.99811, 21.732709], [8.023517, 8.428571, 22.41426], [6.564904, 1.252283, 0.352538], [8.024519, 3.696334, 1.039756], [6.566843, 6.111083, 1.78584], [8.023802, 8.534858, 2.411901], [6.565751, 2.251763, 3.065905], [8.024226, 4.706332, 3.86753], [6.565491, 7.057695, 4.570612], [8.023757, 0.763587, 5.125462], [8.04157, 6.46163, 17.007681], [6.698077, 2.342734, 15.770702], [8.058357, 4.612238, 14.994789], [6.599759, 7.00925, 14.573854], [8.035204, 0.67594, 13.829227], [6.557593, 3.070425, 12.997258], [8.027168, 5.618181, 12.348465], [6.538727, 8.064315, 11.819732], [8.020975, 1.666514, 10.94899], [6.561781, 4.111285, 10.337829], [8.017741, 6.638185, 9.709997], [6.563875, 9.050706, 8.880387], [8.024208, 2.647838, 8.169121], [6.566466, 5.12189, 7.676856], [8.023689, 7.486463, 6.993498], [6.565993, 3.155339, 5.758365], [5.108367, 0.994845, 16.302873]]}, "relaxed_by_dft_angstrom": {"symbols": ["Au", "Au", "Au", "Au", "Au", "Au", "Au", "Au", "Au", "Au", "Au", "Au", "Au", "Au", "Au", "Au", "Au", "Au", "Au", "Au", "Au", "Au", "Au", "Au", "Au", "Au", "Au", "Au", "Au", "Au", "Au", "Au", "Au", "Au", "Au", "Au", "Au", "Au", "Au", "Au", "Au", "Au", "Au", "Au", "Au", "Au", "Au", "Au", "Au", "Au", "Au", "Au", "Au", "Au", "Au", "Au", "Au", "Au", "Au", "Au", "Au", "Au", "Au", "Au", "Au", "Au", "Au", "Au", "Au", "Au", "Au", "Au", "Au", "Au", "Au", "Au", "Au", "Au", "Au", "Au", "Au", "Au", "Au", "Au", "Au", "Au", "Au", "Au", "Au", "Au", "Au", "Au", "Au", "Au", "Au", "Au", "B"], "cell": [[8.748961, 0.0, 0.0], [0.0, 8.748961, 0.0], [0.0, 0.874896, 22.723757]], "positions": [[0.733886, 8.91433, 17.613643], [2.171633, 2.608056, 18.27395], [0.733886, 4.981005, 18.942317], [2.196966, 7.444356, 19.686447], [0.733886, 1.122747, 20.379289], [2.195277, 3.566319, 21.010523], [0.733886, 5.997956, 21.730723], [2.193987, 8.417037, 22.424648], [0.733886, 1.253959, 0.359153], [2.191965, 3.697302, 1.038683], [0.733886, 6.107615, 1.790862], [2.192094, 8.53651, 2.409592], [0.733886, 2.254637, 3.060965], [2.19153, 4.704242, 3.869584], [0.733886, 7.05825, 4.563882], [2.193758, 0.760766, 5.122587], [2.176165, 6.484213, 16.999819], [0.733886, 2.255414, 15.777122], [2.158757, 4.622065, 14.996617], [0.733886, 7.118228, 14.583331], [2.184812, 0.68198, 13.827506], [0.733886, 3.080449, 12.998734], [2.189185, 5.609349, 12.341679], [0.733886, 8.039535, 11.767595], [2.197351, 1.666173, 10.944986], [0.733886, 4.109921, 10.332593], [2.197385, 6.636664, 9.704579], [0.733886, 9.047329, 8.875925], [2.191917, 2.647394, 8.165924], [0.733886, 5.117689, 7.667303], [2.190856, 7.483968, 6.987511], [0.733886, 3.140585, 5.755058], [3.615985, 8.873679, 17.590001], [5.108367, 2.676137, 18.233002], [3.63417, 4.986339, 18.929706], [5.108367, 7.436378, 19.694505], [3.655744, 1.133859, 20.363332], [5.108367, 3.568479, 20.992379], [3.650795, 5.995511, 21.733323], [5.108367, 8.420058, 22.426979], [3.652378, 1.256131, 0.359081], [5.108367, 3.694516, 1.036914], [3.64971, 6.107558, 1.792544], [5.108367, 8.534639, 2.409066], [3.650473, 2.253811, 3.064492], [5.108367, 4.703543, 3.868058], [3.65043, 7.05673, 4.567118], [5.108367, 0.76041, 5.123004], [5.108367, 6.449881, 17.006534], [3.522367, 2.349756, 15.79279], [5.108367, 4.583188, 15.0121], [3.620465, 7.018128, 14.562655], [5.108367, 0.601004, 14.07267], [3.658793, 3.068642, 13.001423], [5.108367, 5.598247, 12.361633], [3.672365, 8.058855, 11.805465], [5.108367, 1.653669, 10.972404], [3.655226, 4.106691, 10.334762], [5.108367, 6.633814, 9.714711], [3.653492, 9.049386, 8.870997], [5.108367, 2.647273, 8.166483], [3.64878, 5.119143, 7.672581], [5.108367, 7.481596, 6.990666], [3.650269, 3.148511, 5.755177], [6.600749, 8.873679, 17.590001], [8.045101, 2.608056, 18.27395], [6.582564, 4.986339, 18.929706], [8.019767, 7.444356, 19.686447], [6.560989, 1.133859, 20.363332], [8.021457, 3.566319, 21.010523], [6.565939, 5.995511, 21.733323], [8.022746, 8.417037, 22.424648], [6.564356, 1.256131, 0.359081], [8.024768, 3.697302, 1.038683], [6.567023, 6.107558, 1.792544], [8.02464, 8.53651, 2.409592], [6.56626, 2.253811, 3.064492], [8.025204, 4.704242, 3.869584], [6.566304, 7.05673, 4.567118], [8.022975, 0.760766, 5.122587], [8.040569, 6.484213, 16.999819], [6.694366, 2.349756, 15.79279], [8.057976, 4.622065, 14.996617], [6.596268, 7.018128, 14.562655], [8.031921, 0.68198, 13.827506], [6.557941, 3.068642, 13.001423], [8.027549, 5.609349, 12.341679], [6.544369, 8.058855, 11.805465], [8.019382, 1.666173, 10.944986], [6.561507, 4.106691, 10.334762], [8.019349, 6.636664, 9.704579], [6.563241, 9.049386, 8.870997], [8.024816, 2.647394, 8.165924], [6.567954, 5.119143, 7.672581], [8.025877, 7.483968, 6.987511], [6.566464, 3.148511, 5.755177], [5.108367, 0.953954, 16.256439]]}}, {"cell": "Σ9(221) tilt boundary with one B", "site": "interstitial, with like sites only 2.91 Å apart, 6 neighbours at 2.21–2.25 Å and the next at 3.28", "energy_from_the_grain_eV": -0.203, "k_mesh": [4, 4, 2], "energy_eV": -1263848.7523723925, "stress_GPa": [[1.3447, -0.0, -0.0], [-0.0, 0.2299, 0.1651], [-0.0, 0.1651, -0.2926]], "total_site_moment_bohr_magnetons": 0.0, "start_made_by": "relaxation in the learned potential PET-OMat", "start_angstrom": {"symbols": ["Au", "Au", "Au", "Au", "Au", "Au", "Au", "Au", "Au", "Au", "Au", "Au", "Au", "Au", "Au", "Au", "Au", "Au", "Au", "Au", "Au", "Au", "Au", "Au", "Au", "Au", "Au", "Au", "Au", "Au", "Au", "Au", "Au", "Au", "Au", "Au", "Au", "Au", "Au", "Au", "Au", "Au", "Au", "Au", "Au", "Au", "Au", "Au", "Au", "Au", "Au", "Au", "Au", "Au", "Au", "Au", "Au", "Au", "Au", "Au", "Au", "Au", "Au", "Au", "Au", "Au", "Au", "Au", "Au", "Au", "Au", "Au", "Au", "Au", "Au", "Au", "Au", "Au", "Au", "Au", "Au", "Au", "Au", "Au", "Au", "Au", "Au", "Au", "Au", "Au", "Au", "Au", "Au", "Au", "Au", "Au", "B"], "cell": [[8.748961, 0.0, 0.0], [0.0, 8.748961, 0.0], [0.0, 0.874896, 22.723757]], "positions": [[0.733886, 8.889252, 17.587967], [2.188376, 2.547819, 18.235471], [0.733886, 4.92093, 18.974732], [2.20562, 7.42309, 19.692206], [0.733886, 1.095809, 20.346536], [2.193079, 3.516159, 21.020445], [0.733886, 5.971447, 21.742429], [2.197472, 8.399825, 22.411421], [0.733886, 1.215495, 0.36045], [2.192222, 3.664755, 1.0497], [0.733886, 6.088629, 1.79041], [2.193596, 8.51127, 2.414277], [0.733886, 2.239919, 3.069058], [2.192916, 4.699667, 3.874927], [0.733886, 7.051935, 4.579841], [2.192897, 0.763508, 5.12056], [2.15497, 6.442332, 17.06956], [0.733886, 2.273714, 15.784178], [2.167098, 4.651648, 15.007514], [0.733886, 7.151082, 14.612817], [2.172393, 0.757061, 13.841446], [0.733886, 3.147285, 12.999054], [2.21033, 5.690576, 12.39533], [0.733886, 8.094657, 11.778241], [2.19211, 1.723135, 10.951755], [0.733886, 4.190361, 10.362877], [2.19468, 6.663674, 9.720354], [0.733886, 9.076788, 8.889652], [2.190333, 2.676468, 8.183158], [0.733886, 5.136347, 7.66651], [2.191311, 7.506368, 7.004535], [0.733886, 3.149755, 5.766094], [3.653913, 8.89143, 17.384729], [5.108367, 2.578113, 18.218622], [3.640261, 4.907915, 18.963701], [5.108367, 7.409651, 19.71248], [3.653275, 1.084853, 20.281662], [5.108367, 3.503289, 21.020803], [3.646145, 5.958754, 21.741886], [5.108367, 8.406735, 22.404317], [3.64818, 1.211861, 0.348372], [5.108367, 3.662973, 1.043161], [3.651317, 6.088756, 1.785799], [5.108367, 8.512949, 2.406062], [3.65111, 2.240908, 3.069243], [5.108367, 4.69901, 3.871287], [3.650806, 7.051053, 4.578517], [5.108367, 0.762873, 5.114332], [5.108367, 6.369645, 17.104326], [3.606483, 2.40695, 15.78961], [5.108367, 4.649568, 14.980684], [3.586543, 7.135379, 14.649941], [5.108367, 0.745484, 14.015363], [3.65427, 3.132349, 13.002304], [5.108367, 5.677043, 12.367414], [3.659641, 8.113077, 11.807951], [5.108367, 1.700581, 10.992803], [3.651172, 4.161862, 10.34258], [5.108367, 6.674736, 9.717732], [3.651649, 9.080912, 8.886398], [5.108367, 2.677865, 8.194046], [3.650775, 5.142635, 7.668139], [5.108367, 7.509403, 7.001697], [3.65236, 3.151871, 5.770082], [6.56282, 8.89143, 17.384729], [8.028357, 2.547819, 18.235471], [6.576472, 4.907915, 18.963701], [8.011113, 7.42309, 19.692206], [6.563458, 1.084853, 20.281662], [8.023654, 3.516159, 21.020445], [6.570588, 5.958754, 21.741886], [8.019261, 8.399825, 22.411421], [6.568553, 1.211861, 0.348372], [8.024511, 3.664755, 1.0497], [6.565416, 6.088756, 1.785799], [8.023137, 8.51127, 2.414277], [6.565623, 2.240908, 3.069243], [8.023817, 4.699667, 3.874927], [6.565927, 7.051053, 4.578517], [8.023836, 0.763508, 5.12056], [8.061763, 6.442332, 17.06956], [6.61025, 2.40695, 15.78961], [8.049635, 4.651648, 15.007514], [6.63019, 7.135379, 14.649941], [8.04434, 0.757061, 13.841446], [6.562463, 3.132349, 13.002304], [8.006403, 5.690576, 12.39533], [6.557092, 8.113077, 11.807951], [8.024623, 1.723135, 10.951755], [6.565561, 4.161862, 10.34258], [8.022053, 6.663674, 9.720354], [6.565084, 9.080912, 8.886398], [8.0264, 2.676468, 8.183158], [6.565958, 5.142635, 7.668139], [8.025422, 7.506368, 7.004535], [6.564373, 3.151871, 5.770082], [5.108367, 8.249092, 15.841477]]}, "relaxed_by_dft_angstrom": {"symbols": ["Au", "Au", "Au", "Au", "Au", "Au", "Au", "Au", "Au", "Au", "Au", "Au", "Au", "Au", "Au", "Au", "Au", "Au", "Au", "Au", "Au", "Au", "Au", "Au", "Au", "Au", "Au", "Au", "Au", "Au", "Au", "Au", "Au", "Au", "Au", "Au", "Au", "Au", "Au", "Au", "Au", "Au", "Au", "Au", "Au", "Au", "Au", "Au", "Au", "Au", "Au", "Au", "Au", "Au", "Au", "Au", "Au", "Au", "Au", "Au", "Au", "Au", "Au", "Au", "Au", "Au", "Au", "Au", "Au", "Au", "Au", "Au", "Au", "Au", "Au", "Au", "Au", "Au", "Au", "Au", "Au", "Au", "Au", "Au", "Au", "Au", "Au", "Au", "Au", "Au", "Au", "Au", "Au", "Au", "Au", "Au", "B"], "cell": [[8.748961, 0.0, 0.0], [0.0, 8.748961, 0.0], [0.0, 0.874896, 22.723757]], "positions": [[0.733886, 8.90589, 17.612681], [2.188452, 2.553146, 18.257502], [0.733886, 4.92782, 18.953247], [2.205593, 7.423309, 19.692273], [0.733886, 1.092297, 20.3763], [2.190553, 3.521258, 21.01949], [0.733886, 5.967084, 21.7347], [2.197551, 8.39073, 22.419591], [0.733886, 1.216181, 0.371302], [2.191037, 3.66871, 1.045987], [0.733886, 6.086525, 1.793366], [2.1929, 8.507871, 2.41679], [0.733886, 2.238054, 3.06643], [2.192218, 4.694359, 3.873397], [0.733886, 7.041543, 4.584399], [2.193487, 0.757109, 5.116435], [2.157179, 6.472649, 17.050664], [0.733886, 2.282336, 15.796623], [2.16493, 4.651547, 15.003638], [0.733886, 7.145323, 14.591319], [2.176953, 0.756294, 13.848591], [0.733886, 3.134823, 13.00087], [2.207844, 5.676316, 12.379499], [0.733886, 8.095322, 11.781919], [2.195743, 1.721861, 10.947531], [0.733886, 4.17806, 10.355014], [2.19361, 6.664817, 9.718194], [0.733886, 9.077369, 8.891985], [2.190618, 2.675517, 8.17637], [0.733886, 5.134994, 7.66198], [2.190236, 7.50912, 7.004621], [0.733886, 3.138881, 5.763204], [3.663361, 8.907278, 17.431347], [5.108367, 2.60344, 18.227517], [3.633717, 4.922987, 18.95787], [5.108367, 7.412243, 19.711034], [3.654206, 1.090959, 20.313905], [5.108367, 3.513468, 21.016374], [3.645862, 5.957075, 21.737788], [5.108367, 8.399226, 22.412513], [3.648276, 1.218825, 0.356742], [5.108367, 3.668683, 1.040222], [3.651238, 6.087314, 1.788919], [5.108367, 8.511139, 2.404663], [3.650951, 2.239164, 3.065285], [5.108367, 4.694804, 3.869492], [3.649635, 7.043398, 4.580445], [5.108367, 0.755527, 5.107493], [5.108367, 6.371535, 17.095163], [3.597438, 2.403374, 15.80387], [5.108367, 4.642604, 14.974924], [3.588085, 7.121134, 14.62117], [5.108367, 0.754247, 14.02461], [3.654681, 3.125851, 13.002704], [5.108367, 5.675613, 12.355312], [3.661021, 8.116034, 11.804114], [5.108367, 1.706454, 10.981205], [3.651377, 4.160803, 10.335725], [5.108367, 6.67522, 9.711082], [3.653568, 9.080657, 8.881474], [5.108367, 2.679058, 8.182173], [3.649184, 5.140532, 7.662233], [5.108367, 7.506812, 6.997483], [3.65201, 3.144334, 5.763884], [6.553372, 8.907278, 17.431347], [8.028281, 2.553146, 18.257502], [6.583016, 4.922987, 18.95787], [8.01114, 7.423309, 19.692273], [6.562527, 1.090959, 20.313905], [8.02618, 3.521258, 21.01949], [6.570872, 5.957075, 21.737788], [8.019182, 8.39073, 22.419591], [6.568457, 1.218825, 0.356742], [8.025696, 3.66871, 1.045987], [6.565495, 6.087314, 1.788919], [8.023833, 8.507871, 2.41679], [6.565783, 2.239164, 3.065285], [8.024515, 4.694359, 3.873397], [6.567098, 7.043398, 4.580445], [8.023246, 0.757109, 5.116435], [8.059554, 6.472649, 17.050664], [6.619295, 2.403374, 15.80387], [8.051803, 4.651547, 15.003638], [6.628648, 7.121134, 14.62117], [8.03978, 0.756294, 13.848591], [6.562052, 3.125851, 13.002704], [8.008889, 5.676316, 12.379499], [6.555712, 8.116034, 11.804114], [8.02099, 1.721861, 10.947531], [6.565356, 4.160803, 10.335725], [8.023124, 6.664817, 9.718194], [6.563165, 9.080657, 8.881474], [8.026115, 2.675517, 8.17637], [6.567549, 5.140532, 7.662233], [8.026498, 7.50912, 7.004621], [6.564723, 3.144334, 5.763884], [5.108367, 8.237017, 15.8419]]}}, {"cell": "Σ9(221) tilt boundary with one B", "site": "interstitial, with like sites only 2.91 Å apart, 6 neighbours at 2.16–2.21 Å and the next at 3.36", "energy_from_the_grain_eV": -0.106, "k_mesh": [4, 4, 2], "energy_eV": -1263848.6323549775, "stress_GPa": [[1.0454, -0.0, -0.0], [-0.0, 0.0618, 0.0789], [-0.0, 0.0789, -0.7274]], "total_site_moment_bohr_magnetons": 0.0, "start_made_by": "relaxation in the learned potential PET-OMat", "start_angstrom": {"symbols": ["Au", "Au", "Au", "Au", "Au", "Au", "Au", "Au", "Au", "Au", "Au", "Au", "Au", "Au", "Au", "Au", "Au", "Au", "Au", "Au", "Au", "Au", "Au", "Au", "Au", "Au", "Au", "Au", "Au", "Au", "Au", "Au", "Au", "Au", "Au", "Au", "Au", "Au", "Au", "Au", "Au", "Au", "Au", "Au", "Au", "Au", "Au", "Au", "Au", "Au", "Au", "Au", "Au", "Au", "Au", "Au", "Au", "Au", "Au", "Au", "Au", "Au", "Au", "Au", "Au", "Au", "Au", "Au", "Au", "Au", "Au", "Au", "Au", "Au", "Au", "Au", "Au", "Au", "Au", "Au", "Au", "Au", "Au", "Au", "Au", "Au", "Au", "Au", "Au", "Au", "Au", "Au", "Au", "Au", "Au", "Au", "B"], "cell": [[8.748961, 0.0, 0.0], [0.0, 8.748961, 0.0], [0.0, 0.874896, 22.723757]], "positions": [[0.734204, 8.96664, 17.645789], [2.192242, 2.67185, 18.190571], [0.733443, 5.020068, 18.898312], [2.192818, 7.475017, 19.707128], [0.734157, 1.192315, 20.350859], [2.192263, 3.613979, 20.972929], [0.7352, 6.027993, 21.720081], [2.193227, 8.468417, 22.410507], [0.735579, 1.284939, 0.33877], [2.191721, 3.716422, 1.023349], [0.737339, 6.145624, 1.754902], [2.191183, 8.565917, 2.418394], [0.73334, 2.254702, 3.044627], [2.190469, 4.736931, 3.820769], [0.728703, 7.078148, 4.541923], [2.191133, 0.767526, 5.171884], [2.190603, 6.580038, 17.019071], [0.734593, 2.229639, 15.77026], [2.192733, 4.601007, 15.123022], [0.732068, 7.068924, 14.608526], [2.18716, 0.663723, 13.881253], [0.725211, 3.092867, 13.063728], [2.181691, 5.595804, 12.45394], [0.718691, 8.00865, 11.813163], [2.144112, 1.617028, 11.01552], [0.71424, 4.084244, 10.375357], [2.177074, 6.557612, 9.74584], [0.713746, 8.959896, 8.894589], [2.128019, 2.542271, 8.025079], [0.72163, 5.062014, 7.693318], [2.179447, 7.383963, 6.961997], [0.719977, 3.187875, 5.692587], [3.650206, 8.963283, 17.651681], [5.108171, 2.67185, 18.190571], [3.650206, 5.02002, 18.896957], [5.107594, 7.475017, 19.707128], [3.650206, 1.195393, 20.35377], [5.10815, 3.613979, 20.972929], [3.650206, 6.027299, 21.723924], [5.107186, 8.468417, 22.410507], [3.650206, 1.287504, 0.342081], [5.108692, 3.716422, 1.023349], [3.650206, 6.146061, 1.758544], [5.10923, 8.565917, 2.418394], [3.650206, 2.252897, 3.046396], [5.109944, 4.736931, 3.820769], [3.650206, 7.090373, 4.537762], [5.10928, 0.767526, 5.171884], [5.109809, 6.580038, 17.019071], [3.650206, 2.218529, 15.774284], [5.107679, 4.601007, 15.123022], [3.650206, 7.083519, 14.619582], [5.113252, 0.663723, 13.881253], [3.650206, 3.091793, 13.089553], [5.118721, 5.595804, 12.45394], [3.650206, 7.991815, 11.821309], [5.156301, 1.617028, 11.01552], [3.650206, 4.135489, 10.434412], [5.123339, 6.557612, 9.74584], [3.650206, 8.876145, 8.855797], [5.172394, 2.542271, 8.025079], [3.650206, 5.059021, 7.703993], [5.120966, 7.383963, 6.961997], [3.650206, 3.201064, 5.681815], [6.566209, 8.96664, 17.645789], [8.024687, 2.6722, 18.190385], [6.56697, 5.020068, 18.898312], [8.024687, 7.476665, 19.706841], [6.566256, 1.192315, 20.350859], [8.024687, 3.611729, 20.97201], [6.565213, 6.027993, 21.720081], [8.024687, 8.465678, 22.408959], [6.564834, 1.284939, 0.33877], [8.024687, 3.715534, 1.013265], [6.563073, 6.145624, 1.754902], [8.024687, 8.560683, 2.407261], [6.567073, 2.254702, 3.044627], [8.024687, 4.72856, 3.801201], [6.571709, 7.078148, 4.541923], [8.024687, 0.766416, 5.147674], [8.024687, 6.583369, 17.020674], [6.565819, 2.229639, 15.77026], [8.024687, 4.600327, 15.122944], [6.568344, 7.068924, 14.608526], [8.024687, 0.66397, 13.891235], [6.575202, 3.092867, 13.063728], [8.024687, 5.579959, 12.439491], [6.581722, 8.00865, 11.813163], [8.024687, 1.644351, 10.978663], [6.586173, 4.084244, 10.375357], [8.024687, 6.566453, 9.737352], [6.586667, 8.959896, 8.894589], [8.024687, 2.565169, 8.120833], [6.578782, 5.062014, 7.693318], [8.024687, 7.433884, 6.975931], [6.580436, 3.187875, 5.692587], [3.650206, 2.18296, 9.517446]]}, "relaxed_by_dft_angstrom": {"symbols": ["Au", "Au", "Au", "Au", "Au", "Au", "Au", "Au", "Au", "Au", "Au", "Au", "Au", "Au", "Au", "Au", "Au", "Au", "Au", "Au", "Au", "Au", "Au", "Au", "Au", "Au", "Au", "Au", "Au", "Au", "Au", "Au", "Au", "Au", "Au", "Au", "Au", "Au", "Au", "Au", "Au", "Au", "Au", "Au", "Au", "Au", "Au", "Au", "Au", "Au", "Au", "Au", "Au", "Au", "Au", "Au", "Au", "Au", "Au", "Au", "Au", "Au", "Au", "Au", "Au", "Au", "Au", "Au", "Au", "Au", "Au", "Au", "Au", "Au", "Au", "Au", "Au", "Au", "Au", "Au", "Au", "Au", "Au", "Au", "Au", "Au", "Au", "Au", "Au", "Au", "Au", "Au", "Au", "Au", "Au", "Au", "B"], "cell": [[8.748961, 0.0, 0.0], [0.0, 8.748961, 0.0], [0.0, 0.874896, 22.723757]], "positions": [[0.734671, 8.968666, 17.651816], [2.191767, 2.674927, 18.18848], [0.734, 5.020926, 18.900613], [2.191855, 7.474096, 19.708938], [0.733818, 1.191175, 20.35516], [2.193132, 3.611788, 20.969939], [0.735661, 6.024494, 21.722048], [2.194181, 8.464147, 22.408029], [0.735181, 1.290385, 0.335197], [2.192397, 3.718059, 1.023462], [0.73719, 6.14788, 1.753377], [2.191041, 8.566629, 2.409645], [0.733966, 2.254395, 3.042727], [2.185574, 4.742968, 3.818243], [0.727682, 7.087236, 4.536602], [2.193229, 0.770909, 5.171548], [2.189002, 6.580456, 17.021389], [0.733695, 2.225217, 15.771288], [2.190524, 4.599961, 15.123676], [0.728703, 7.074091, 14.61858], [2.189302, 0.658314, 13.887706], [0.725489, 3.091575, 13.066313], [2.181111, 5.600539, 12.460926], [0.722475, 8.012082, 11.818457], [2.146688, 1.618928, 11.017022], [0.71636, 4.088852, 10.389222], [2.176316, 6.562723, 9.747153], [0.716606, 8.961523, 8.894267], [2.130969, 2.510787, 7.983046], [0.725587, 5.047872, 7.713927], [2.177027, 7.371862, 6.955532], [0.708824, 3.194066, 5.684797], [3.650206, 8.963491, 17.652351], [5.108646, 2.674927, 18.18848], [3.650206, 5.020457, 18.895644], [5.108557, 7.474096, 19.708938], [3.650206, 1.191852, 20.352894], [5.107281, 3.611788, 20.969939], [3.650206, 6.02288, 21.722812], [5.106232, 8.464147, 22.408029], [3.650206, 1.288136, 0.33675], [5.108015, 3.718059, 1.023462], [3.650206, 6.14515, 1.758375], [5.109371, 8.566629, 2.409645], [3.650206, 2.252341, 3.040389], [5.114839, 4.742968, 3.818243], [3.650206, 7.091801, 4.532227], [5.107183, 0.770909, 5.171548], [5.111411, 6.580456, 17.021389], [3.650206, 2.221311, 15.776247], [5.109889, 4.599961, 15.123676], [3.650206, 7.075022, 14.622872], [5.11111, 0.658314, 13.887706], [3.650206, 3.088074, 13.091519], [5.119301, 5.600539, 12.460926], [3.650206, 7.995792, 11.822878], [5.153724, 1.618928, 11.017022], [3.650206, 4.139445, 10.444954], [5.124096, 6.562723, 9.747153], [3.650206, 8.869975, 8.844191], [5.169444, 2.510787, 7.983046], [3.650206, 5.042566, 7.722132], [5.123385, 7.371862, 6.955532], [3.650206, 3.217692, 5.666376], [6.565741, 8.968666, 17.651816], [8.024687, 2.675599, 18.19249], [6.566413, 5.020926, 18.900613], [8.024687, 7.477849, 19.711691], [6.566594, 1.191175, 20.35516], [8.024687, 3.61295, 20.970648], [6.564752, 6.024494, 21.722048], [8.024687, 8.462566, 22.409911], [6.565232, 1.290385, 0.335197], [8.024687, 3.7179, 1.015446], [6.563223, 6.14788, 1.753377], [8.024687, 8.56579, 2.399774], [6.566447, 2.254395, 3.042727], [8.024687, 4.735972, 3.795266], [6.572731, 7.087236, 4.536602], [8.024687, 0.76418, 5.152552], [8.024687, 6.586194, 17.026543], [6.566718, 2.225217, 15.771288], [8.024687, 4.600051, 15.126662], [6.571709, 7.074091, 14.61858], [8.024687, 0.666138, 13.88536], [6.574923, 3.091575, 13.066313], [8.024687, 5.587504, 12.446612], [6.577938, 8.012082, 11.818457], [8.024687, 1.648612, 10.975131], [6.584052, 4.088852, 10.389222], [8.024687, 6.580042, 9.742114], [6.583807, 8.961523, 8.894267], [8.024687, 2.5691, 8.131149], [6.574825, 5.047872, 7.713927], [8.024687, 7.418228, 6.975659], [6.591588, 3.194066, 5.684797], [3.650206, 2.192474, 9.502249]]}}, {"cell": "Σ9(221) tilt boundary with one B", "site": "in place of one Au, 1.1 Å from site 1, with like sites only 2.92 Å apart, 5 neighbours at 2.16–2.20 Å and the next at 3.21", "energy_from_the_grain_eV": 0.072, "k_mesh": [4, 4, 2], "energy_eV": -1250684.9693097256, "stress_GPa": [[2.2709, -0.0, -0.0], [-0.0, 1.5588, 0.2246], [-0.0, 0.2246, 0.6878]], "total_site_moment_bohr_magnetons": 0.0, "start_made_by": "relaxation in the learned potential PET-OMat", "start_angstrom": {"symbols": ["Au", "Au", "Au", "Au", "Au", "Au", "Au", "Au", "Au", "Au", "Au", "Au", "Au", "Au", "Au", "Au", "B", "Au", "Au", "Au", "Au", "Au", "Au", "Au", "Au", "Au", "Au", "Au", "Au", "Au", "Au", "Au", "Au", "Au", "Au", "Au", "Au", "Au", "Au", "Au", "Au", "Au", "Au", "Au", "Au", "Au", "Au", "Au", "Au", "Au", "Au", "Au", "Au", "Au", "Au", "Au", "Au", "Au", "Au", "Au", "Au", "Au", "Au", "Au", "Au", "Au", "Au", "Au", "Au", "Au", "Au", "Au", "Au", "Au", "Au", "Au", "Au", "Au", "Au", "Au", "Au", "Au", "Au", "Au", "Au", "Au", "Au", "Au", "Au", "Au", "Au", "Au", "Au", "Au", "Au", "Au"], "cell": [[8.748961, 0.0, 0.0], [0.0, 8.748961, 0.0], [0.0, 0.874896, 22.723757]], "positions": [[0.786182, 8.738679, 17.322218], [2.192516, 2.502937, 18.167705], [0.729595, 4.858789, 18.923818], [2.192516, 7.304782, 19.550246], [0.755281, 1.00796, 20.237598], [2.192516, 3.441885, 20.982539], [0.745295, 5.918641, 21.679465], [2.192516, 8.362126, 22.3614], [0.735094, 1.171996, 0.324401], [2.192516, 3.633776, 1.009969], [0.738613, 6.065241, 1.74903], [2.192516, 8.49621, 2.397582], [0.736192, 2.229682, 3.057737], [2.192516, 4.692243, 3.852899], [0.73587, 7.047562, 4.562983], [2.192516, 0.762478, 5.118625], [2.192516, 7.387604, 16.346819], [0.758259, 2.393058, 15.744251], [2.192516, 5.261575, 16.532657], [0.748522, 7.152204, 14.712307], [2.192516, 0.807692, 13.835514], [0.759641, 3.207804, 13.045393], [2.192516, 5.665796, 12.55992], [0.746143, 8.100033, 11.82083], [2.192516, 1.740017, 10.976137], [0.743694, 4.197965, 10.395111], [2.192516, 6.66582, 9.759434], [0.735939, 9.070343, 8.902831], [2.192516, 2.67197, 8.200118], [0.736184, 5.132659, 7.702288], [2.192516, 7.496753, 7.003337], [0.73626, 3.158113, 5.770862], [3.59885, 8.738679, 17.322218], [5.085608, 2.43551, 18.188129], [3.655437, 4.858789, 18.923818], [5.105501, 7.36692, 19.673718], [3.629751, 1.00796, 20.237598], [5.103554, 3.454381, 20.984447], [3.639737, 5.918641, 21.679465], [5.103639, 8.363878, 22.383484], [3.649938, 1.171996, 0.324401], [5.099948, 3.63604, 1.016363], [3.646419, 6.065241, 1.74903], [5.107944, 8.491653, 2.39776], [3.64884, 2.229682, 3.057737], [5.106419, 4.690245, 3.856451], [3.649162, 7.047562, 4.562983], [5.108426, 0.759676, 5.112816], [5.136086, 6.377986, 17.071233], [3.626773, 2.393058, 15.744251], [5.087757, 4.636558, 15.011417], [3.63651, 7.152204, 14.712307], [5.096905, 0.760368, 13.866682], [3.625391, 3.207804, 13.045393], [5.089361, 5.712172, 12.439024], [3.638889, 8.100033, 11.82083], [5.110691, 1.729414, 10.9582], [3.641338, 4.197965, 10.395111], [5.110994, 6.671652, 9.743167], [3.649093, 9.070343, 8.902831], [5.107639, 2.673837, 8.193407], [3.648848, 5.132659, 7.702288], [5.103453, 7.491935, 6.999103], [3.648773, 3.158113, 5.770862], [6.566997, 8.823447, 17.500242], [8.048385, 2.43551, 18.188129], [6.566997, 4.820429, 18.931543], [8.028492, 7.36692, 19.673718], [6.566997, 1.044261, 20.298432], [8.030439, 3.454381, 20.984447], [6.566997, 5.916577, 21.71651], [8.030354, 8.363878, 22.383484], [6.566997, 1.184131, 0.338332], [8.034045, 3.63604, 1.016363], [6.566997, 6.061571, 1.764281], [8.026049, 8.491653, 2.39776], [6.566997, 2.232641, 3.055], [8.027574, 4.690245, 3.856451], [6.566997, 7.044257, 4.568399], [8.025567, 0.759676, 5.112816], [7.997907, 6.377986, 17.071233], [6.566997, 2.287571, 15.767494], [8.046236, 4.636558, 15.011417], [6.566997, 7.160438, 14.650859], [8.037088, 0.760368, 13.866682], [6.566997, 3.143573, 13.013402], [8.044632, 5.712172, 12.439024], [6.566997, 8.112632, 11.819244], [8.023302, 1.729414, 10.9582], [6.566997, 4.197926, 10.385954], [8.022999, 6.671652, 9.743167], [6.566997, 9.069848, 8.87557], [8.026355, 2.673837, 8.193407], [6.566997, 5.131527, 7.686895], [8.030541, 7.491935, 6.999103], [6.566997, 3.15128, 5.767497]]}, "relaxed_by_dft_angstrom": {"symbols": ["Au", "Au", "Au", "Au", "Au", "Au", "Au", "Au", "Au", "Au", "Au", "Au", "Au", "Au", "Au", "Au", "B", "Au", "Au", "Au", "Au", "Au", "Au", "Au", "Au", "Au", "Au", "Au", "Au", "Au", "Au", "Au", "Au", "Au", "Au", "Au", "Au", "Au", "Au", "Au", "Au", "Au", "Au", "Au", "Au", "Au", "Au", "Au", "Au", "Au", "Au", "Au", "Au", "Au", "Au", "Au", "Au", "Au", "Au", "Au", "Au", "Au", "Au", "Au", "Au", "Au", "Au", "Au", "Au", "Au", "Au", "Au", "Au", "Au", "Au", "Au", "Au", "Au", "Au", "Au", "Au", "Au", "Au", "Au", "Au", "Au", "Au", "Au", "Au", "Au", "Au", "Au", "Au", "Au", "Au", "Au"], "cell": [[8.748961, 0.0, 0.0], [0.0, 8.748961, 0.0], [0.0, 0.874896, 22.723757]], "positions": [[0.789971, 8.737882, 17.38447], [2.192516, 2.524428, 18.189208], [0.734592, 4.889947, 18.901156], [2.192516, 7.318276, 19.616958], [0.749867, 1.023869, 20.278645], [2.192516, 3.459846, 20.972515], [0.736281, 5.91029, 21.687092], [2.192516, 8.351623, 22.383444], [0.732332, 1.180037, 0.32913], [2.192516, 3.635554, 1.010357], [0.736009, 6.060133, 1.761105], [2.192516, 8.491498, 2.394125], [0.736491, 2.222611, 3.050404], [2.192516, 4.685682, 3.857404], [0.733604, 7.034905, 4.570758], [2.192516, 0.747614, 5.108372], [2.192516, 7.415532, 16.32338], [0.764165, 2.375829, 15.756438], [2.192516, 5.258578, 16.487493], [0.742842, 7.154083, 14.688589], [2.192516, 0.815756, 13.823787], [0.761826, 3.204743, 13.046768], [2.192516, 5.66612, 12.546523], [0.743723, 8.101572, 11.815815], [2.192516, 1.743714, 10.966455], [0.741691, 4.194704, 10.386384], [2.192516, 6.663567, 9.754443], [0.735829, 9.071649, 8.903847], [2.192516, 2.671296, 8.191499], [0.734931, 5.129165, 7.691243], [2.192516, 7.495961, 7.006178], [0.736435, 3.143434, 5.763418], [3.595061, 8.737882, 17.38447], [5.080998, 2.438499, 18.202679], [3.65044, 4.889947, 18.901156], [5.102377, 7.367958, 19.668101], [3.635165, 1.023869, 20.278645], [5.104618, 3.465523, 20.974399], [3.648752, 5.91029, 21.687092], [5.105653, 8.35048, 22.389566], [3.6527, 1.180037, 0.32913], [5.105209, 3.638918, 1.013247], [3.649023, 6.060133, 1.761105], [5.109153, 8.486589, 2.398356], [3.648541, 2.222611, 3.050404], [5.107943, 4.680665, 3.857341], [3.651428, 7.034905, 4.570758], [5.107295, 0.750288, 5.104359], [5.143232, 6.395565, 17.050081], [3.620867, 2.375829, 15.756438], [5.076546, 4.630293, 15.003357], [3.64219, 7.154083, 14.688589], [5.099209, 0.766051, 13.869376], [3.623206, 3.204743, 13.046768], [5.090494, 5.702824, 12.424242], [3.641309, 8.101572, 11.815815], [5.109266, 1.732904, 10.959248], [3.643341, 4.194704, 10.386384], [5.112123, 6.67105, 9.737443], [3.649203, 9.071649, 8.903847], [5.107519, 2.674682, 8.188365], [3.650101, 5.129165, 7.691243], [5.1028, 7.499559, 7.004214], [3.648597, 3.143434, 5.763418], [6.566997, 8.840107, 17.524545], [8.052995, 2.438499, 18.202679], [6.566997, 4.817402, 18.905716], [8.031616, 7.367958, 19.668101], [6.566997, 1.042325, 20.323846], [8.029375, 3.465523, 20.974399], [6.566997, 5.912549, 21.702333], [8.02834, 8.35048, 22.389566], [6.566997, 1.184735, 0.339744], [8.028784, 3.638918, 1.013247], [6.566997, 6.062215, 1.772916], [8.024841, 8.486589, 2.398356], [6.566997, 2.23035, 3.050342], [8.02605, 4.680665, 3.857341], [6.566997, 7.031537, 4.579411], [8.026698, 0.750288, 5.104359], [7.990761, 6.395565, 17.050081], [6.566997, 2.299425, 15.782951], [8.057448, 4.630293, 15.003357], [6.566997, 7.153144, 14.625316], [8.034784, 0.766051, 13.869376], [6.566997, 3.144064, 13.012946], [8.0435, 5.702824, 12.424242], [6.566997, 8.114216, 11.815735], [8.024727, 1.732904, 10.959248], [6.566997, 4.191507, 10.375797], [8.02187, 6.67105, 9.737443], [6.566997, 9.07294, 8.885059], [8.026474, 2.674682, 8.188365], [6.566997, 5.131106, 7.674043], [8.031193, 7.499559, 7.004214], [6.566997, 3.135609, 5.765491]]}}, {"cell": "clean Σ11(113) tilt boundary", "k_mesh": [4, 4, 2], "energy_eV": -1263695.1050534805, "stress_GPa": [[1.6013, 0.0228, -0.0602], [0.0228, 1.009, -0.0839], [-0.0602, -0.0839, 0.1366]], "total_site_moment_bohr_magnetons": 0.0, "start_made_by": "relaxation in the learned potential PET-OMat", "start_angstrom": {"symbols": ["Au", "Au", "Au", "Au", "Au", "Au", "Au", "Au", "Au", "Au", "Au", "Au", "Au", "Au", "Au", "Au", "Au", "Au", "Au", "Au", "Au", "Au", "Au", "Au", "Au", "Au", "Au", "Au", "Au", "Au", "Au", "Au", "Au", "Au", "Au", "Au", "Au", "Au", "Au", "Au", "Au", "Au", "Au", "Au", "Au", "Au", "Au", "Au", "Au", "Au", "Au", "Au", "Au", "Au", "Au", "Au", "Au", "Au", "Au", "Au", "Au", "Au", "Au", "Au", "Au", "Au", "Au", "Au", "Au", "Au", "Au", "Au", "Au", "Au", "Au", "Au", "Au", "Au", "Au", "Au", "Au", "Au", "Au", "Au", "Au", "Au", "Au", "Au", "Au", "Au", "Au", "Au", "Au", "Au", "Au", "Au"], "cell": [[8.748961, 0.0, -0.0], [0.0, 9.672341, 0.0], [-1.45816, 0.322411, 20.203903]], "positions": [[1.474496, 0.889188, 15.903014], [1.472455, 3.501271, 17.052538], [0.012107, 1.27836, 18.371809], [0.009896, 3.880504, 19.562474], [2.925532, 1.340649, 0.649553], [2.923322, 3.942793, 1.840217], [1.462973, 1.719882, 3.159488], [1.460933, 4.331966, 4.309012], [0.013176, 3.117841, 14.535569], [1.46879, 0.89803, 13.159774], [1.469209, 3.515287, 12.022887], [0.009664, 1.307419, 10.686783], [2.925765, 3.913735, 9.525243], [1.46622, 1.705866, 8.18914], [1.466639, 4.323123, 7.052253], [2.922253, 2.103312, 5.676458], [2.932656, 5.725358, 15.903014], [2.930615, 8.337442, 17.052538], [1.470267, 6.114531, 18.371809], [1.468057, 8.716675, 19.562474], [4.383692, 6.17682, 0.649553], [4.381482, 8.778964, 1.840217], [2.921134, 6.556053, 3.159488], [2.919093, 9.168136, 4.309012], [1.471336, 7.954012, 14.535569], [2.92695, 5.734201, 13.159774], [2.927369, 8.351458, 12.022887], [1.467824, 6.143589, 10.686783], [4.383925, 8.749905, 9.525243], [2.92438, 6.542037, 8.18914], [2.924799, 9.159294, 7.052253], [4.380413, 6.939483, 5.676458], [4.390816, 0.889188, 15.903014], [4.388776, 3.501271, 17.052538], [2.928428, 1.27836, 18.371809], [2.926217, 3.880504, 19.562474], [5.841853, 1.340649, 0.649553], [5.839642, 3.942793, 1.840217], [4.379294, 1.719882, 3.159488], [4.377253, 4.331966, 4.309012], [2.929496, 3.117841, 14.535569], [4.38511, 0.89803, 13.159774], [4.385529, 3.515287, 12.022887], [2.925984, 1.307419, 10.686783], [5.842086, 3.913735, 9.525243], [4.382541, 1.705866, 8.18914], [4.382959, 4.323123, 7.052253], [5.838574, 2.103312, 5.676458], [5.848977, 5.725358, 15.903014], [5.846936, 8.337442, 17.052538], [4.386588, 6.114531, 18.371809], [4.384377, 8.716675, 19.562474], [7.300013, 6.17682, 0.649553], [7.297802, 8.778964, 1.840217], [5.837454, 6.556053, 3.159488], [5.835413, 9.168136, 4.309012], [4.387656, 7.954012, 14.535569], [5.84327, 5.734201, 13.159774], [5.843689, 8.351458, 12.022887], [4.384144, 6.143589, 10.686783], [7.300246, 8.749905, 9.525243], [5.840701, 6.542037, 8.18914], [5.84112, 9.159294, 7.052253], [7.296734, 6.939483, 5.676458], [7.307137, 0.889188, 15.903014], [7.305096, 3.501271, 17.052538], [5.844748, 1.27836, 18.371809], [5.842537, 3.880504, 19.562474], [0.009212, 1.340649, 0.649553], [0.007001, 3.942793, 1.840217], [7.295614, 1.719882, 3.159488], [7.293574, 4.331966, 4.309012], [5.845817, 3.117841, 14.535569], [7.301431, 0.89803, 13.159774], [7.30185, 3.515287, 12.022887], [5.842305, 1.307419, 10.686783], [0.009445, 3.913735, 9.525243], [7.298861, 1.705866, 8.18914], [7.29928, 4.323123, 7.052253], [0.005933, 2.103312, 5.676458], [0.016336, 5.725358, 15.903014], [0.014295, 8.337442, 17.052538], [7.302908, 6.114531, 18.371809], [7.300698, 8.716675, 19.562474], [1.467372, 6.17682, 0.649553], [1.465161, 8.778964, 1.840217], [0.004813, 6.556053, 3.159488], [0.002772, 9.168136, 4.309012], [7.303977, 7.954012, 14.535569], [0.010629, 5.734201, 13.159774], [0.011048, 8.351458, 12.022887], [7.300465, 6.143589, 10.686783], [1.467605, 8.749905, 9.525243], [0.00806, 6.542037, 8.18914], [0.008479, 9.159294, 7.052253], [1.464093, 6.939483, 5.676458]]}, "relaxed_by_dft_angstrom": {"symbols": ["Au", "Au", "Au", "Au", "Au", "Au", "Au", "Au", "Au", "Au", "Au", "Au", "Au", "Au", "Au", "Au", "Au", "Au", "Au", "Au", "Au", "Au", "Au", "Au", "Au", "Au", "Au", "Au", "Au", "Au", "Au", "Au", "Au", "Au", "Au", "Au", "Au", "Au", "Au", "Au", "Au", "Au", "Au", "Au", "Au", "Au", "Au", "Au", "Au", "Au", "Au", "Au", "Au", "Au", "Au", "Au", "Au", "Au", "Au", "Au", "Au", "Au", "Au", "Au", "Au", "Au", "Au", "Au", "Au", "Au", "Au", "Au", "Au", "Au", "Au", "Au", "Au", "Au", "Au", "Au", "Au", "Au", "Au", "Au", "Au", "Au", "Au", "Au", "Au", "Au", "Au", "Au", "Au", "Au", "Au", "Au"], "cell": [[8.748961, 0.0, 0.0], [0.0, 9.672341, 0.0], [-1.45816, 0.322411, 20.203903]], "positions": [[1.462733, 0.82337, 15.901835], [1.465332, 3.448402, 17.048125], [0.008065, 1.247848, 18.374719], [0.009498, 3.867455, 19.557189], [2.92593, 1.353698, 0.654838], [2.927363, 3.973306, 1.837307], [1.470097, 1.772751, 3.163901], [1.472696, 4.397784, 4.310191], [0.010022, 3.039723, 14.536268], [1.473554, 0.843399, 13.15572], [1.470501, 3.47619, 12.028495], [0.010741, 1.298794, 10.679949], [2.924688, 3.92236, 9.532078], [1.464928, 1.744964, 8.183531], [1.461875, 4.377754, 7.056307], [2.925407, 2.181431, 5.675758], [2.920893, 5.65954, 15.901835], [2.923492, 8.284573, 17.048125], [1.466226, 6.084018, 18.374719], [1.467659, 8.703626, 19.557189], [4.384091, 6.189869, 0.654838], [4.385524, 8.809476, 1.837307], [2.928257, 6.608922, 3.163901], [2.930856, 9.233954, 4.310191], [1.468182, 7.875893, 14.536268], [2.931714, 5.67957, 13.15572], [2.928662, 8.31236, 12.028495], [1.468901, 6.134964, 10.679949], [4.382848, 8.75853, 9.532078], [2.923088, 6.581134, 8.183531], [2.920035, 9.213925, 7.056307], [4.383567, 7.017601, 5.675758], [4.379053, 0.82337, 15.901835], [4.381652, 3.448402, 17.048125], [2.924386, 1.247848, 18.374719], [2.925819, 3.867455, 19.557189], [5.842251, 1.353698, 0.654838], [5.843684, 3.973306, 1.837307], [4.386417, 1.772751, 3.163901], [4.389017, 4.397784, 4.310191], [2.926343, 3.039723, 14.536268], [4.389874, 0.843399, 13.15572], [4.386822, 3.47619, 12.028495], [2.927061, 1.298794, 10.679949], [5.841008, 3.92236, 9.532078], [4.381248, 1.744964, 8.183531], [4.378195, 4.377754, 7.056307], [5.841727, 2.181431, 5.675758], [5.837213, 5.65954, 15.901835], [5.839812, 8.284573, 17.048125], [4.382546, 6.084018, 18.374719], [4.383979, 8.703626, 19.557189], [7.300411, 6.189869, 0.654838], [7.301844, 8.809476, 1.837307], [5.844578, 6.608922, 3.163901], [5.847177, 9.233954, 4.310191], [4.384503, 7.875893, 14.536268], [5.848035, 5.67957, 13.15572], [5.844982, 8.31236, 12.028495], [4.385221, 6.134964, 10.679949], [7.299168, 8.75853, 9.532078], [5.839408, 6.581134, 8.183531], [5.836355, 9.213925, 7.056307], [7.299887, 7.017601, 5.675758], [7.295373, 0.82337, 15.901835], [7.297973, 3.448402, 17.048125], [5.840706, 1.247848, 18.374719], [5.842139, 3.867455, 19.557189], [0.00961, 1.353698, 0.654838], [0.011043, 3.973306, 1.837307], [7.302738, 1.772751, 3.163901], [7.305337, 4.397784, 4.310191], [5.842663, 3.039723, 14.536268], [7.306195, 0.843399, 13.15572], [7.303142, 3.47619, 12.028495], [5.843382, 1.298794, 10.679949], [0.008368, 3.92236, 9.532078], [7.297568, 1.744964, 8.183531], [7.294516, 4.377754, 7.056307], [0.009086, 2.181431, 5.675758], [0.004572, 5.65954, 15.901835], [0.007172, 8.284573, 17.048125], [7.298866, 6.084018, 18.374719], [7.300299, 8.703626, 19.557189], [1.46777, 6.189869, 0.654838], [1.469203, 8.809476, 1.837307], [0.011937, 6.608922, 3.163901], [0.014536, 9.233954, 4.310191], [7.300823, 7.875893, 14.536268], [0.015394, 5.67957, 13.15572], [0.012341, 8.31236, 12.028495], [7.301542, 6.134964, 10.679949], [1.466528, 8.75853, 9.532078], [0.006767, 6.581134, 8.183531], [0.003715, 9.213925, 7.056307], [1.467247, 7.017601, 5.675758]]}}, {"cell": "Σ11(113) tilt boundary with one B", "site": "interstitial, with like sites only 2.92 Å apart, 6 neighbours at 2.25 Å and the next at 2.89", "energy_from_the_grain_eV": -0.279, "k_mesh": [4, 4, 2], "energy_eV": -1263850.275643125, "stress_GPa": [[1.105, 0.0216, -0.0084], [0.0216, 0.3649, -0.0412], [-0.0084, -0.0412, -0.5584]], "total_site_moment_bohr_magnetons": 0.0, "start_made_by": "relaxation in the learned potential PET-OMat", "start_angstrom": {"symbols": ["Au", "Au", "Au", "Au", "Au", "Au", "Au", "Au", "Au", "Au", "Au", "Au", "Au", "Au", "Au", "Au", "Au", "Au", "Au", "Au", "Au", "Au", "Au", "Au", "Au", "Au", "Au", "Au", "Au", "Au", "Au", "Au", "Au", "Au", "Au", "Au", "Au", "Au", "Au", "Au", "Au", "Au", "Au", "Au", "Au", "Au", "Au", "Au", "Au", "Au", "Au", "Au", "Au", "Au", "Au", "Au", "Au", "Au", "Au", "Au", "Au", "Au", "Au", "Au", "Au", "Au", "Au", "Au", "Au", "Au", "Au", "Au", "Au", "Au", "Au", "Au", "Au", "Au", "Au", "Au", "Au", "Au", "Au", "Au", "Au", "Au", "Au", "Au", "Au", "Au", "Au", "Au", "Au", "Au", "Au", "Au", "B"], "cell": [[8.748961, 0.0, 0.0], [0.0, 9.672341, 0.0], [-1.45816, 0.322411, 20.203903]], "positions": [[1.457573, 0.804501, 15.897561], [1.462082, 3.426605, 17.045583], [0.00756, 1.244604, 18.367329], [0.011965, 3.86469, 19.565096], [2.926753, 1.367592, 0.6466], [2.934106, 3.985238, 1.844626], [1.473326, 1.789163, 3.167478], [1.479308, 4.422608, 4.306641], [0.006841, 3.022926, 14.53632], [1.473486, 0.840707, 13.155681], [1.470217, 3.47243, 12.017715], [0.012128, 1.310002, 10.684558], [2.926534, 3.932108, 9.521515], [1.465717, 1.758684, 8.178194], [1.459491, 4.40037, 7.055173], [2.919333, 2.191333, 5.674299], [2.915675, 5.635881, 15.902158], [2.92037, 8.266367, 17.040687], [1.464071, 6.070101, 18.36302], [1.465853, 8.707705, 19.538048], [4.375227, 6.19637, 0.616021], [4.378054, 8.839147, 1.811517], [2.91614, 6.64505, 3.12208], [2.937474, 9.251477, 4.3066], [1.465139, 7.860491, 14.539553], [2.929886, 5.665958, 13.163648], [2.926274, 8.310734, 12.042438], [1.469363, 6.138925, 10.701101], [4.37323, 8.781727, 9.552794], [2.905094, 6.614785, 8.216734], [2.921912, 9.231404, 7.054894], [4.372254, 7.09405, 5.670844], [4.374118, 0.803007, 15.89943], [4.378706, 3.427106, 17.042857], [2.922821, 1.239585, 18.365661], [2.925811, 3.862121, 19.547522], [5.843166, 1.361531, 0.642988], [5.847175, 3.984387, 1.812008], [4.383806, 1.798003, 3.157676], [4.391144, 4.437473, 4.285134], [2.921894, 3.023298, 14.532576], [4.389226, 0.834791, 13.157555], [4.385535, 3.469237, 12.033254], [2.927787, 1.310559, 10.684244], [5.841271, 3.927245, 9.556226], [4.375324, 1.765808, 8.187874], [4.370586, 4.411622, 7.080554], [5.842144, 2.108454, 5.674731], [5.833246, 5.635384, 15.90287], [5.837325, 8.26577, 17.041871], [4.381983, 6.071764, 18.362002], [4.385061, 8.705856, 19.539461], [7.312905, 6.196782, 0.615827], [7.314967, 8.840711, 1.811318], [5.84971, 6.678683, 3.049897], [5.851328, 9.261813, 4.286734], [4.381875, 7.857706, 14.539445], [5.847892, 5.667044, 13.163143], [5.84528, 8.307881, 12.040723], [4.376047, 6.137265, 10.708228], [7.311364, 8.780892, 9.553093], [5.839649, 6.647328, 8.28044], [5.836348, 9.242092, 7.074502], [7.313163, 7.09375, 5.670503], [7.290152, 0.803452, 15.899948], [7.295797, 3.427344, 17.049353], [5.840386, 1.239771, 18.367041], [5.845076, 3.862432, 19.549357], [0.011312, 1.368053, 0.646704], [0.012421, 3.986061, 1.844665], [7.312407, 1.799167, 3.158992], [7.316847, 4.438819, 4.285694], [5.839492, 3.021066, 14.538681], [7.307132, 0.834733, 13.158264], [7.305093, 3.468524, 12.035143], [5.844845, 1.300516, 10.687837], [0.007374, 3.931671, 9.521975], [7.305329, 1.765578, 8.188029], [7.298625, 4.411617, 7.081867], [0.016512, 2.190931, 5.674508], [0.000286, 5.63519, 15.903908], [0.004755, 8.267594, 17.040018], [7.300932, 6.070513, 18.363377], [7.30465, 8.707976, 19.538183], [1.469765, 6.197216, 0.628005], [1.472317, 8.8409, 1.821556], [0.03368, 6.645391, 3.120662], [0.015884, 9.251215, 4.306333], [7.297348, 7.857924, 14.539842], [0.01642, 5.665325, 13.165112], [0.015148, 8.310047, 12.04312], [7.312395, 6.136033, 10.708271], [1.467629, 8.785444, 9.543829], [0.025724, 6.614756, 8.216653], [0.001608, 9.230508, 7.054799], [1.46847, 7.052977, 5.670912], [5.840107, 5.336562, 5.688642]]}, "relaxed_by_dft_angstrom": {"symbols": ["Au", "Au", "Au", "Au", "Au", "Au", "Au", "Au", "Au", "Au", "Au", "Au", "Au", "Au", "Au", "Au", "Au", "Au", "Au", "Au", "Au", "Au", "Au", "Au", "Au", "Au", "Au", "Au", "Au", "Au", "Au", "Au", "Au", "Au", "Au", "Au", "Au", "Au", "Au", "Au", "Au", "Au", "Au", "Au", "Au", "Au", "Au", "Au", "Au", "Au", "Au", "Au", "Au", "Au", "Au", "Au", "Au", "Au", "Au", "Au", "Au", "Au", "Au", "Au", "Au", "Au", "Au", "Au", "Au", "Au", "Au", "Au", "Au", "Au", "Au", "Au", "Au", "Au", "Au", "Au", "Au", "Au", "Au", "Au", "Au", "Au", "Au", "Au", "Au", "Au", "Au", "Au", "Au", "Au", "Au", "Au", "B"], "cell": [[8.748961, 0.0, 0.0], [0.0, 9.672341, 0.0], [-1.45816, 0.322411, 20.203903]], "positions": [[1.464692, 0.811753, 15.900294], [1.465335, 3.434912, 17.044448], [0.007821, 1.24964, 18.366308], [0.010628, 3.871557, 19.558167], [2.926825, 1.37109, 0.641347], [2.929388, 3.985517, 1.840725], [1.470263, 1.791501, 3.162359], [1.473252, 4.421738, 4.304571], [0.007958, 3.027477, 14.536735], [1.469853, 0.843896, 13.158614], [1.468758, 3.476902, 12.022415], [0.010439, 1.312954, 10.690363], [2.926057, 3.932259, 9.523232], [1.467873, 1.758969, 8.184777], [1.465492, 4.394901, 7.056034], [2.920398, 2.177057, 5.675929], [2.918851, 5.644298, 15.903185], [2.923656, 8.271976, 17.041979], [1.463492, 6.076953, 18.361731], [1.464723, 8.710172, 19.539654], [4.3744, 6.194118, 0.61501], [4.374646, 8.836986, 1.811774], [2.916312, 6.644352, 3.12402], [2.927261, 9.252029, 4.305647], [1.466811, 7.868087, 14.538573], [2.927356, 5.670778, 13.163902], [2.922892, 8.31221, 12.040395], [1.468194, 6.138203, 10.695912], [4.373935, 8.778363, 9.553206], [2.910428, 6.61127, 8.211639], [2.920638, 9.227948, 7.056062], [4.372809, 7.082202, 5.667543], [4.380514, 0.809186, 15.901629], [4.380952, 3.433658, 17.044142], [2.92346, 1.2422, 18.366466], [2.924151, 3.867066, 19.546298], [5.842145, 1.364692, 0.641482], [5.844485, 3.98363, 1.815967], [4.382406, 1.79241, 3.156751], [4.376855, 4.423348, 4.280727], [2.925718, 3.031738, 14.532057], [4.38633, 0.836317, 13.157706], [4.384975, 3.473123, 12.032731], [2.927229, 1.312866, 10.690997], [5.842432, 3.926842, 9.55208], [4.379445, 1.756121, 8.192977], [4.369477, 4.393066, 7.08264], [5.843957, 2.077758, 5.678278], [5.836917, 5.64153, 15.904256], [5.839562, 8.270042, 17.043932], [4.381756, 6.077133, 18.360939], [4.383372, 8.708464, 19.543433], [7.313419, 6.195266, 0.614743], [7.313105, 8.838264, 1.810869], [5.846207, 6.669801, 3.04165], [5.847052, 9.247424, 4.282901], [4.383434, 7.863613, 14.537012], [5.847088, 5.671796, 13.163161], [5.844385, 8.311708, 12.038236], [4.37378, 6.136334, 10.710975], [7.311328, 8.778307, 9.552069], [5.841329, 6.634084, 8.289205], [5.839973, 9.224597, 7.074207], [7.31615, 7.082791, 5.671752], [7.293514, 0.807457, 15.90005], [7.297004, 3.43312, 17.048417], [5.840939, 1.24211, 18.368042], [5.842825, 3.867863, 19.549091], [0.009648, 1.37235, 0.641628], [0.013176, 3.986655, 1.840995], [7.306594, 1.794754, 3.156298], [7.3196, 4.426195, 4.282139], [5.840326, 3.029901, 14.537063], [7.304303, 0.836889, 13.158004], [7.303627, 3.473684, 12.036316], [5.843623, 1.303639, 10.691047], [0.008459, 3.931446, 9.522683], [7.304916, 1.754566, 8.192484], [7.307829, 4.390142, 7.083344], [0.018352, 2.178072, 5.67512], [0.003184, 5.642631, 15.902491], [0.007266, 8.27473, 17.040395], [7.302528, 6.076224, 18.361485], [7.303109, 8.710173, 19.540379], [1.469561, 6.198771, 0.631429], [1.469567, 8.843513, 1.817714], [0.027028, 6.645992, 3.125525], [0.016001, 9.253361, 4.305484], [7.300105, 7.861363, 14.538127], [0.017688, 5.669383, 13.163936], [0.013392, 8.311737, 12.041035], [7.311804, 6.134772, 10.710284], [1.467845, 8.786946, 9.546836], [0.022012, 6.6099, 8.212475], [0.012437, 9.228086, 7.056005], [1.470091, 7.044102, 5.671329], [5.843834, 5.376215, 5.691666]]}}, {"cell": "Σ11(113) tilt boundary with one B", "site": "interstitial, with like sites only 2.92 Å apart, 5 neighbours at 2.12–2.14 Å and the next at 3.41", "energy_from_the_grain_eV": -0.213, "k_mesh": [4, 4, 2], "energy_eV": -1263850.2054173187, "stress_GPa": [[0.7303, 0.0206, -0.0011], [0.0206, -0.0304, -0.0512], [-0.0011, -0.0512, -0.6439]], "total_site_moment_bohr_magnetons": 0.0, "start_made_by": "relaxation in the learned potential PET-OMat", "start_angstrom": {"symbols": ["Au", "Au", "Au", "Au", "Au", "Au", "Au", "Au", "Au", "Au", "Au", "Au", "Au", "Au", "Au", "Au", "Au", "Au", "Au", "Au", "Au", "Au", "Au", "Au", "Au", "Au", "Au", "Au", "Au", "Au", "Au", "Au", "Au", "Au", "Au", "Au", "Au", "Au", "Au", "Au", "Au", "Au", "Au", "Au", "Au", "Au", "Au", "Au", "Au", "Au", "Au", "Au", "Au", "Au", "Au", "Au", "Au", "Au", "Au", "Au", "Au", "Au", "Au", "Au", "Au", "Au", "Au", "Au", "Au", "Au", "Au", "Au", "Au", "Au", "Au", "Au", "Au", "Au", "Au", "Au", "Au", "Au", "Au", "Au", "Au", "Au", "Au", "Au", "Au", "Au", "Au", "Au", "Au", "Au", "Au", "Au", "B"], "cell": [[8.748961, 0.0, 0.0], [0.0, 9.672341, 0.0], [-1.45816, 0.322411, 20.203903]], "positions": [[1.460569, 0.817344, 15.903624], [1.462669, 3.439371, 17.0506], [0.009291, 1.255339, 18.374472], [0.010361, 3.877505, 19.556098], [2.927227, 1.376041, 0.649722], [2.925134, 3.99986, 1.825954], [1.471379, 1.80279, 3.156797], [1.478362, 4.429111, 4.30722], [0.006433, 3.034254, 14.545067], [1.471541, 0.849981, 13.162565], [1.47056, 3.483307, 12.038738], [0.011054, 1.318678, 10.695001], [2.920215, 3.946547, 9.552964], [1.468216, 1.775822, 8.200111], [1.460561, 4.410159, 7.068689], [2.907071, 2.169787, 5.679476], [2.916048, 5.64823, 15.910003], [2.921816, 8.279033, 17.045265], [1.466767, 6.08328, 18.365896], [1.46925, 8.718886, 19.541234], [4.38033, 6.195877, 0.625304], [4.382097, 8.820772, 1.812911], [2.913401, 6.66046, 3.122673], [2.92374, 9.256012, 4.306168], [1.465386, 7.871993, 14.546632], [2.932855, 5.675725, 13.173919], [2.927988, 8.320102, 12.053382], [1.469486, 6.160167, 10.720602], [4.379259, 8.764525, 9.56694], [2.905484, 6.632302, 8.231321], [2.914175, 9.237397, 7.069035], [4.35429, 7.080346, 5.68172], [4.377894, 0.813886, 15.90692], [4.378688, 3.437717, 17.049021], [2.924231, 1.249363, 18.371312], [2.928454, 3.869175, 19.552157], [5.841948, 1.356285, 0.645936], [5.845231, 3.96627, 1.831461], [4.387476, 1.766016, 3.154132], [4.318807, 4.46002, 4.275543], [2.923542, 3.033417, 14.542723], [4.387856, 0.842588, 13.166103], [4.389654, 3.475028, 12.042597], [2.930407, 1.319102, 10.694741], [5.841391, 3.9105, 9.547631], [4.383823, 1.734355, 8.205399], [4.300956, 4.432386, 7.102897], [5.84403, 1.908315, 5.680726], [5.831706, 5.64749, 15.909213], [5.838603, 8.277801, 17.046901], [4.38225, 6.080512, 18.368751], [4.385348, 8.707602, 19.542901], [7.306329, 6.196217, 0.62555], [7.308736, 8.820986, 1.81296], [5.848084, 6.605346, 3.095561], [5.848269, 9.143926, 4.281956], [4.381872, 7.868956, 14.547777], [5.848416, 5.673299, 13.172249], [5.844912, 8.309136, 12.05222], [4.381861, 6.135215, 10.714794], [7.306541, 8.763575, 9.56711], [5.840342, 6.574736, 8.254564], [5.839277, 9.128045, 7.094075], [7.33032, 7.079275, 5.680917], [7.294651, 0.815991, 15.908985], [7.295019, 3.439636, 17.052523], [5.840999, 1.249423, 18.373151], [5.840603, 3.869627, 19.553582], [0.008719, 1.376546, 0.650008], [0.017852, 4.000073, 1.826282], [7.304161, 1.766062, 3.153543], [7.386706, 4.458311, 4.276046], [5.839642, 3.029975, 14.546052], [7.304756, 0.842101, 13.167555], [7.301337, 3.474296, 12.043656], [5.845428, 1.296035, 10.698909], [0.013695, 3.945602, 9.552691], [7.301392, 1.73237, 8.205133], [7.368778, 4.42982, 7.103397], [0.031066, 2.168696, 5.679996], [7.7e-05, 5.649138, 15.910975], [0.00665, 8.280658, 17.046538], [7.297405, 6.083085, 18.365768], [7.302724, 8.719152, 19.541537], [1.468841, 6.217022, 0.61974], [1.470751, 8.849204, 1.818271], [0.033391, 6.660078, 3.123074], [0.023523, 9.255862, 4.306244], [7.298303, 7.869393, 14.549046], [0.014566, 5.675327, 13.174552], [0.011804, 8.31948, 12.053637], [7.306457, 6.134034, 10.714692], [1.46829, 8.79746, 9.560544], [0.025524, 6.630817, 8.230677], [0.01595, 9.23601, 7.069025], [1.468144, 7.047463, 5.678934], [5.839562, 3.94701, 5.683835]]}, "relaxed_by_dft_angstrom": {"symbols": ["Au", "Au", "Au", "Au", "Au", "Au", "Au", "Au", "Au", "Au", "Au", "Au", "Au", "Au", "Au", "Au", "Au", "Au", "Au", "Au", "Au", "Au", "Au", "Au", "Au", "Au", "Au", "Au", "Au", "Au", "Au", "Au", "Au", "Au", "Au", "Au", "Au", "Au", "Au", "Au", "Au", "Au", "Au", "Au", "Au", "Au", "Au", "Au", "Au", "Au", "Au", "Au", "Au", "Au", "Au", "Au", "Au", "Au", "Au", "Au", "Au", "Au", "Au", "Au", "Au", "Au", "Au", "Au", "Au", "Au", "Au", "Au", "Au", "Au", "Au", "Au", "Au", "Au", "Au", "Au", "Au", "Au", "Au", "Au", "Au", "Au", "Au", "Au", "Au", "Au", "Au", "Au", "Au", "Au", "Au", "Au", "B"], "cell": [[8.748961, 0.0, 0.0], [0.0, 9.672341, 0.0], [-1.45816, 0.322411, 20.203903]], "positions": [[1.462546, 0.817964, 15.906838], [1.467539, 3.442229, 17.049181], [0.007581, 1.254242, 18.372661], [0.010165, 3.874312, 19.550662], [2.92844, 1.376662, 0.648035], [2.921963, 3.996824, 1.825795], [1.468877, 1.80846, 3.156869], [1.472384, 4.433556, 4.306608], [0.007031, 3.033852, 14.544764], [1.472295, 0.846901, 13.166945], [1.468367, 3.479239, 12.043486], [0.009075, 1.317732, 10.698736], [2.920482, 3.942858, 9.551099], [1.469529, 1.776303, 8.203263], [1.465666, 4.408987, 7.068796], [2.909096, 2.148381, 5.682256], [2.921447, 5.652145, 15.909933], [2.923237, 8.281152, 17.047393], [1.467396, 6.083105, 18.367484], [1.467529, 8.718378, 19.544173], [4.381107, 6.19586, 0.628696], [4.381565, 8.822585, 1.815596], [2.90836, 6.665846, 3.121114], [2.916505, 9.256292, 4.303956], [1.466707, 7.870811, 14.544072], [2.929767, 5.676367, 13.171102], [2.92757, 8.320105, 12.049526], [1.46865, 6.15329, 10.718413], [4.382624, 8.764892, 9.564011], [2.906567, 6.633252, 8.230378], [2.914819, 9.233688, 7.070114], [4.352813, 7.078411, 5.679559], [4.380755, 0.815103, 15.909731], [4.381314, 3.441007, 17.051127], [2.923727, 1.250889, 18.372177], [2.927926, 3.872099, 19.556497], [5.841371, 1.360099, 0.646558], [5.844624, 3.968138, 1.841467], [4.386921, 1.770359, 3.160214], [4.302171, 4.460115, 4.275524], [2.927108, 3.037526, 14.541856], [4.388416, 0.843703, 13.166906], [4.388642, 3.478936, 12.037541], [2.931597, 1.318648, 10.698201], [5.842183, 3.915359, 9.537994], [4.388232, 1.735288, 8.202773], [4.296247, 4.424205, 7.096717], [5.845384, 1.882283, 5.683349], [5.837728, 5.649397, 15.910002], [5.839124, 8.276886, 17.051004], [4.381905, 6.081474, 18.367954], [4.382533, 8.706973, 19.54679], [7.305521, 6.195736, 0.628198], [7.304009, 8.82192, 1.814239], [5.845881, 6.594018, 3.104045], [5.843104, 9.136305, 4.27616], [4.384546, 7.869551, 14.544536], [5.847284, 5.675426, 13.17031], [5.845039, 8.310351, 12.048584], [4.381207, 6.135929, 10.712374], [7.304505, 8.765555, 9.562933], [5.841282, 6.56355, 8.244918], [5.842753, 9.121534, 7.097737], [7.332293, 7.078335, 5.680025], [7.29477, 0.813752, 15.908476], [7.295907, 3.440356, 17.052107], [5.83989, 1.249848, 18.373849], [5.83916, 3.873697, 19.557731], [0.006106, 1.377955, 0.648152], [0.01882, 3.998631, 1.826669], [7.299287, 1.76986, 3.1587], [7.391819, 4.456018, 4.28051], [5.8406, 3.037169, 14.544452], [7.303902, 0.844727, 13.166542], [7.300259, 3.478325, 12.039518], [5.844014, 1.300125, 10.700404], [0.016258, 3.942039, 9.551947], [7.300187, 1.735204, 8.203948], [7.383587, 4.424944, 7.101953], [0.030107, 2.148546, 5.682924], [0.004737, 5.649645, 15.90993], [0.007951, 8.280288, 17.048767], [7.299709, 6.082777, 18.367598], [7.299497, 8.718076, 19.544808], [1.469167, 6.212006, 0.621357], [1.467895, 8.8537, 1.813747], [0.030499, 6.664827, 3.12315], [0.02147, 9.256551, 4.303565], [7.29976, 7.871096, 14.546855], [0.012379, 5.67622, 13.171725], [0.010878, 8.320285, 12.050093], [7.305244, 6.134929, 10.711475], [1.469226, 8.798851, 9.563777], [0.028095, 6.633804, 8.230311], [0.021336, 9.233987, 7.069811], [1.46859, 7.037652, 5.679558], [5.842901, 4.006033, 5.681131]]}}, {"cell": "Σ11(113) tilt boundary with one B", "site": "interstitial, with like sites only 2.92 Å apart, 6 neighbours at 2.15–2.25 Å and the next at 3.59", "energy_from_the_grain_eV": -0.101, "k_mesh": [4, 4, 2], "energy_eV": -1263850.0867780354, "stress_GPa": [[0.6979, 0.0217, -0.0198], [0.0217, 0.0964, 0.0172], [-0.0198, 0.0172, -0.7459]], "total_site_moment_bohr_magnetons": 0.0, "start_made_by": "relaxation in the learned potential PET-OMat", "start_angstrom": {"symbols": ["Au", "Au", "Au", "Au", "Au", "Au", "Au", "Au", "Au", "Au", "Au", "Au", "Au", "Au", "Au", "Au", "Au", "Au", "Au", "Au", "Au", "Au", "Au", "Au", "Au", "Au", "Au", "Au", "Au", "Au", "Au", "Au", "Au", "Au", "Au", "Au", "Au", "Au", "Au", "Au", "Au", "Au", "Au", "Au", "Au", "Au", "Au", "Au", "Au", "Au", "Au", "Au", "Au", "Au", "Au", "Au", "Au", "Au", "Au", "Au", "Au", "Au", "Au", "Au", "Au", "Au", "Au", "Au", "Au", "Au", "Au", "Au", "Au", "Au", "Au", "Au", "Au", "Au", "Au", "Au", "Au", "Au", "Au", "Au", "Au", "Au", "Au", "Au", "Au", "Au", "Au", "Au", "Au", "Au", "Au", "Au", "B"], "cell": [[8.748961, 0.0, 0.0], [0.0, 9.672341, 0.0], [-1.45816, 0.322411, 20.203903]], "positions": [[1.459727, 0.789631, 15.903215], [1.462622, 3.420386, 17.041819], [0.007312, 1.232004, 18.363], [0.010393, 3.864565, 19.534373], [2.922723, 1.36598, 0.629623], [2.90745, 4.017282, 1.809919], [1.472289, 1.821981, 3.158789], [1.475731, 4.472973, 4.31737], [0.006299, 3.002431, 14.537831], [1.47178, 0.808491, 13.165601], [1.472435, 3.447118, 12.039302], [0.015447, 1.276531, 10.704005], [2.924366, 3.915286, 9.550945], [1.468363, 1.763143, 8.224106], [1.46407, 4.40394, 7.068523], [2.905886, 2.217029, 5.71397], [2.914576, 5.623517, 15.895875], [2.920108, 8.254028, 17.039377], [1.464845, 6.068035, 18.357438], [1.469485, 8.6987, 19.535131], [4.385605, 6.201402, 0.632648], [4.37918, 8.833862, 1.819593], [2.90792, 6.701386, 3.134272], [2.919436, 9.281364, 4.32808], [1.46403, 7.837953, 14.538662], [2.933661, 5.644601, 13.155637], [2.927118, 8.278385, 12.042838], [1.471716, 6.117609, 10.685665], [4.380035, 8.736079, 9.559023], [2.9243, 6.594145, 8.193582], [2.916044, 9.248033, 7.082188], [4.37837, 7.10331, 5.701069], [4.374341, 0.788959, 15.904813], [4.377345, 3.420092, 17.039176], [2.921114, 1.234067, 18.362846], [2.930642, 3.86878, 19.541967], [5.84259, 1.348931, 0.621034], [5.847503, 4.00426, 1.817654], [4.325631, 1.776082, 3.149708], [4.302503, 4.566846, 4.331947], [2.922734, 3.005173, 14.537434], [4.386227, 0.807316, 13.168011], [4.389306, 3.443304, 12.038908], [2.926274, 1.27596, 10.705101], [5.84399, 3.906425, 9.548233], [4.379069, 1.73995, 8.244176], [4.372278, 4.395165, 7.088755], [5.844859, 2.163606, 5.798143], [5.829906, 5.62388, 15.895992], [5.835884, 8.254447, 17.039741], [4.381106, 6.07274, 18.35825], [4.384511, 8.697608, 19.542095], [7.299378, 6.203518, 0.631867], [7.312969, 8.835546, 1.819892], [5.847226, 6.705704, 3.137356], [5.850139, 9.273539, 4.325762], [4.380206, 7.838504, 14.538687], [5.849859, 5.642023, 13.156158], [5.844588, 8.276147, 12.042093], [4.387586, 6.108318, 10.688009], [7.304276, 8.735989, 9.559493], [5.841581, 6.582591, 8.197144], [5.838299, 9.22311, 7.097312], [7.307495, 7.103381, 5.701561], [7.289654, 0.78946, 15.903801], [7.293223, 3.420624, 17.042436], [5.842553, 1.234271, 18.362187], [5.839136, 3.869461, 19.541803], [0.012895, 1.367777, 0.629797], [0.036712, 4.018769, 1.80963], [7.36836, 1.776749, 3.150706], [7.397697, 4.569012, 4.330733], [5.84053, 3.002722, 14.538728], [7.307131, 0.805933, 13.166898], [7.304904, 3.442966, 12.037768], [5.844898, 1.269471, 10.714373], [0.014877, 3.916045, 9.550284], [7.306433, 1.7401, 8.243597], [7.303089, 4.395129, 7.088047], [0.034496, 2.218148, 5.714267], [-0.002302, 5.622081, 15.895552], [0.003484, 8.254176, 17.035582], [7.297089, 6.068218, 18.357314], [7.300866, 8.699567, 19.535228], [1.46798, 6.219633, 0.620497], [1.470774, 8.857395, 1.816859], [0.03774, 6.702911, 3.135557], [0.033627, 9.281865, 4.32917], [7.296216, 7.836972, 14.537958], [0.017474, 5.643272, 13.155655], [0.013087, 8.277702, 12.041964], [7.304106, 6.107893, 10.688178], [1.468071, 8.74758, 9.550548], [0.009888, 6.593984, 8.194206], [0.01066, 9.248251, 7.082932], [1.468539, 7.067125, 5.690895], [5.838415, 3.083827, 3.886151]]}, "relaxed_by_dft_angstrom": {"symbols": ["Au", "Au", "Au", "Au", "Au", "Au", "Au", "Au", "Au", "Au", "Au", "Au", "Au", "Au", "Au", "Au", "Au", "Au", "Au", "Au", "Au", "Au", "Au", "Au", "Au", "Au", "Au", "Au", "Au", "Au", "Au", "Au", "Au", "Au", "Au", "Au", "Au", "Au", "Au", "Au", "Au", "Au", "Au", "Au", "Au", "Au", "Au", "Au", "Au", "Au", "Au", "Au", "Au", "Au", "Au", "Au", "Au", "Au", "Au", "Au", "Au", "Au", "Au", "Au", "Au", "Au", "Au", "Au", "Au", "Au", "Au", "Au", "Au", "Au", "Au", "Au", "Au", "Au", "Au", "Au", "Au", "Au", "Au", "Au", "Au", "Au", "Au", "Au", "Au", "Au", "Au", "Au", "Au", "Au", "Au", "Au", "B"], "cell": [[8.748961, 0.0, 0.0], [0.0, 9.672341, 0.0], [-1.45816, 0.322411, 20.203903]], "positions": [[1.463271, 0.797858, 15.905858], [1.465665, 3.431285, 17.037974], [0.005651, 1.24899, 18.358628], [0.008391, 3.879038, 19.534433], [2.923722, 1.377927, 0.623695], [2.908992, 4.016865, 1.809468], [1.471566, 1.812866, 3.155267], [1.473577, 4.455546, 4.312226], [0.008463, 3.012868, 14.535324], [1.47335, 0.813029, 13.167205], [1.470443, 3.453992, 12.038273], [0.017227, 1.278603, 10.708426], [2.925324, 3.913342, 9.547602], [1.468155, 1.751529, 8.224214], [1.465174, 4.382891, 7.065317], [2.906343, 2.186892, 5.711838], [2.922312, 5.631619, 15.900346], [2.922358, 8.26337, 17.043535], [1.464356, 6.082108, 18.359302], [1.465677, 8.717172, 19.537969], [4.383966, 6.211036, 0.629511], [4.379518, 8.834458, 1.819759], [2.90338, 6.694958, 3.127435], [2.913482, 9.262109, 4.328229], [1.468384, 7.845549, 14.540277], [2.930922, 5.652483, 13.158414], [2.92658, 8.283695, 12.038953], [1.469786, 6.115352, 10.687455], [4.380565, 8.736481, 9.55967], [2.92427, 6.578502, 8.19437], [2.916548, 9.228271, 7.082157], [4.376101, 7.084989, 5.699814], [4.377648, 0.796793, 15.904297], [4.381358, 3.4279, 17.040877], [2.921696, 1.24641, 18.360812], [2.928123, 3.880821, 19.539892], [5.842583, 1.363531, 0.622819], [5.843141, 4.011901, 1.819043], [4.327107, 1.758066, 3.146318], [4.288785, 4.55694, 4.335495], [2.925577, 3.013343, 14.536597], [4.386626, 0.812134, 13.165594], [4.385753, 3.44956, 12.03661], [2.922737, 1.278378, 10.707074], [5.841744, 3.901754, 9.544222], [4.375349, 1.725805, 8.243877], [4.381213, 4.372702, 7.081587], [5.845564, 2.12062, 5.801196], [5.834923, 5.633244, 15.899689], [5.838162, 8.263665, 17.044422], [4.381045, 6.086573, 18.360799], [4.382676, 8.715263, 19.545469], [7.299744, 6.211734, 0.629548], [7.307293, 8.837063, 1.820449], [5.845517, 6.685325, 3.14516], [5.847026, 9.251617, 4.327174], [4.383919, 7.849229, 14.539271], [5.846248, 5.648873, 13.158529], [5.845245, 8.281466, 12.040688], [4.385991, 6.111859, 10.690352], [7.306115, 8.735542, 9.560203], [5.841558, 6.569047, 8.199871], [5.84013, 9.201674, 7.102287], [7.30962, 7.085889, 5.699742], [7.289967, 0.797289, 15.90422], [7.296327, 3.432594, 17.038221], [5.841781, 1.247442, 18.361895], [5.837914, 3.882895, 19.541898], [0.012287, 1.379541, 0.626352], [0.030851, 4.018409, 1.812289], [7.366941, 1.759875, 3.152712], [7.407866, 4.556072, 4.338113], [5.842357, 3.010975, 14.535424], [7.311695, 0.812081, 13.166116], [7.302569, 3.449933, 12.034633], [5.844751, 1.271094, 10.716267], [0.011254, 3.912879, 9.546932], [7.308944, 1.726325, 8.246372], [7.297241, 4.373094, 7.083355], [0.033693, 2.18712, 5.716726], [0.003927, 5.633338, 15.89832], [0.005866, 8.266856, 17.038848], [7.298706, 6.082747, 18.359198], [7.298589, 8.716823, 19.538642], [1.467844, 6.230063, 0.622196], [1.468821, 8.870481, 1.817781], [0.036446, 6.695594, 3.126576], [0.034253, 9.262166, 4.328871], [7.298288, 7.84558, 14.538004], [0.014006, 5.651058, 13.156139], [0.014411, 8.282013, 12.039642], [7.30036, 6.110323, 10.689857], [1.468295, 8.742237, 9.548292], [0.010112, 6.57834, 8.195024], [0.013819, 9.228866, 7.082731], [1.467971, 7.034466, 5.686367], [5.845151, 3.143265, 3.891171]]}}, {"cell": "Σ11(113) tilt boundary with one B", "site": "in place of one Au, 2.1 Å from site 3, with like sites only 2.92 Å apart, 6 neighbours at 2.24–2.27 Å and the next at 2.87", "energy_from_the_grain_eV": 0.14, "k_mesh": [4, 4, 2], "energy_eV": -1250686.369174349, "stress_GPa": [[1.7087, 0.0121, -0.0393], [0.0121, 0.9676, -0.0652], [-0.0393, -0.0652, 0.2235]], "total_site_moment_bohr_magnetons": 0.0, "start_made_by": "relaxation in the learned potential PET-OMat", "start_angstrom": {"symbols": ["Au", "B", "Au", "Au", "Au", "Au", "Au", "Au", "Au", "Au", "Au", "Au", "Au", "Au", "Au", "Au", "Au", "Au", "Au", "Au", "Au", "Au", "Au", "Au", "Au", "Au", "Au", "Au", "Au", "Au", "Au", "Au", "Au", "Au", "Au", "Au", "Au", "Au", "Au", "Au", "Au", "Au", "Au", "Au", "Au", "Au", "Au", "Au", "Au", "Au", "Au", "Au", "Au", "Au", "Au", "Au", "Au", "Au", "Au", "Au", "Au", "Au", "Au", "Au", "Au", "Au", "Au", "Au", "Au", "Au", "Au", "Au", "Au", "Au", "Au", "Au", "Au", "Au", "Au", "Au", "Au", "Au", "Au", "Au", "Au", "Au", "Au", "Au", "Au", "Au", "Au", "Au", "Au", "Au", "Au", "Au"], "cell": [[8.748961, 0.0, 0.0], [0.0, 9.672341, 0.0], [-1.45816, 0.322411, 20.203903]], "positions": [[1.455928, 3.284631, 17.104978], [1.462712, 4.613873, 14.560852], [0.02768, 1.202218, 18.345003], [0.012871, 3.839506, 19.569163], [2.925949, 1.341048, 0.650601], [2.929014, 3.961388, 1.847306], [1.474372, 1.757367, 3.173497], [1.47565, 4.381716, 4.322055], [0.01121, 2.910102, 14.586587], [1.475048, 0.775839, 13.325573], [1.473572, 3.331856, 11.977916], [0.01217, 1.2331, 10.698532], [2.936693, 3.875371, 9.535393], [1.469861, 1.702515, 8.201454], [1.466027, 4.345175, 7.069296], [2.927244, 2.155676, 5.68858], [2.914674, 5.609995, 15.950692], [2.895549, 8.289514, 17.045323], [1.463554, 6.084899, 18.400383], [1.46806, 8.705535, 19.563569], [4.384425, 6.179838, 0.662367], [4.388156, 8.796964, 1.848223], [2.931335, 6.596428, 3.173979], [2.933358, 9.215601, 4.324053], [1.463787, 7.947468, 14.60512], [2.935309, 5.601039, 13.155016], [2.919426, 8.274503, 12.078704], [1.472863, 6.085851, 10.687427], [4.381225, 8.70999, 9.56148], [2.927656, 6.544381, 8.203269], [2.925409, 9.178874, 7.072752], [4.387172, 6.993007, 5.696124], [4.310945, 0.781747, 15.92], [4.387015, 3.38787, 17.093621], [2.900568, 1.202234, 18.343735], [2.921121, 3.840463, 19.569173], [5.843183, 1.335292, 0.679105], [5.842747, 3.964079, 1.850443], [4.386252, 1.756145, 3.172369], [4.391722, 4.381688, 4.321478], [2.9219, 2.908695, 14.587175], [4.377074, 0.799727, 13.183915], [4.411465, 3.410691, 12.023562], [2.932977, 1.232577, 10.698437], [5.845658, 3.884871, 9.532648], [4.389822, 1.705614, 8.190701], [4.381608, 4.352047, 7.066984], [5.840283, 2.158649, 5.686102], [5.828313, 5.616365, 15.935162], [5.836262, 8.266571, 17.055399], [4.381436, 6.052875, 18.388849], [4.377855, 8.692607, 19.554107], [7.29972, 6.184312, 0.655603], [7.302481, 8.795771, 1.846427], [5.846281, 6.597865, 3.174563], [5.85, 9.213508, 4.330931], [4.3786, 7.847962, 14.569746], [5.852491, 5.633243, 13.191023], [5.846923, 8.269834, 12.06413], [4.382522, 6.095055, 10.725442], [7.309439, 8.710512, 9.561202], [5.843703, 6.546706, 8.225735], [5.840673, 9.173714, 7.080986], [7.301172, 6.992365, 5.693904], [7.355843, 0.78159, 15.919708], [7.283457, 3.388467, 17.093111], [5.839518, 1.205205, 18.38673], [5.841493, 3.830387, 19.597575], [0.007496, 1.334127, 0.679739], [0.01527, 3.963179, 1.850437], [7.305752, 1.757806, 3.195886], [7.30877, 4.385195, 4.320121], [5.840843, 2.949736, 14.569527], [7.321973, 0.800024, 13.18358], [7.284224, 3.411279, 12.023527], [5.847194, 1.235017, 10.695268], [0.005425, 3.875274, 9.535057], [7.297605, 1.706274, 8.189654], [7.297823, 4.351672, 7.065846], [0.016784, 2.156802, 5.694739], [-0.005911, 5.609917, 15.949485], [0.026494, 8.287843, 17.046415], [7.294352, 6.051931, 18.389079], [7.306357, 8.691462, 19.554416], [1.467969, 6.178635, 0.660991], [1.470558, 8.796747, 1.846574], [0.01518, 6.596777, 3.170769], [0.016844, 9.213973, 4.325043], [7.298929, 7.848552, 14.569083], [0.019909, 5.60222, 13.154386], [0.025865, 8.274973, 12.078096], [7.312906, 6.095286, 10.724818], [1.470811, 8.712196, 9.554828], [0.009856, 6.544164, 8.201998], [0.006659, 9.178425, 7.073178], [1.469876, 6.993686, 5.688654]]}, "relaxed_by_dft_angstrom": {"symbols": ["Au", "B", "Au", "Au", "Au", "Au", "Au", "Au", "Au", "Au", "Au", "Au", "Au", "Au", "Au", "Au", "Au", "Au", "Au", "Au", "Au", "Au", "Au", "Au", "Au", "Au", "Au", "Au", "Au", "Au", "Au", "Au", "Au", "Au", "Au", "Au", "Au", "Au", "Au", "Au", "Au", "Au", "Au", "Au", "Au", "Au", "Au", "Au", "Au", "Au", "Au", "Au", "Au", "Au", "Au", "Au", "Au", "Au", "Au", "Au", "Au", "Au", "Au", "Au", "Au", "Au", "Au", "Au", "Au", "Au", "Au", "Au", "Au", "Au", "Au", "Au", "Au", "Au", "Au", "Au", "Au", "Au", "Au", "Au", "Au", "Au", "Au", "Au", "Au", "Au", "Au", "Au", "Au", "Au", "Au", "Au"], "cell": [[8.748961, 0.0, 0.0], [0.0, 9.672341, 0.0], [-1.45816, 0.322411, 20.203903]], "positions": [[1.464198, 3.312835, 17.123643], [1.466352, 4.615812, 14.55588], [0.02911, 1.190868, 18.33556], [0.005644, 3.829858, 19.573262], [2.9261, 1.328695, 0.644552], [2.928076, 3.9526, 1.849216], [1.472288, 1.761237, 3.163935], [1.474611, 4.384161, 4.320949], [0.016207, 2.906537, 14.608412], [1.47241, 0.795869, 13.308988], [1.470746, 3.348941, 11.983194], [0.007142, 1.239161, 10.700664], [2.934234, 3.877999, 9.539879], [1.469223, 1.700586, 8.206515], [1.466999, 4.340583, 7.072498], [2.927299, 2.160005, 5.689748], [2.918761, 5.641263, 15.951967], [2.897714, 8.295464, 17.059929], [1.463356, 6.073367, 18.407453], [1.466469, 8.692958, 19.572676], [4.384992, 6.167545, 0.669282], [4.386577, 8.792759, 1.85032], [2.930162, 6.595324, 3.178283], [2.931597, 9.223216, 4.323175], [1.467684, 8.02667, 14.613982], [2.935571, 5.618801, 13.156061], [2.913326, 8.279716, 12.06816], [1.470846, 6.092032, 10.692502], [4.379324, 8.704051, 9.549702], [2.925868, 6.543311, 8.20253], [2.927551, 9.182671, 7.073117], [4.386202, 6.987433, 5.695196], [4.315491, 0.779246, 15.920288], [4.385683, 3.390641, 17.08071], [2.901342, 1.192827, 18.336897], [2.923706, 3.831136, 19.572582], [5.844134, 1.326669, 0.668109], [5.844999, 3.954339, 1.84745], [4.386549, 1.758436, 3.167356], [4.393554, 4.380463, 4.321682], [2.918573, 2.910489, 14.610468], [4.380297, 0.792447, 13.186073], [4.404239, 3.406044, 12.035936], [2.933029, 1.239013, 10.703325], [5.84488, 3.879265, 9.542768], [4.39049, 1.705311, 8.198159], [4.383267, 4.346088, 7.070818], [5.843313, 2.154649, 5.688803], [5.835508, 5.619826, 15.930192], [5.838697, 8.261008, 17.055184], [4.381594, 6.04746, 18.387328], [4.378211, 8.676894, 19.564034], [7.298332, 6.169253, 0.662446], [7.302445, 8.791831, 1.845851], [5.845369, 6.59762, 3.176703], [5.847914, 9.218056, 4.325995], [4.379249, 7.859269, 14.562976], [5.847375, 5.63136, 13.185708], [5.844507, 8.261935, 12.052058], [4.381148, 6.08905, 10.721037], [7.308159, 8.702641, 9.55013], [5.843851, 6.540162, 8.213601], [5.841678, 9.17155, 7.073641], [7.30439, 6.99363, 5.691326], [7.359784, 0.776979, 15.921116], [7.290355, 3.388665, 17.080256], [5.839392, 1.191963, 18.381635], [5.838954, 3.822832, 19.575492], [0.007005, 1.326544, 0.665719], [0.008743, 3.955966, 1.848083], [7.304604, 1.759551, 3.187518], [7.30845, 4.385553, 4.321448], [5.843186, 2.953478, 14.563147], [7.315789, 0.791233, 13.186667], [7.288809, 3.405499, 12.032838], [5.845246, 1.223168, 10.697811], [0.005779, 3.880506, 9.538622], [7.297246, 1.704732, 8.195687], [7.296355, 4.346707, 7.069026], [0.015568, 2.159965, 5.694147], [0.00205, 5.636987, 15.950712], [0.032554, 8.293268, 17.058832], [7.293351, 6.047539, 18.386888], [7.30345, 8.675528, 19.563167], [1.466055, 6.168157, 0.668554], [1.469968, 8.794199, 1.849716], [0.014638, 6.598456, 3.173743], [0.017978, 9.222386, 4.32433], [7.30476, 7.856973, 14.563305], [0.009403, 5.617868, 13.153954], [0.028234, 8.279238, 12.068806], [7.309098, 6.090452, 10.721066], [1.468869, 8.716341, 9.551518], [0.011235, 6.541386, 8.198098], [0.007852, 9.180392, 7.072023], [1.472928, 6.992294, 5.691452]]}}, {"cell": "clean Σ5(100) twist boundary", "k_mesh": [4, 4, 2], "energy_eV": -1316346.947718376, "stress_GPa": [[1.8846, -0.038, -0.0541], [-0.038, 1.7833, 0.018], [-0.0541, 0.018, 0.1908]], "total_site_moment_bohr_magnetons": 0.0, "start_made_by": "relaxation in the learned potential PET-OMat", "start_angstrom": {"symbols": ["Au", "Au", "Au", "Au", "Au", "Au", "Au", "Au", "Au", "Au", "Au", "Au", "Au", "Au", "Au", "Au", "Au", "Au", "Au", "Au", "Au", "Au", "Au", "Au", "Au", "Au", "Au", "Au", "Au", "Au", "Au", "Au", "Au", "Au", "Au", "Au", "Au", "Au", "Au", "Au", "Au", "Au", "Au", "Au", "Au", "Au", "Au", "Au", "Au", "Au", "Au", "Au", "Au", "Au", "Au", "Au", "Au", "Au", "Au", "Au", "Au", "Au", "Au", "Au", "Au", "Au", "Au", "Au", "Au", "Au", "Au", "Au", "Au", "Au", "Au", "Au", "Au", "Au", "Au", "Au", "Au", "Au", "Au", "Au", "Au", "Au", "Au", "Au", "Au", "Au", "Au", "Au", "Au", "Au", "Au", "Au", "Au", "Au", "Au", "Au"], "cell": [[8.748961, -2.91632, 0.0], [2.91632, 8.748961, 0.0], [1.749792, -0.583264, 21.268301]], "positions": [[10.52832, 2.248546, 17.20622], [4.685574, 2.324675, 16.860195], [4.673985, 5.31329, 17.206249], [7.675675, 2.337467, 17.205697], [10.43812, -0.601266, 17.205359], [11.928068, 3.802462, 19.191777], [6.127068, 3.735578, 19.197805], [9.05504, 0.870618, 19.289798], [3.24663, 0.924336, 19.188972], [3.276237, 3.7679, 19.193999], [0.018773, 0.001207, 0.010574], [10.527249, -0.582976, 21.277035], [10.520151, 2.338549, 21.267928], [2.93247, 2.913242, 0.02152], [2.925372, 5.834768, 0.012413], [1.524553, 1.449329, 2.097671], [10.176384, 1.483891, 2.09545], [10.205991, 4.327455, 2.100476], [4.397581, 4.381173, 1.99965], [7.325553, 1.516214, 2.091643], [2.9243, 3.003246, 4.083229], [3.014501, 5.853057, 4.08409], [5.776946, 2.914324, 4.083752], [8.778636, -0.061499, 4.0832], [8.767047, 2.927117, 4.429254], [2.695462, 1.97962, 14.71824], [10.855504, 3.252784, 14.71735], [4.333188, 4.31359, 14.71738], [6.668658, 2.67314, 14.717902], [9.053063, 0.868845, 15.063404], [4.685056, 2.32728, 12.633801], [4.145741, 6.396571, 12.731822], [9.364015, -1.114792, 12.734627], [8.74641, 2.862464, 12.725794], [11.046468, 1.177823, 12.729601], [9.642631, -3.206745, 10.644724], [9.058894, 0.871101, 10.633778], [2.635133, 2.047729, 10.646564], [10.817488, 3.204062, 10.642885], [4.393726, 4.380691, 10.655671], [8.767564, 2.924512, 8.655648], [2.406153, 4.073968, 8.559848], [4.706211, 2.389328, 8.563655], [4.088606, 6.366584, 8.554822], [9.30688, -1.14478, 8.557627], [10.757159, 3.272172, 6.571209], [4.399557, 4.382946, 6.226045], [6.783963, 2.578652, 6.571547], [9.119432, 0.938202, 6.572069], [2.597117, 1.999008, 6.572098], [4.695679, -0.667775, 17.20622], [10.518215, 5.240995, 16.860195], [7.590305, -0.519351, 17.206249], [1.843034, -0.578853, 17.205697], [7.521799, 5.231375, 17.205359], [6.095427, 0.886142, 19.191777], [9.043388, -2.097063, 19.197805], [6.138719, 6.703259, 19.289798], [9.079271, 3.840657, 19.188972], [9.108878, 6.684221, 19.193999], [5.851414, 2.917528, 0.010574], [7.610928, 5.249665, 21.277035], [4.68751, -0.577771, 21.267928], [8.765111, 5.829563, 0.02152], [5.841692, 0.002127, 0.012413], [7.357194, 4.36565, 2.097671], [4.343743, -1.432429, 2.09545], [4.37335, 1.411135, 2.100476], [7.313901, -1.451468, 1.99965], [4.409232, 7.348855, 2.091643], [8.756941, 5.919566, 4.083229], [5.930821, 0.020416, 4.08409], [11.609587, 5.830644, 4.083752], [5.862316, 5.771142, 4.0832], [2.934406, 0.010796, 4.429254], [8.528103, 4.89594, 14.71824], [5.022863, 0.336463, 14.71735], [7.249509, -1.519051, 14.71738], [9.584978, -3.159501, 14.717902], [6.136743, 6.701486, 15.063404], [10.517697, 5.2436, 12.633801], [7.062061, 0.56393, 12.731822], [6.447695, 4.717849, 12.734627], [2.913769, -0.053857, 12.725794], [5.213827, -1.738497, 12.729601], [6.72631, 2.625896, 10.644724], [6.142574, 6.703742, 10.633778], [8.467774, 4.96405, 10.646564], [4.984847, 0.287742, 10.642885], [7.310047, -1.45195, 10.655671], [2.934923, 0.008191, 8.655648], [5.322473, -1.758673, 8.559848], [10.538852, 5.305648, 8.563655], [7.004926, 0.533943, 8.554822], [6.39056, 4.687861, 8.557627], [4.924518, 0.355851, 6.571209], [7.315878, -1.449695, 6.226045], [3.867642, 8.411293, 6.571547], [6.203112, 6.770843, 6.572069], [8.429758, 4.915328, 6.572098]]}, "relaxed_by_dft_angstrom": {"symbols": ["Au", "Au", "Au", "Au", "Au", "Au", "Au", "Au", "Au", "Au", "Au", "Au", "Au", "Au", "Au", "Au", "Au", "Au", "Au", "Au", "Au", "Au", "Au", "Au", "Au", "Au", "Au", "Au", "Au", "Au", "Au", "Au", "Au", "Au", "Au", "Au", "Au", "Au", "Au", "Au", "Au", "Au", "Au", "Au", "Au", "Au", "Au", "Au", "Au", "Au", "Au", "Au", "Au", "Au", "Au", "Au", "Au", "Au", "Au", "Au", "Au", "Au", "Au", "Au", "Au", "Au", "Au", "Au", "Au", "Au", "Au", "Au", "Au", "Au", "Au", "Au", "Au", "Au", "Au", "Au", "Au", "Au", "Au", "Au", "Au", "Au", "Au", "Au", "Au", "Au", "Au", "Au", "Au", "Au", "Au", "Au", "Au", "Au", "Au", "Au"], "cell": [[8.748961, -2.91632, 0.0], [2.91632, 8.748961, 0.0], [1.749792, -0.583264, 21.268301]], "positions": [[10.526207, 2.264002, 17.208182], [4.684093, 2.327112, 16.847706], [4.674184, 5.304876, 17.207951], [7.659124, 2.337966, 17.210229], [10.451172, -0.59909, 17.207412], [11.932421, 3.810074, 19.191038], [6.125629, 3.748337, 19.205041], [9.05925, 0.8701, 19.289341], [3.245659, 0.915497, 19.188831], [3.271506, 3.769402, 19.191925], [0.018774, 0.001207, 0.010574], [10.532606, -0.584734, 21.27878], [10.524332, 2.340078, 21.271041], [2.928289, 2.911713, 0.018408], [2.920015, 5.836526, 0.010669], [1.5202, 1.441717, 2.098411], [10.181115, 1.48239, 2.097524], [10.206961, 4.336295, 2.100617], [4.393371, 4.381691, 2.000107], [7.326992, 1.503454, 2.084407], [2.926414, 2.98779, 4.081267], [3.001449, 5.850881, 4.082037], [5.793497, 2.913825, 4.07922], [8.778437, -0.053084, 4.081498], [8.768527, 2.92468, 4.441743], [2.686326, 1.989192, 14.716188], [10.850295, 3.246172, 14.715649], [4.344153, 4.324686, 14.715418], [6.682198, 2.663608, 14.71337], [9.05571, 0.869907, 15.075893], [4.681378, 2.329391, 12.634258], [4.146825, 6.405272, 12.732562], [9.359488, -1.122446, 12.734768], [8.755216, 2.871808, 12.718558], [11.051153, 1.176186, 12.731675], [9.642631, -3.206745, 10.644724], [9.061322, 0.867369, 10.63689], [2.629792, 2.049537, 10.64482], [10.822828, 3.202255, 10.644629], [4.391299, 4.384423, 10.652558], [8.771243, 2.922401, 8.655191], [2.401467, 4.075605, 8.557774], [4.697404, 2.379983, 8.570891], [4.093133, 6.374237, 8.554681], [9.305796, -1.153481, 8.556887], [10.766295, 3.262599, 6.573261], [4.396911, 4.381885, 6.213555], [6.770423, 2.588183, 6.576078], [9.108468, 0.927105, 6.574031], [2.602325, 2.005619, 6.5738], [4.693566, -0.652319, 17.208182], [10.516734, 5.243432, 16.847706], [7.590505, -0.527765, 17.207951], [1.826484, -0.578354, 17.210229], [7.534852, 5.233551, 17.207412], [6.09978, 0.893754, 19.191038], [9.041949, -2.084303, 19.205041], [6.142929, 6.702741, 19.289341], [9.0783, 3.831817, 19.188831], [9.104147, 6.685722, 19.191925], [5.851414, 2.917528, 0.010574], [7.616285, 5.247906, 21.27878], [4.691691, -0.576242, 21.271041], [8.760929, 5.828033, 0.018408], [5.836336, 0.003885, 0.010669], [7.352841, 4.358038, 2.098411], [4.348474, -1.433931, 2.097524], [4.374321, 1.419974, 2.100617], [7.309692, -1.450949, 2.000107], [4.410671, 7.336095, 2.084407], [8.759055, 5.90411, 4.081267], [5.917769, 0.018241, 4.082037], [11.626137, 5.830146, 4.07922], [5.862116, 5.779556, 4.081498], [2.935887, 0.008359, 4.441743], [8.518966, 4.905513, 14.716188], [5.017655, 0.329852, 14.715649], [7.260473, -1.507954, 14.715418], [9.598518, -3.169032, 14.71337], [6.139389, 6.702547, 15.075893], [10.514018, 5.245711, 12.634258], [7.063145, 0.572632, 12.732562], [6.443167, 4.710195, 12.734768], [2.922576, -0.044512, 12.718558], [5.218513, -1.740134, 12.731675], [6.72631, 2.625896, 10.644724], [6.145001, 6.700009, 10.63689], [8.462433, 4.965857, 10.64482], [4.990188, 0.285934, 10.644629], [7.307619, -1.448218, 10.652558], [2.938603, 0.00608, 8.655191], [5.317788, -1.757035, 8.557774], [10.530045, 5.296304, 8.570891], [7.009453, 0.541597, 8.554681], [6.389475, 4.67916, 8.556887], [4.933654, 0.346279, 6.573261], [7.313232, -1.450756, 6.213555], [3.854103, 8.420824, 6.576078], [6.192147, 6.759746, 6.574031], [8.434966, 4.92194, 6.5738]]}}, {"cell": "Σ5(100) twist boundary with one B", "site": "interstitial, with like sites only 3.18 Å apart, 6 neighbours at 2.20–2.30 Å and the next at 3.06", "energy_from_the_grain_eV": -0.482, "k_mesh": [4, 4, 2], "energy_eV": -1316502.3277645782, "stress_GPa": [[1.2441, -0.0522, 0.1696], [-0.0522, 1.234, 0.0983], [0.1696, 0.0983, -0.3312]], "total_site_moment_bohr_magnetons": 0.0, "start_made_by": "relaxation in the learned potential PET-OMat", "start_angstrom": {"symbols": ["Au", "Au", "Au", "Au", "Au", "Au", "Au", "Au", "Au", "Au", "Au", "Au", "Au", "Au", "Au", "Au", "Au", "Au", "Au", "Au", "Au", "Au", "Au", "Au", "Au", "Au", "Au", "Au", "Au", "Au", "Au", "Au", "Au", "Au", "Au", "Au", "Au", "Au", "Au", "Au", "Au", "Au", "Au", "Au", "Au", "Au", "Au", "Au", "Au", "Au", "Au", "Au", "Au", "Au", "Au", "Au", "Au", "Au", "Au", "Au", "Au", "Au", "Au", "Au", "Au", "Au", "Au", "Au", "Au", "Au", "Au", "Au", "Au", "Au", "Au", "Au", "Au", "Au", "Au", "Au", "Au", "Au", "Au", "Au", "Au", "Au", "Au", "Au", "Au", "Au", "Au", "Au", "Au", "Au", "Au", "Au", "Au", "Au", "Au", "Au", "B"], "cell": [[8.748961, -2.91632, 0.0], [2.91632, 8.748961, 0.0], [1.749792, -0.583264, 21.268301]], "positions": [[10.611288, 2.266258, 17.204303], [4.704657, 2.326791, 16.853534], [4.76074, 5.309955, 17.20376], [7.733134, 2.378718, 17.186109], [10.504881, -0.575035, 17.225781], [12.028659, 3.837245, 19.167052], [6.21785, 3.774176, 19.200852], [9.130757, 0.895925, 19.278076], [3.325682, 0.928511, 19.182733], [3.36681, 3.789633, 19.18277], [0.117434, 0.030128, 0.012641], [10.644576, -0.575789, 21.24515], [10.654251, 2.376265, 21.223201], [3.037886, 2.936653, 0.006295], [3.05112, 5.863277, 0.002393], [1.633636, 1.483874, 2.11065], [10.35333, 1.51545, 2.045518], [10.349376, 4.371536, 2.077884], [4.522967, 4.409074, 2.022092], [7.446696, 1.497407, 1.931313], [3.11436, 2.985495, 4.076757], [3.130063, 5.914951, 4.135922], [6.026809, 2.936097, 4.000218], [8.924822, 0.027532, 4.027439], [8.951007, 3.013188, 4.298714], [2.631993, 1.965839, 14.713785], [10.784515, 3.245425, 14.70682], [4.271814, 4.314047, 14.744177], [6.633318, 2.638288, 14.72835], [9.043301, 0.864049, 15.074147], [4.611871, 2.322538, 12.649754], [4.077881, 6.383081, 12.746066], [9.273768, -1.137195, 12.759087], [8.675484, 2.850834, 12.719799], [10.974762, 1.160129, 12.749227], [9.551873, -3.233776, 10.665127], [8.964009, 0.850557, 10.645915], [2.514766, 2.028304, 10.682465], [10.715858, 3.180807, 10.656433], [4.27055, 4.362243, 10.67549], [8.662853, 2.916853, 8.651068], [2.244524, 4.047728, 8.541048], [4.511135, 2.340966, 8.630172], [3.96594, 6.343299, 8.600672], [9.208191, -1.182205, 8.578162], [10.68011, 3.241292, 6.574086], [4.300072, 4.379871, 6.259972], [6.52551, 2.55772, 6.662798], [8.905111, 0.901231, 6.606127], [2.456944, 2.010974, 6.525635], [4.762971, -0.629887, 17.209678], [10.543089, 5.247059, 16.852688], [7.654139, -0.507474, 17.204429], [1.890199, -0.550919, 17.187262], [7.607365, 5.276827, 17.227185], [6.181156, 0.928003, 19.17874], [9.11615, -2.067748, 19.198158], [6.21942, 6.735782, 19.288034], [9.171247, 3.861188, 19.168771], [9.179368, 6.723893, 19.198179], [5.954284, 2.972258, -0.02814], [7.725518, 5.303166, 21.285334], [4.777368, -0.542988, 21.284621], [8.864599, 5.863727, -0.00026], [5.912429, 0.02124, -0.010345], [7.477096, 4.424958, 2.022366], [4.458576, -1.355388, 2.161776], [4.498644, 1.460659, 2.072945], [7.390736, -1.420234, 1.993242], [4.52413, 7.360202, 2.099297], [8.862656, 5.915325, 4.082708], [6.020556, 0.044817, 4.185225], [11.712345, 5.914659, 4.062911], [5.985048, 5.771932, 4.094533], [2.935973, -0.011324, 4.452765], [8.466167, 4.878466, 14.71252], [4.955377, 0.326256, 14.704013], [7.19166, -1.51549, 14.743366], [9.551248, -3.188608, 14.727324], [6.132416, 6.69273, 15.075456], [10.451276, 5.236867, 12.648375], [6.987643, 0.551357, 12.731319], [6.360615, 4.684545, 12.755401], [2.847936, -0.069787, 12.727921], [5.149891, -1.769234, 12.750449], [6.625064, 2.604111, 10.655625], [6.052648, 6.660923, 10.655268], [8.369664, 4.935097, 10.669858], [4.878305, 0.25205, 10.677308], [7.21561, -1.481097, 10.669342], [2.820238, -0.018789, 8.679751], [5.195647, -1.811266, 8.586603], [10.413299, 5.258448, 8.588075], [6.864826, 0.502825, 8.621994], [6.269576, 4.626511, 8.591387], [4.770808, 0.257481, 6.617076], [7.23178, -1.586299, 6.316747], [3.759569, 8.389685, 6.602427], [6.034049, 6.704746, 6.623211], [8.284341, 4.890147, 6.541194], [7.493713, 1.49198, 4.973064]]}, "relaxed_by_dft_angstrom": {"symbols": ["Au", "Au", "Au", "Au", "Au", "Au", "Au", "Au", "Au", "Au", "Au", "Au", "Au", "Au", "Au", "Au", "Au", "Au", "Au", "Au", "Au", "Au", "Au", "Au", "Au", "Au", "Au", "Au", "Au", "Au", "Au", "Au", "Au", "Au", "Au", "Au", "Au", "Au", "Au", "Au", "Au", "Au", "Au", "Au", "Au", "Au", "Au", "Au", "Au", "Au", "Au", "Au", "Au", "Au", "Au", "Au", "Au", "Au", "Au", "Au", "Au", "Au", "Au", "Au", "Au", "Au", "Au", "Au", "Au", "Au", "Au", "Au", "Au", "Au", "Au", "Au", "Au", "Au", "Au", "Au", "Au", "Au", "Au", "Au", "Au", "Au", "Au", "Au", "Au", "Au", "Au", "Au", "Au", "Au", "Au", "Au", "Au", "Au", "Au", "Au", "B"], "cell": [[8.748961, -2.91632, 0.0], [2.91632, 8.748961, 0.0], [1.749792, -0.583264, 21.268301]], "positions": [[10.607103, 2.273471, 17.21357], [4.713173, 2.331631, 16.851371], [4.749799, 5.320907, 17.202331], [7.730963, 2.379293, 17.190999], [10.511448, -0.566529, 17.228326], [12.032232, 3.839049, 19.174658], [6.211688, 3.775698, 19.197643], [9.131239, 0.900427, 19.287133], [3.334442, 0.931177, 19.177099], [3.367909, 3.789418, 19.185759], [0.122251, 0.032276, 0.006923], [10.643108, -0.57876, 21.247848], [10.649011, 2.375377, 21.228404], [3.034974, 2.933382, 0.01191], [3.047187, 5.863184, 0.00247], [1.631767, 1.47556, 2.106464], [10.334365, 1.51766, 2.047267], [10.344672, 4.379781, 2.072009], [4.512543, 4.411547, 2.0223], [7.425416, 1.503936, 1.930464], [3.084478, 3.00064, 4.081358], [3.128406, 5.912551, 4.130475], [5.989851, 2.944362, 4.018312], [8.913261, 0.011707, 4.023072], [8.956736, 3.021935, 4.285024], [2.629321, 1.967377, 14.714021], [10.785371, 3.243397, 14.71166], [4.275961, 4.313387, 14.740989], [6.63574, 2.636889, 14.726481], [9.043379, 0.866919, 15.076882], [4.609198, 2.32046, 12.647871], [4.067531, 6.383778, 12.741391], [9.265073, -1.137307, 12.765047], [8.673433, 2.847462, 12.720516], [10.970623, 1.159173, 12.750481], [9.544406, -3.233541, 10.666807], [8.967891, 0.847494, 10.647535], [2.516414, 2.025995, 10.689435], [10.71148, 3.180951, 10.652456], [4.274087, 4.366487, 10.680246], [8.661927, 2.906027, 8.644554], [2.262703, 4.046147, 8.55182], [4.529595, 2.3441, 8.639654], [3.973146, 6.343383, 8.594712], [9.212737, -1.191166, 8.583329], [10.676761, 3.236779, 6.572728], [4.310815, 4.386569, 6.260391], [6.543968, 2.554752, 6.668343], [8.937678, 0.872167, 6.605476], [2.482223, 2.005284, 6.540639], [4.776321, -0.636351, 17.204272], [10.545863, 5.249537, 16.85495], [7.666358, -0.506647, 17.205817], [1.900052, -0.541122, 17.182162], [7.595501, 5.271356, 17.221995], [6.182483, 0.925963, 19.174787], [9.124617, -2.06756, 19.194429], [6.222343, 6.73854, 19.28228], [9.171669, 3.86371, 19.171351], [9.18665, 6.714107, 19.185841], [5.938584, 2.974372, -0.020739], [7.71993, 5.296178, 21.275222], [4.78248, -0.549371, 21.274502], [8.863309, 5.864071, 0.002631], [5.90672, 0.019349, -0.016283], [7.470041, 4.413237, 2.030496], [4.457184, -1.367708, 2.149319], [4.488146, 1.449904, 2.088486], [7.388984, -1.413874, 1.991494], [4.522744, 7.360474, 2.091123], [8.858988, 5.926564, 4.07943], [6.027424, 0.046905, 4.191816], [11.705275, 5.903439, 4.062567], [5.980958, 5.782118, 4.089453], [2.954197, 0.001169, 4.440199], [8.4653, 4.875568, 14.713352], [4.95104, 0.328774, 14.701682], [7.181213, -1.515263, 14.746228], [9.543362, -3.18839, 14.727833], [6.127304, 6.694377, 15.071082], [10.440944, 5.232373, 12.650469], [6.981322, 0.550297, 12.729482], [6.358169, 4.686513, 12.755481], [2.840035, -0.069293, 12.729489], [5.142659, -1.768953, 12.748196], [6.626678, 2.604507, 10.657037], [6.050942, 6.66843, 10.657073], [8.365816, 4.933309, 10.665151], [4.880218, 0.250337, 10.671992], [7.212803, -1.484459, 10.672404], [2.819785, -0.017245, 8.683206], [5.204904, -1.809355, 8.584396], [10.418857, 5.251472, 8.581803], [6.881478, 0.499696, 8.618931], [6.271955, 4.639653, 8.593474], [4.780943, 0.268062, 6.622725], [7.227887, -1.601623, 6.326015], [3.773838, 8.386357, 6.592977], [6.055464, 6.717378, 6.61638], [8.285657, 4.880243, 6.536043], [7.502496, 1.509843, 4.987558]]}}, {"cell": "Σ5(100) twist boundary with one B", "site": "interstitial, with like sites only 3.03 Å apart, 6 neighbours at 2.19–2.39 Å and the next at 3.10", "energy_from_the_grain_eV": -0.398, "k_mesh": [4, 4, 2], "energy_eV": -1316502.2466380955, "stress_GPa": [[1.1076, -0.0079, -0.1712], [-0.0079, 1.1104, 0.1535], [-0.1712, 0.1535, -0.2384]], "total_site_moment_bohr_magnetons": 0.0, "start_made_by": "relaxation in the learned potential PET-OMat", "start_angstrom": {"symbols": ["Au", "Au", "Au", "Au", "Au", "Au", "Au", "Au", "Au", "Au", "Au", "Au", "Au", "Au", "Au", "Au", "Au", "Au", "Au", "Au", "Au", "Au", "Au", "Au", "Au", "Au", "Au", "Au", "Au", "Au", "Au", "Au", "Au", "Au", "Au", "Au", "Au", "Au", "Au", "Au", "Au", "Au", "Au", "Au", "Au", "Au", "Au", "Au", "Au", "Au", "Au", "Au", "Au", "Au", "Au", "Au", "Au", "Au", "Au", "Au", "Au", "Au", "Au", "Au", "Au", "Au", "Au", "Au", "Au", "Au", "Au", "Au", "Au", "Au", "Au", "Au", "Au", "Au", "Au", "Au", "Au", "Au", "Au", "Au", "Au", "Au", "Au", "Au", "Au", "Au", "Au", "Au", "Au", "Au", "Au", "Au", "Au", "Au", "Au", "Au", "B"], "cell": [[8.748961, -2.91632, 0.0], [2.91632, 8.748961, 0.0], [1.749792, -0.583264, 21.268301]], "positions": [[10.481054, 2.31233, 17.218944], [4.680195, 2.353772, 16.849952], [4.630216, 5.364463, 17.179144], [7.638077, 2.398538, 17.216311], [10.424421, -0.542808, 17.195826], [11.898015, 3.870567, 19.171691], [6.077353, 3.813899, 19.18213], [9.016505, 0.920986, 19.286014], [3.197349, 0.988054, 19.187902], [3.229996, 3.833748, 19.184575], [-0.026599, 0.079218, -0.015071], [10.458825, -0.511826, 21.289779], [10.472816, 2.409456, 21.259324], [2.856771, 2.991366, 0.00089], [2.86655, 5.918284, -0.016105], [1.427136, 1.525738, 2.125985], [10.146823, 1.549751, 2.066682], [10.161382, 4.412773, 2.094396], [4.312437, 4.469842, 1.990491], [7.245369, 1.634513, 2.08205], [2.738229, 3.086723, 4.154047], [3.016714, 5.949999, 4.092846], [5.607329, 3.05605, 4.071563], [8.609043, -0.002828, 4.098852], [8.915837, 3.010774, 4.40532], [2.717555, 1.946402, 14.73983], [10.903837, 3.207142, 14.716785], [4.395758, 4.287879, 14.714738], [6.712229, 2.615411, 14.699113], [9.073122, 0.869754, 15.068334], [4.722656, 2.279169, 12.640835], [4.196248, 6.350686, 12.732351], [9.409464, -1.166238, 12.743088], [8.80723, 2.821313, 12.725953], [11.102204, 1.123364, 12.741154], [9.701536, -3.27497, 10.677772], [9.132586, 0.805613, 10.641049], [2.696504, 1.978388, 10.663513], [10.872797, 3.134709, 10.652282], [4.459898, 4.31544, 10.65678], [8.808386, 2.837456, 8.637727], [2.496531, 3.992582, 8.597385], [4.803202, 2.275634, 8.574237], [4.170871, 6.315135, 8.586309], [9.393686, -1.245516, 8.58573], [10.826622, 3.212623, 6.63007], [4.38194, 4.40406, 6.250226], [6.849821, 2.43312, 6.465808], [9.29022, 0.797005, 6.603678], [2.755956, 1.914651, 6.594696], [4.656002, -0.598746, 17.219329], [10.516352, 5.267323, 16.849243], [7.547129, -0.464478, 17.183882], [1.810755, -0.517223, 17.207564], [7.511481, 5.291242, 17.193468], [6.060737, 0.960836, 19.183518], [9.000427, -2.015914, 19.183037], [6.105818, 6.760452, 19.27058], [9.037943, 3.901281, 19.182985], [9.075481, 6.75635, 19.182668], [5.791248, 2.994748, -0.008398], [7.557856, 5.321044, 21.247693], [4.637308, -0.4963, 21.24796], [8.725123, 5.900825, -0.018402], [5.788546, 0.088276, 0.017494], [7.29232, 4.478075, 2.045739], [4.293732, -1.360571, 2.056305], [4.242707, 1.531058, 2.065067], [7.242437, -1.425073, 1.990164], [4.348913, 7.422944, 2.038362], [8.703947, 5.959221, 4.114715], [5.735922, 0.055377, 4.036381], [11.603019, 5.889936, 4.104303], [5.822918, 5.890474, 4.044184], [2.879108, 0.028211, 4.433276], [8.549437, 4.850526, 14.738212], [5.068227, 0.294839, 14.716724], [7.301295, -1.545095, 14.720651], [9.621584, -3.211659, 14.69795], [6.159436, 6.70358, 15.069285], [10.546854, 5.19604, 12.644098], [7.112501, 0.518546, 12.73071], [6.492614, 4.652957, 12.731264], [2.974154, -0.091578, 12.738442], [5.259873, -1.802369, 12.750354], [6.786964, 2.544999, 10.648759], [6.205275, 6.623951, 10.647837], [8.512636, 4.880656, 10.65649], [5.047968, 0.211664, 10.665004], [7.36566, -1.506613, 10.672704], [2.991754, -0.068811, 8.678219], [5.364144, -1.857875, 8.616525], [10.598357, 5.219814, 8.621701], [7.105918, 0.460766, 8.561086], [6.445499, 4.54837, 8.523341], [5.001355, 0.170946, 6.637671], [7.36694, -1.560537, 6.314104], [3.908208, 8.358734, 6.574396], [6.238216, 6.661108, 6.594978], [8.507374, 4.870429, 6.59477], [7.212712, 1.639824, 4.450486]]}, "relaxed_by_dft_angstrom": {"symbols": ["Au", "Au", "Au", "Au", "Au", "Au", "Au", "Au", "Au", "Au", "Au", "Au", "Au", "Au", "Au", "Au", "Au", "Au", "Au", "Au", "Au", "Au", "Au", "Au", "Au", "Au", "Au", "Au", "Au", "Au", "Au", "Au", "Au", "Au", "Au", "Au", "Au", "Au", "Au", "Au", "Au", "Au", "Au", "Au", "Au", "Au", "Au", "Au", "Au", "Au", "Au", "Au", "Au", "Au", "Au", "Au", "Au", "Au", "Au", "Au", "Au", "Au", "Au", "Au", "Au", "Au", "Au", "Au", "Au", "Au", "Au", "Au", "Au", "Au", "Au", "Au", "Au", "Au", "Au", "Au", "Au", "Au", "Au", "Au", "Au", "Au", "Au", "Au", "Au", "Au", "Au", "Au", "Au", "Au", "Au", "Au", "Au", "Au", "Au", "Au", "B"], "cell": [[8.748961, -2.91632, 0.0], [2.91632, 8.748961, 0.0], [1.749792, -0.583264, 21.268301]], "positions": [[10.477182, 2.313502, 17.218822], [4.681766, 2.353682, 16.848972], [4.623663, 5.366025, 17.179731], [7.637354, 2.400557, 17.216657], [10.423162, -0.540458, 17.194611], [11.89318, 3.872498, 19.172392], [6.070919, 3.813095, 19.179154], [9.010767, 0.925686, 19.284312], [3.198768, 0.987991, 19.185811], [3.226642, 3.832302, 19.180581], [-0.029227, 0.078413, -0.014713], [10.463559, -0.517557, 21.276801], [10.469998, 2.406457, 21.261198], [2.862015, 2.984471, 0.004732], [2.85884, 5.91357, -0.016425], [1.432314, 1.521391, 2.12242], [10.134912, 1.544699, 2.074681], [10.167578, 4.408258, 2.094389], [4.307875, 4.472397, 1.982162], [7.250796, 1.606459, 2.072435], [2.761328, 3.077331, 4.141661], [3.027053, 5.938071, 4.094616], [5.617492, 3.082406, 4.055609], [8.625832, -0.021117, 4.117649], [8.925895, 3.017531, 4.406043], [2.721813, 1.944975, 14.737484], [10.906408, 3.205939, 14.717107], [4.398825, 4.285702, 14.714593], [6.713793, 2.617071, 14.701365], [9.075923, 0.867287, 15.067127], [4.727548, 2.273082, 12.641462], [4.196535, 6.34875, 12.730973], [9.411324, -1.169196, 12.737253], [8.810403, 2.813474, 12.734303], [11.106304, 1.118965, 12.741055], [9.701548, -3.275094, 10.675035], [9.127941, 0.805593, 10.640584], [2.695974, 1.977552, 10.6673], [10.87018, 3.134557, 10.653728], [4.459795, 4.317282, 10.664652], [8.804885, 2.842144, 8.64024], [2.494739, 4.000358, 8.601437], [4.795207, 2.287724, 8.586042], [4.167607, 6.317055, 8.585827], [9.386502, -1.245549, 8.588574], [10.824916, 3.219985, 6.626092], [4.391833, 4.401561, 6.255453], [6.837155, 2.447841, 6.470025], [9.276669, 0.802255, 6.622442], [2.742686, 1.928701, 6.597608], [4.653404, -0.600242, 17.218704], [10.515008, 5.268909, 16.848481], [7.544947, -0.465178, 17.183051], [1.809328, -0.512482, 17.206548], [7.505744, 5.289641, 17.195784], [6.057269, 0.960159, 19.180103], [8.995504, -2.016657, 19.178348], [6.096825, 6.7624, 19.272006], [9.036894, 3.901937, 19.184168], [9.069621, 6.751154, 19.178283], [5.788321, 2.994373, -0.004484], [7.555818, 5.316793, 21.24267], [4.637133, -0.501125, 21.24779], [8.722243, 5.898879, -0.010017], [5.782715, 0.085169, 0.006312], [7.291984, 4.464545, 2.049388], [4.300131, -1.36309, 2.05426], [4.253959, 1.516826, 2.077671], [7.248369, -1.41585, 1.987827], [4.354474, 7.420863, 2.035837], [8.703156, 5.953048, 4.099922], [5.756762, 0.051277, 4.053728], [11.599259, 5.878151, 4.100409], [5.82983, 5.902075, 4.045318], [2.883502, 0.040442, 4.435362], [8.553093, 4.853387, 14.740684], [5.075912, 0.290015, 14.716659], [7.308725, -1.547241, 14.716847], [9.624557, -3.210754, 14.69682], [6.159978, 6.700116, 15.068308], [10.549787, 5.190366, 12.641358], [7.114503, 0.515724, 12.728301], [6.496307, 4.653511, 12.73686], [2.978615, -0.098235, 12.740982], [5.266771, -1.804891, 12.745378], [6.787645, 2.547795, 10.656014], [6.204681, 6.626613, 10.650663], [8.509183, 4.879834, 10.65836], [5.050322, 0.212225, 10.659846], [7.364458, -1.510515, 10.669427], [2.987434, -0.065831, 8.6815], [5.365096, -1.850297, 8.610503], [10.592429, 5.219725, 8.617165], [7.096585, 0.464638, 8.551939], [6.442725, 4.55971, 8.530912], [4.983514, 0.199398, 6.636932], [7.352014, -1.56463, 6.302016], [3.91002, 8.366537, 6.573954], [6.240637, 6.672792, 6.597434], [8.49927, 4.872069, 6.591872], [7.222247, 1.647024, 4.459591]]}}, {"cell": "Σ5(100) twist boundary with one B", "site": "interstitial, 6 neighbours at 2.16–2.41 Å and the next at 3.45", "energy_from_the_grain_eV": -0.122, "k_mesh": [4, 4, 2], "energy_eV": -1316501.9549735487, "stress_GPa": [[1.0173, -0.0014, -0.0542], [-0.0014, 0.9803, 0.0219], [-0.0542, 0.0219, -0.5811]], "total_site_moment_bohr_magnetons": 0.0, "start_made_by": "relaxation in the learned potential PET-OMat", "start_angstrom": {"symbols": ["Au", "Au", "Au", "Au", "Au", "Au", "Au", "Au", "Au", "Au", "Au", "Au", "Au", "Au", "Au", "Au", "Au", "Au", "Au", "Au", "Au", "Au", "Au", "Au", "Au", "Au", "Au", "Au", "Au", "Au", "Au", "Au", "Au", "Au", "Au", "Au", "Au", "Au", "Au", "Au", "Au", "Au", "Au", "Au", "Au", "Au", "Au", "Au", "Au", "Au", "Au", "Au", "Au", "Au", "Au", "Au", "Au", "Au", "Au", "Au", "Au", "Au", "Au", "Au", "Au", "Au", "Au", "Au", "Au", "Au", "Au", "Au", "Au", "Au", "Au", "Au", "Au", "Au", "Au", "Au", "Au", "Au", "Au", "Au", "Au", "Au", "Au", "Au", "Au", "Au", "Au", "Au", "Au", "Au", "Au", "Au", "Au", "Au", "Au", "Au", "B"], "cell": [[8.748961, -2.91632, 0.0], [2.91632, 8.748961, 0.0], [1.749792, -0.583264, 21.268301]], "positions": [[10.514841, 2.280852, 17.183327], [4.682428, 2.330494, 16.76945], [4.674552, 5.320226, 17.186151], [7.675898, 2.347391, 17.186057], [10.444636, -0.604277, 17.186482], [11.93004, 3.833073, 19.186721], [6.233929, 3.812874, 19.258977], [9.066505, 0.875631, 19.29018], [3.150028, 0.856565, 19.242134], [3.215547, 3.873177, 19.239108], [-6e-06, -0.008175, 0.040896], [10.503988, -0.570796, 21.330647], [10.52165, 2.369947, 21.297127], [2.932344, 2.911722, 0.031051], [2.938306, 5.872302, 0.063991], [1.524128, 1.451106, 2.11608], [10.199023, 1.485637, 2.111871], [10.204837, 4.336815, 2.139867], [4.400384, 4.379028, 2.021408], [7.342718, 1.509927, 2.121994], [2.927661, 2.992353, 4.100946], [3.010948, 5.854129, 4.103691], [5.790333, 2.910547, 4.096885], [8.783728, -0.048982, 4.09738], [8.77148, 2.9256, 4.457405], [2.674793, 2.011811, 14.68077], [10.861064, 3.253618, 14.694473], [4.356285, 4.340555, 14.682741], [6.689491, 2.653151, 14.680912], [9.055939, 0.873701, 15.061061], [4.68055, 2.334211, 12.617512], [4.15026, 6.417211, 12.717701], [9.35103, -1.114931, 12.719767], [8.759626, 2.873469, 12.701235], [11.049709, 1.186641, 12.712678], [9.640204, -3.201754, 10.636975], [9.06136, 0.869722, 10.626977], [2.627666, 2.05388, 10.639351], [10.824825, 3.207799, 10.63603], [4.390902, 4.387869, 10.647462], [8.770753, 2.921145, 8.657439], [2.402544, 4.075351, 8.557911], [4.694607, 2.380791, 8.57249], [4.092691, 6.372505, 8.556951], [9.303409, -1.153486, 8.559143], [10.762697, 3.26242, 6.583341], [4.395037, 4.377828, 6.229941], [6.769548, 2.582134, 6.585439], [9.107173, 0.928781, 6.584645], [2.593232, 2.002346, 6.581152], [4.704389, -0.660857, 17.183298], [10.51681, 5.246738, 16.812044], [7.614605, -0.542616, 17.184709], [1.8157, -0.591851, 17.19019], [7.553574, 5.254021, 17.18761], [6.166505, 0.800852, 19.231747], [9.025317, -2.090817, 19.201041], [6.14854, 6.706609, 19.293395], [9.106724, 3.844901, 19.181988], [9.117386, 6.670945, 19.187358], [5.889605, 2.908842, 0.062653], [7.646608, 5.261396, 21.309673], [4.689995, -0.603886, 21.320517], [8.766288, 5.834264, 0.04505], [5.853828, -0.014087, 0.036902], [7.359393, 4.366125, 2.130877], [4.35472, -1.427884, 2.135058], [4.375864, 1.42417, 2.117824], [7.31056, -1.456419, 2.035419], [4.416043, 7.344228, 2.124778], [8.760593, 5.913106, 4.10917], [5.922783, 0.02618, 4.102934], [11.627867, 5.838774, 4.103001], [5.864762, 5.77094, 4.105598], [2.933727, 0.007846, 4.455646], [8.514784, 4.896756, 14.69535], [4.998556, 0.327312, 14.680406], [7.241064, -1.50319, 14.695003], [9.596833, -3.14812, 14.697345], [6.137994, 6.70775, 15.062452], [10.512748, 5.249831, 12.62255], [7.062672, 0.573479, 12.714509], [6.445724, 4.713651, 12.715073], [2.915616, -0.039532, 12.699817], [5.212726, -1.741919, 12.714845], [6.725867, 2.625927, 10.636877], [6.144566, 6.702419, 10.625673], [8.462334, 4.966031, 10.636365], [4.988384, 0.288122, 10.638446], [7.304013, -1.446727, 10.64683], [2.938028, 0.009409, 8.658488], [5.318062, -1.756651, 8.559062], [10.528035, 5.296772, 8.572476], [7.00654, 0.539976, 8.555846], [6.386684, 4.676363, 8.558895], [4.925351, 0.348009, 6.58243], [7.312437, -1.447937, 6.231795], [3.854632, 8.414698, 6.589596], [6.192153, 6.760706, 6.587199], [8.428926, 4.916663, 6.586358], [4.691098, 2.334962, 18.94374]]}, "relaxed_by_dft_angstrom": {"symbols": ["Au", "Au", "Au", "Au", "Au", "Au", "Au", "Au", "Au", "Au", "Au", "Au", "Au", "Au", "Au", "Au", "Au", "Au", "Au", "Au", "Au", "Au", "Au", "Au", "Au", "Au", "Au", "Au", "Au", "Au", "Au", "Au", "Au", "Au", "Au", "Au", "Au", "Au", "Au", "Au", "Au", "Au", "Au", "Au", "Au", "Au", "Au", "Au", "Au", "Au", "Au", "Au", "Au", "Au", "Au", "Au", "Au", "Au", "Au", "Au", "Au", "Au", "Au", "Au", "Au", "Au", "Au", "Au", "Au", "Au", "Au", "Au", "Au", "Au", "Au", "Au", "Au", "Au", "Au", "Au", "Au", "Au", "Au", "Au", "Au", "Au", "Au", "Au", "Au", "Au", "Au", "Au", "Au", "Au", "Au", "Au", "Au", "Au", "Au", "Au", "B"], "cell": [[8.748961, -2.91632, 0.0], [2.91632, 8.748961, 0.0], [1.749792, -0.583264, 21.268301]], "positions": [[10.536042, 2.283903, 17.186067], [4.691898, 2.332852, 16.736291], [4.678393, 5.332974, 17.185148], [7.690032, 2.343696, 17.182892], [10.43399, -0.594091, 17.185085], [11.947225, 3.850912, 19.197788], [6.237384, 3.804964, 19.260394], [9.062894, 0.876705, 19.295355], [3.145243, 0.863668, 19.233072], [3.221486, 3.883105, 19.24024], [-0.002344, -0.001786, 0.046653], [10.506907, -0.563364, 21.323106], [10.522464, 2.372078, 21.30743], [2.928673, 2.910838, 0.033085], [2.940303, 5.868381, 0.064429], [1.51953, 1.453721, 2.113287], [10.195674, 1.490087, 2.1175], [10.205043, 4.336918, 2.145853], [4.403211, 4.374218, 2.021314], [7.340251, 1.512838, 2.128959], [2.929087, 2.988914, 4.094027], [3.010812, 5.851749, 4.106473], [5.788894, 2.911409, 4.10232], [8.788816, -0.053403, 4.10303], [8.770801, 2.924318, 4.46403], [2.670163, 1.999631, 14.680884], [10.850518, 3.251125, 14.690462], [4.351356, 4.347246, 14.681229], [6.700826, 2.658017, 14.676181], [9.059661, 0.871053, 15.062279], [4.680546, 2.332771, 12.62217], [4.145987, 6.415567, 12.709646], [9.35018, -1.119113, 12.713125], [8.760397, 2.875208, 12.693414], [11.04783, 1.180949, 12.712613], [9.640378, -3.202933, 10.635476], [9.059803, 0.869261, 10.624559], [2.626297, 2.053221, 10.642749], [10.822837, 3.205825, 10.633942], [4.390079, 4.3856, 10.650066], [8.76836, 2.923073, 8.657915], [2.402073, 4.076246, 8.560103], [4.692289, 2.383585, 8.574637], [4.092011, 6.372393, 8.558787], [9.302681, -1.152455, 8.557985], [10.762704, 3.26626, 6.58545], [4.394615, 4.379185, 6.227096], [6.769833, 2.582171, 6.588973], [9.111329, 0.931346, 6.586052], [2.593821, 2.007237, 6.579323], [4.698484, -0.67413, 17.184224], [10.518973, 5.246795, 16.810871], [7.595532, -0.541597, 17.184186], [1.812901, -0.570371, 17.188227], [7.552144, 5.232534, 17.189208], [6.163583, 0.790548, 19.231369], [9.010428, -2.068854, 19.208664], [6.145913, 6.706453, 19.297137], [9.120479, 3.827165, 19.190176], [9.100315, 6.653714, 19.192783], [5.88397, 2.904544, 0.060196], [7.646384, 5.259596, 21.317344], [4.684657, -0.599748, 21.314205], [8.766213, 5.83447, 0.053446], [5.848288, -0.017412, 0.050454], [7.355123, 4.368625, 2.138482], [4.35358, -1.426607, 2.143105], [4.371307, 1.417089, 2.123092], [7.317076, -1.4522, 2.040588], [4.415506, 7.343406, 2.126037], [8.763907, 5.913762, 4.108264], [5.92818, 0.027963, 4.108494], [11.632217, 5.83346, 4.105331], [5.862424, 5.774285, 4.108886], [2.935989, 0.005058, 4.463147], [8.515607, 4.904558, 14.69381], [5.008766, 0.315089, 14.679072], [7.255026, -1.504752, 14.691619], [9.598962, -3.163083, 14.689867], [6.140233, 6.706218, 15.065374], [10.512019, 5.249006, 12.618337], [7.062314, 0.574219, 12.711016], [6.442429, 4.713998, 12.713158], [2.921035, -0.043863, 12.698343], [5.216887, -1.745744, 12.708482], [6.722944, 2.625126, 10.638103], [6.143539, 6.703164, 10.624242], [8.459222, 4.96633, 10.63391], [4.987057, 0.289933, 10.63897], [7.303175, -1.446876, 10.643913], [2.936763, 0.012709, 8.659045], [5.316319, -1.754937, 8.558758], [10.52735, 5.29994, 8.570901], [7.005556, 0.539631, 8.555428], [6.384748, 4.677313, 8.558991], [4.924572, 0.353073, 6.584745], [7.314338, -1.448549, 6.227761], [3.858478, 8.4149, 6.591529], [6.194209, 6.760966, 6.58988], [8.428379, 4.918001, 6.585656], [4.690552, 2.337226, 18.89206]]}}, {"cell": "Σ5(100) twist boundary with one B", "site": "in place of one Au, 1.4 Å from site 4, with like sites only 2.85 Å apart, 5 neighbours at 2.11–2.21 Å and the next at 3.42", "energy_from_the_grain_eV": -0.046, "k_mesh": [4, 4, 2], "energy_eV": -1303338.395856283, "stress_GPa": [[1.6514, 0.0608, -0.1435], [0.0608, 1.4268, -0.2804], [-0.1435, -0.2804, 0.4632]], "total_site_moment_bohr_magnetons": 0.0, "start_made_by": "relaxation in the learned potential PET-OMat", "start_angstrom": {"symbols": ["Au", "Au", "Au", "Au", "Au", "Au", "Au", "Au", "Au", "Au", "Au", "Au", "Au", "Au", "Au", "Au", "Au", "Au", "Au", "Au", "Au", "Au", "Au", "Au", "Au", "Au", "Au", "Au", "Au", "Au", "Au", "Au", "Au", "Au", "Au", "Au", "Au", "Au", "Au", "Au", "Au", "Au", "Au", "Au", "Au", "Au", "Au", "Au", "Au", "Au", "Au", "Au", "Au", "Au", "Au", "Au", "Au", "Au", "Au", "Au", "Au", "Au", "Au", "Au", "Au", "Au", "Au", "Au", "Au", "Au", "Au", "Au", "Au", "Au", "Au", "Au", "Au", "Au", "Au", "Au", "Au", "Au", "B", "Au", "Au", "Au", "Au", "Au", "Au", "Au", "Au", "Au", "Au", "Au", "Au", "Au", "Au", "Au", "Au", "Au"], "cell": [[8.748961, -2.91632, 0.0], [2.91632, 8.748961, 0.0], [1.749792, -0.583264, 21.268301]], "positions": [[10.5518, 2.434742, 17.076082], [4.804775, 2.459038, 17.208218], [4.666389, 5.405095, 17.192641], [7.708708, 2.599081, 16.821423], [10.554299, -0.384656, 17.068467], [11.939611, 3.981215, 19.1577], [6.196073, 3.880148, 19.232821], [9.092068, 1.04852, 19.157757], [3.241997, 1.040351, 19.268573], [3.267891, 3.933318, 19.209359], [0.009598, 0.119998, -0.008462], [10.534953, -0.443976, 21.285274], [10.541488, 2.457095, 21.218775], [2.954759, 3.011474, 0.013608], [2.936074, 5.95437, 0.014485], [1.532721, 1.514619, 2.073813], [10.19964, 1.568747, 2.09426], [10.200868, 4.421905, 2.07864], [4.393105, 4.442959, 1.987696], [7.338697, 1.577202, 2.082227], [2.923728, 3.025231, 4.081382], [2.997447, 5.923984, 4.085942], [5.802701, 2.975741, 4.05813], [8.779364, -0.011705, 4.051167], [8.754204, 2.921361, 4.427949], [3.175301, 1.063165, 15.135362], [10.908995, 3.161024, 14.463297], [3.68783, 3.827399, 15.096308], [6.417966, 3.443647, 14.067609], [9.091319, 0.838526, 14.865193], [4.496869, 1.990475, 12.798224], [4.761532, 5.668018, 13.106977], [9.34809, -1.236568, 12.687439], [8.739709, 2.756526, 12.644109], [11.068715, 1.000247, 12.666273], [9.565721, -3.344156, 10.577711], [9.00764, 0.752576, 10.589617], [2.581907, 1.895, 10.635996], [10.822172, 3.086153, 10.65203], [4.339544, 4.222992, 10.712128], [8.694947, 2.814421, 8.658373], [2.339605, 3.95104, 8.561169], [4.630292, 2.252834, 8.59666], [4.033606, 6.243199, 8.549787], [9.245939, -1.260741, 8.501161], [10.710805, 3.14005, 6.576994], [4.35965, 4.326947, 6.214168], [6.676548, 2.476468, 6.56499], [9.02589, 0.858538, 6.581125], [2.553598, 1.934887, 6.536172], [4.736617, -0.463532, 17.247133], [10.559414, 5.345149, 16.853348], [7.676706, -0.374708, 17.128583], [1.784473, -0.368866, 17.258354], [7.545176, 5.419206, 17.228885], [6.204815, 0.995572, 19.221589], [9.065816, -1.848306, 19.167734], [6.138956, 6.831725, 19.271853], [9.084648, 3.915323, 19.068434], [9.146779, 6.807593, 19.163334], [5.900723, 3.012668, -0.005058], [7.637153, 5.338405, 21.24342], [4.712296, -0.50359, 21.27364], [8.758433, 5.935414, -0.030025], [5.87091, 0.118615, -0.012398], [7.363639, 4.43228, 2.059449], [4.361917, -1.371035, 2.091785], [4.386005, 1.478985, 2.092967], [7.292617, -1.379435, 1.984197], [4.409839, 7.404184, 2.071498], [8.739222, 5.928954, 4.097229], [5.920877, 0.072486, 4.096142], [11.623389, 5.900935, 4.048784], [5.848297, 5.816117, 4.045325], [2.925315, -0.002595, 4.428917], [8.668124, 4.846332, 14.800155], [6.01934, 0.928535, 15.176867], [7.306139, -1.533637, 14.6511], [9.52341, -3.290483, 14.671015], [6.13279, 6.937507, 15.276779], [10.491808, 5.182844, 12.564915], [6.991022, 0.448542, 12.644394], [6.808818, 5.505099, 13.869581], [2.736787, -0.264654, 12.658861], [5.087839, -1.927276, 12.695624], [6.610232, 2.532821, 10.732378], [6.031674, 6.517946, 10.632302], [8.387538, 4.800637, 10.645798], [4.908842, 0.12985, 10.656143], [7.227222, -1.573445, 10.595931], [2.874853, -0.100976, 8.631999], [5.234927, -1.896248, 8.565037], [10.468615, 5.184834, 8.528716], [6.929652, 0.433759, 8.553622], [6.330299, 4.527677, 8.588722], [4.865595, 0.216621, 6.581433], [7.279508, -1.50873, 6.205186], [3.806477, 8.303265, 6.533338], [6.126716, 6.639567, 6.591783], [8.370936, 4.821309, 6.554811]]}, "relaxed_by_dft_angstrom": {"symbols": ["Au", "Au", "Au", "Au", "Au", "Au", "Au", "Au", "Au", "Au", "Au", "Au", "Au", "Au", "Au", "Au", "Au", "Au", "Au", "Au", "Au", "Au", "Au", "Au", "Au", "Au", "Au", "Au", "Au", "Au", "Au", "Au", "Au", "Au", "Au", "Au", "Au", "Au", "Au", "Au", "Au", "Au", "Au", "Au", "Au", "Au", "Au", "Au", "Au", "Au", "Au", "Au", "Au", "Au", "Au", "Au", "Au", "Au", "Au", "Au", "Au", "Au", "Au", "Au", "Au", "Au", "Au", "Au", "Au", "Au", "Au", "Au", "Au", "Au", "Au", "Au", "Au", "Au", "Au", "Au", "Au", "Au", "B", "Au", "Au", "Au", "Au", "Au", "Au", "Au", "Au", "Au", "Au", "Au", "Au", "Au", "Au", "Au", "Au", "Au"], "cell": [[8.748961, -2.91632, 0.0], [2.91632, 8.748961, 0.0], [1.749792, -0.583264, 21.268301]], "positions": [[10.556117, 2.418041, 17.083733], [4.800476, 2.458481, 17.209665], [4.680499, 5.403846, 17.17101], [7.723222, 2.59618, 16.826324], [10.525187, -0.39711, 17.056962], [11.941876, 3.958249, 19.1574], [6.192276, 3.871224, 19.224609], [9.086091, 1.033405, 19.174805], [3.234464, 1.038588, 19.258321], [3.26642, 3.92746, 19.198294], [0.010751, 0.109467, -0.008881], [10.526679, -0.448566, 21.271891], [10.5357, 2.453973, 21.231738], [2.951455, 3.01697, 0.008212], [2.933316, 5.951948, 0.009337], [1.52549, 1.522963, 2.058237], [10.197241, 1.57215, 2.089637], [10.205079, 4.420108, 2.086479], [4.397227, 4.456004, 1.985941], [7.3402, 1.585403, 2.087495], [2.916882, 3.031002, 4.07413], [3.003957, 5.926686, 4.089587], [5.793532, 2.980232, 4.059847], [8.783338, -0.01469, 4.052896], [8.752747, 2.926423, 4.431145], [3.16504, 1.062525, 15.120795], [10.905338, 3.158914, 14.476168], [3.696365, 3.823326, 15.079058], [6.39835, 3.435392, 14.065631], [9.081501, 0.838194, 14.859285], [4.492663, 1.999627, 12.774965], [4.749726, 5.690857, 13.104108], [9.355356, -1.231659, 12.706481], [8.724612, 2.755538, 12.643711], [11.059951, 1.017483, 12.657436], [9.561782, -3.347606, 10.58502], [9.004207, 0.745263, 10.58873], [2.575851, 1.901354, 10.633228], [10.810727, 3.087934, 10.646078], [4.350583, 4.22866, 10.717822], [8.686413, 2.816627, 8.66357], [2.345788, 3.95148, 8.559825], [4.635319, 2.255783, 8.585525], [4.036308, 6.23423, 8.553777], [9.250429, -1.258344, 8.497174], [10.706742, 3.139817, 6.580332], [4.361953, 4.328395, 6.206766], [6.682844, 2.481439, 6.56182], [9.032032, 0.86068, 6.581925], [2.559028, 1.933651, 6.530958], [4.734773, -0.473736, 17.242487], [10.557917, 5.35006, 16.880322], [7.667778, -0.36179, 17.133856], [1.792265, -0.379511, 17.24095], [7.549569, 5.413529, 17.237089], [6.195973, 0.99725, 19.222356], [9.061742, -1.876452, 19.162332], [6.136546, 6.827722, 19.26572], [9.087097, 3.909519, 19.09013], [9.148109, 6.812513, 19.17362], [5.895487, 3.016828, -0.001115], [7.636868, 5.346716, 21.243837], [4.711837, -0.498617, 21.266803], [8.765498, 5.932062, -0.024187], [5.871674, 0.115953, -0.000183], [7.363915, 4.44026, 2.065342], [4.370156, -1.361153, 2.090631], [4.38135, 1.491911, 2.08962], [7.301463, -1.379928, 1.989657], [4.418969, 7.410581, 2.070567], [8.747044, 5.935008, 4.09721], [5.923577, 0.081617, 4.088931], [11.634262, 5.89852, 4.053062], [5.859234, 5.824332, 4.045372], [2.928503, 0.004164, 4.427221], [8.673447, 4.812339, 14.818632], [6.009964, 0.9186, 15.177376], [7.288997, -1.55315, 14.662185], [9.511316, -3.297672, 14.662965], [6.150017, 6.940011, 15.271597], [10.487938, 5.169762, 12.569288], [6.992268, 0.439537, 12.648995], [6.803594, 5.499902, 13.87156], [2.735612, -0.269585, 12.651992], [5.093459, -1.922675, 12.713185], [6.613957, 2.541922, 10.731074], [6.040763, 6.527135, 10.630928], [8.381457, 4.815018, 10.655803], [4.914752, 0.138948, 10.656059], [7.237255, -1.575728, 10.605688], [2.872961, -0.096823, 8.63214], [5.244788, -1.880802, 8.56627], [10.471487, 5.187415, 8.53053], [6.931086, 0.432762, 8.548857], [6.334296, 4.535788, 8.587204], [4.867511, 0.224378, 6.573477], [7.285064, -1.510527, 6.201863], [3.812741, 8.290599, 6.540121], [6.140343, 6.641151, 6.59394], [8.374535, 4.828104, 6.556047]]}}], "run_times": ["r²SCAN equation of state in the DFT code (1 atoms): 14 s on 16 vCPUs (Intel Xeon).", "vibrations with the learned potential PET-OMat (108 atoms): 68 s on 16 vCPUs (Intel Xeon).", "search for sites, and vibrations, with the learned potential PET-OMat, 4 runs (96 to 108 atoms): 353 to 529 s each on 16 vCPUs (AMD EPYC).", "r²SCAN relaxation, 11 runs (96 to 109 atoms): 41 to 330 s each on 16 vCPUs (AMD EPYC, Intel Xeon).", "search for the boundary's structure with the learned potential PET-OMat, 3 runs (96 to 100 atoms): 54 to 71 s each on 16 vCPUs (AMD EPYC, Intel Xeon).", "r²SCAN relaxation, 9 runs (96 to 101 atoms): 173 to 538 s each on 60 vCPUs (AMD EPYC, Intel Xeon)."]}